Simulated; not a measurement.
{"material": "N in Ag at 400 K", "family": "solutes at the grain boundaries of a chip's metals", "design": {"metal": "Ag", "solute": "N", "kelvin": 400}, "subject": "A solute's segregation to high-angle grain boundaries of a metal", "method": "The DFT code: r²SCAN with PAW at 420 eV and Gaussian smearing of 0.2 eV, extrapolated to none, with spin where the host is Ni, and a starting spin on solutes that may keep one. One solute lies in a cube of 108 atoms, or at one of three high-angle boundaries in a periodic bicrystal of 88 to 100. The learned potential PET-OMat (or PET-MAD, for O and F in Ni) picks up to four sites at each, and DFT relaxes them. The boundaries' widths, the harmonic vibrations and the thermal expansion come from such a potential. White and Coghlan's isotherm combines the sites. Each energy is corrected, from DFT's stress, for the strain that the cell would release if the grain could swell or the boundary widen. The boundary's stiffness is the potential's.", "check_against_measurements": {"summary": "Fourteen pairs, eleven in Cu or Ni and one each in Al, Pt and Nb, were compared with tracer diffusion, Auger spectra, microanalysis and boundary energies (among them Divinski and co-workers' on Ag, Bi, Ge and Ni in Cu), whose methods can differ by 0.3 eV, and by 0.9 for Fe in Cu. The change between two solutes, which was tested only in Cu and Ni, was 0.28 eV off, against 0.46 for predicting no change (in Cu alone, 0.27 against 0.34), with 17 of 18 large changes in the right direction, and our values were on average 0.2 eV too strong, and up to 0.5, or 0.7 for Co in Nb, a metal that isn't offered because one of our boundaries in it is unsound. The measured values were about 0.6 of ours, so the error grows with the strength, and none stronger than −1.1 eV was checked outside Fe. In Fe, which isn't offered, ten pairs did worse than predicting no change (0.55 against 0.35). Six more pairs, whose measurements are probably only bounds, came out 0.2 to 0.7 eV stronger than those, and nothing checks a solute in Ag, the deepest site or the added volume. The clean boundaries' energies, which the reports print, failed a check against hot metals (0.92 J/m² in Cu, against 0.63).", "properties": {"free energy of segregation to the boundaries": {"bar": "missed, with an error in a change of 0.28 eV on the fourteen pairs that we picked after seeing the measurements and before calculating, which is just at the bar and beats the 0.46 of predicting no change, and of 0.47 eV, with 12 of 18 large changes in the right direction, under the rules as first written, where predicting no change gives 0.39", "least_change_taken_as_resolved": "0.55 eV"}}, "failed": {"a clean boundary's energy": "an error in a change of 0.60 in the logarithm, against a bar of 0.30 and 0.50 for predicting no change"}}, "limits": "Three ordered boundaries stand for a polycrystal's. The sites fill independently, so solutes neither attract nor repel one another, beyond their own images 7 to 10 Å away. Whether the solute would dissolve or precipitate isn't tested. A site is set aside if the boundary rebuilds around it and stays so without the solute. In the small cell one grain can slide about 1 Å towards a solute. Such sites are kept, and their number is rough. A solute with no preference comes out near −0.05 eV, since the sites that are counted can make several monolayers. A solute with spin starts from one state in each cell, and no lower one is sought. In test cells of non-magnetic metals, of which only Cu's had a grain boundary, other starts lowered none by more than 0.13 eV, except Co in Au (0.7 eV).", "values": [{"property": "volume that one dissolved atom adds", "value": 11.376, "unit": "Å³"}, {"property": "free energy of segregation to the boundaries", "value": -0.33, "unit": "eV"}, {"property": "segregation energy at the deepest site that was calculated", "value": -0.578, "unit": "eV"}], "free_energy_of_segregation_eV_by_kelvin": {"400": -0.33, "500": -0.289, "600": -0.25, "700": -0.212, "800": -0.176, "900": -0.141}, "report": "Ag is fcc here, with a = 4.105 Å and a bulk modulus of 102 GPa.\nIn the grain, N (interstitial, 6 neighbours at 2.20 Å and the next at 3.58) changes the volume by +11.38 Å³, or +66% of one Ag atom's. The learned potential PET-OMat relaxed that cell, and r²SCAN relaxed it further.\nAnother site there (interstitial, 4 neighbours at 2.07 Å and the next at 3.42) is 0.59 eV higher.\nAnother site there (in place of one Ag, 5 neighbours at 2.17–2.27 Å and the next at 3.45) is 0.72 eV higher.\nThe energy to move one N from the grain to each site, without vibrations, so that a negative one attracts it. The learned potential PET-OMat picked and first relaxed these sites, and r²SCAN in the DFT code relaxed them further wherever its forces asked for that. A site's number names a place in that clean boundary, and is the same for every solute in this metal. Its count can take in other sites that are nearly alike.\n  Σ5(210) tilt, clean 0.58 J/m² at 0 K:\n    -0.49 eV, counted as 5.3 sites/nm² (interstitial, 7 neighbours at 2.31–2.46 Å and the next at 3.29)\n    -0.48 eV, counted as 5.3 sites/nm² (interstitial, 6 neighbours at 2.25–2.27 Å and the next at 3.70)\n    -0.47 eV, counted as 5.3 sites/nm² (interstitial, 5 neighbours at 2.20–2.24 Å and the next at 3.27)\n    -0.38 eV, counted as 10.6 sites/nm² (in place of one Ag, 0.4 Å from site 1, with like sites only 2.62 Å apart, 6 neighbours at 2.28–2.41 Å and the next at 2.94)\n  Σ9(221) tilt, clean 0.45 J/m² at 0 K:\n    -0.42 eV, counted as 7.9 sites/nm² (interstitial, with like sites only 2.89 Å apart, 6 neighbours at 2.26–2.37 Å and the next at 2.96)\n    -0.37 eV, counted as 4.0 sites/nm² (interstitial, with like sites only 2.89 Å apart, 5 neighbours at 2.23–2.28 Å and the next at 2.91)\n    -0.19 eV, counted as 7.9 sites/nm² (interstitial, with like sites only 2.89 Å apart, 5 neighbours at 2.18–2.29 Å and the next at 2.99)\n    -0.01 eV, counted as 4.0 sites/nm² (in place of one Ag, 1.0 Å from site 1, with like sites only 2.90 Å apart, 5 neighbours at 2.26–2.30 Å and the next at 3.09)\n  Σ5(100) twist, clean 0.47 J/m² at 0 K:\n    -0.58 eV, counted as 9.5 sites/nm² (interstitial, 6 neighbours at 2.26–2.36 Å and the next at 2.92)\n    -0.14 eV, counted as 4.7 sites/nm² (interstitial, 6 neighbours at 2.20–2.40 Å and the next at 3.45)\n    -0.06 eV, counted as 11.9 sites/nm² (interstitial, with like sites only 2.92 Å apart, 6 neighbours at 2.20–2.24 Å and the next at 3.52)\n    +0.14 eV, counted as 4.7 sites/nm² (in place of one Ag, 2.0 Å from site 2, 6 neighbours at 2.24–2.34 Å and the next at 3.26)\nTo the three boundaries together, at 400 K and a quarter of a monolayer, the free energy of segregation is -0.33 eV. It would be -0.50 without the vibrations and thermal expansion, which are the learned potential's, on the structures that it relaxed.", "cells": [{"cell": "clean grain", "dft_version": "0.2.0", "k_mesh": [6, 6, 6], "energy_eV": -821225.5032094361, "stress_GPa": [[0.0319, -0.0, 0.0], [-0.0, 0.0319, -0.0], [0.0, -0.0, 0.0319]], "total_site_moment_bohr_magnetons": 0.0, "start_made_by": "the ideal lattice", "start_angstrom": {"symbols": ["Ag", "Ag", "Ag", "Ag", "Ag", "Ag", "Ag", "Ag", "Ag", "Ag", "Ag", "Ag", "Ag", "Ag", "Ag", "Ag", "Ag", "Ag", "Ag", "Ag", "Ag", "Ag", "Ag", "Ag", "Ag", "Ag", "Ag", "Ag", "Ag", "Ag", "Ag", "Ag", "Ag", "Ag", "Ag", "Ag", "Ag", "Ag", "Ag", "Ag", "Ag", "Ag", "Ag", "Ag", "Ag", "Ag", "Ag", "Ag", "Ag", "Ag", "Ag", "Ag", "Ag", "Ag", "Ag", "Ag", "Ag", "Ag", "Ag", "Ag", "Ag", "Ag", "Ag", "Ag", "Ag", "Ag", "Ag", "Ag", "Ag", "Ag", "Ag", "Ag", "Ag", "Ag", "Ag", "Ag", "Ag", "Ag", "Ag", "Ag", "Ag", "Ag", "Ag", "Ag", "Ag", "Ag", "Ag", "Ag", "Ag", "Ag", "Ag", "Ag", "Ag", "Ag", "Ag", "Ag", "Ag", "Ag", "Ag", "Ag", "Ag", "Ag", "Ag", "Ag", "Ag", "Ag", "Ag", "Ag"], "cell": [[12.3144, 0.0, 0.0], [0.0, 12.3144, 0.0], [0.0, 0.0, 12.3144]], "positions": [[0.0, 0.0, 0.0], [0.0, 2.0524, 2.0524], [2.0524, 0.0, 2.0524], [2.0524, 2.0524, 0.0], [0.0, 0.0, 4.1048], [0.0, 2.0524, 6.1572], [2.0524, 0.0, 6.1572], [2.0524, 2.0524, 4.1048], [0.0, 0.0, 8.2096], [0.0, 2.0524, 10.262], [2.0524, 0.0, 10.262], [2.0524, 2.0524, 8.2096], [0.0, 4.1048, 0.0], [0.0, 6.1572, 2.0524], [2.0524, 4.1048, 2.0524], [2.0524, 6.1572, 0.0], [0.0, 4.1048, 4.1048], [0.0, 6.1572, 6.1572], [2.0524, 4.1048, 6.1572], [2.0524, 6.1572, 4.1048], [0.0, 4.1048, 8.2096], [0.0, 6.1572, 10.262], [2.0524, 4.1048, 10.262], [2.0524, 6.1572, 8.2096], [0.0, 8.2096, 0.0], [0.0, 10.262, 2.0524], [2.0524, 8.2096, 2.0524], [2.0524, 10.262, 0.0], [0.0, 8.2096, 4.1048], [0.0, 10.262, 6.1572], [2.0524, 8.2096, 6.1572], [2.0524, 10.262, 4.1048], [0.0, 8.2096, 8.2096], [0.0, 10.262, 10.262], [2.0524, 8.2096, 10.262], [2.0524, 10.262, 8.2096], [4.1048, 0.0, 0.0], [4.1048, 2.0524, 2.0524], [6.1572, 0.0, 2.0524], [6.1572, 2.0524, 0.0], [4.1048, 0.0, 4.1048], [4.1048, 2.0524, 6.1572], [6.1572, 0.0, 6.1572], [6.1572, 2.0524, 4.1048], [4.1048, 0.0, 8.2096], [4.1048, 2.0524, 10.262], [6.1572, 0.0, 10.262], [6.1572, 2.0524, 8.2096], [4.1048, 4.1048, 0.0], [4.1048, 6.1572, 2.0524], [6.1572, 4.1048, 2.0524], [6.1572, 6.1572, 0.0], [4.1048, 4.1048, 4.1048], [4.1048, 6.1572, 6.1572], [6.1572, 4.1048, 6.1572], [6.1572, 6.1572, 4.1048], [4.1048, 4.1048, 8.2096], [4.1048, 6.1572, 10.262], [6.1572, 4.1048, 10.262], [6.1572, 6.1572, 8.2096], [4.1048, 8.2096, 0.0], [4.1048, 10.262, 2.0524], [6.1572, 8.2096, 2.0524], [6.1572, 10.262, 0.0], [4.1048, 8.2096, 4.1048], [4.1048, 10.262, 6.1572], [6.1572, 8.2096, 6.1572], [6.1572, 10.262, 4.1048], [4.1048, 8.2096, 8.2096], [4.1048, 10.262, 10.262], [6.1572, 8.2096, 10.262], [6.1572, 10.262, 8.2096], [8.2096, 0.0, 0.0], [8.2096, 2.0524, 2.0524], [10.262, 0.0, 2.0524], [10.262, 2.0524, 0.0], [8.2096, 0.0, 4.1048], [8.2096, 2.0524, 6.1572], [10.262, 0.0, 6.1572], [10.262, 2.0524, 4.1048], [8.2096, 0.0, 8.2096], [8.2096, 2.0524, 10.262], [10.262, 0.0, 10.262], [10.262, 2.0524, 8.2096], [8.2096, 4.1048, 0.0], [8.2096, 6.1572, 2.0524], [10.262, 4.1048, 2.0524], [10.262, 6.1572, 0.0], [8.2096, 4.1048, 4.1048], [8.2096, 6.1572, 6.1572], [10.262, 4.1048, 6.1572], [10.262, 6.1572, 4.1048], [8.2096, 4.1048, 8.2096], [8.2096, 6.1572, 10.262], [10.262, 4.1048, 10.262], [10.262, 6.1572, 8.2096], [8.2096, 8.2096, 0.0], [8.2096, 10.262, 2.0524], [10.262, 8.2096, 2.0524], [10.262, 10.262, 0.0], [8.2096, 8.2096, 4.1048], [8.2096, 10.262, 6.1572], [10.262, 8.2096, 6.1572], [10.262, 10.262, 4.1048], [8.2096, 8.2096, 8.2096], [8.2096, 10.262, 10.262], [10.262, 8.2096, 10.262], [10.262, 10.262, 8.2096]]}, "relaxed_by_dft_angstrom": {"symbols": ["Ag", "Ag", "Ag", "Ag", "Ag", "Ag", "Ag", "Ag", "Ag", "Ag", "Ag", "Ag", "Ag", "Ag", "Ag", "Ag", "Ag", "Ag", "Ag", "Ag", "Ag", "Ag", "Ag", "Ag", "Ag", "Ag", "Ag", "Ag", "Ag", "Ag", "Ag", "Ag", "Ag", "Ag", "Ag", "Ag", "Ag", "Ag", "Ag", "Ag", "Ag", "Ag", "Ag", "Ag", "Ag", "Ag", "Ag", "Ag", "Ag", "Ag", "Ag", "Ag", "Ag", "Ag", "Ag", "Ag", "Ag", "Ag", "Ag", "Ag", "Ag", "Ag", "Ag", "Ag", "Ag", "Ag", "Ag", "Ag", "Ag", "Ag", "Ag", "Ag", "Ag", "Ag", "Ag", "Ag", "Ag", "Ag", "Ag", "Ag", "Ag", "Ag", "Ag", "Ag", "Ag", "Ag", "Ag", "Ag", "Ag", "Ag", "Ag", "Ag", "Ag", "Ag", "Ag", "Ag", "Ag", "Ag", "Ag", "Ag", "Ag", "Ag", "Ag", "Ag", "Ag", "Ag", "Ag", "Ag"], "cell": [[12.3144, 0.0, 0.0], [0.0, 12.3144, 0.0], [0.0, 0.0, 12.3144]], "positions": [[0.0, 0.0, 0.0], [0.0, 2.0524, 2.0524], [2.0524, 0.0, 2.0524], [2.0524, 2.0524, 0.0], [0.0, 0.0, 4.1048], [0.0, 2.0524, 6.1572], [2.0524, 0.0, 6.1572], [2.0524, 2.0524, 4.1048], [0.0, 0.0, 8.2096], [0.0, 2.0524, 10.262], [2.0524, 0.0, 10.262], [2.0524, 2.0524, 8.2096], [0.0, 4.1048, 0.0], [0.0, 6.1572, 2.0524], [2.0524, 4.1048, 2.0524], [2.0524, 6.1572, 0.0], [0.0, 4.1048, 4.1048], [0.0, 6.1572, 6.1572], [2.0524, 4.1048, 6.1572], [2.0524, 6.1572, 4.1048], [0.0, 4.1048, 8.2096], [0.0, 6.1572, 10.262], [2.0524, 4.1048, 10.262], [2.0524, 6.1572, 8.2096], [0.0, 8.2096, 0.0], [0.0, 10.262, 2.0524], [2.0524, 8.2096, 2.0524], [2.0524, 10.262, 0.0], [0.0, 8.2096, 4.1048], [0.0, 10.262, 6.1572], [2.0524, 8.2096, 6.1572], [2.0524, 10.262, 4.1048], [0.0, 8.2096, 8.2096], [0.0, 10.262, 10.262], [2.0524, 8.2096, 10.262], [2.0524, 10.262, 8.2096], [4.1048, 0.0, 0.0], [4.1048, 2.0524, 2.0524], [6.1572, 0.0, 2.0524], [6.1572, 2.0524, 0.0], [4.1048, 0.0, 4.1048], [4.1048, 2.0524, 6.1572], [6.1572, 0.0, 6.1572], [6.1572, 2.0524, 4.1048], [4.1048, 0.0, 8.2096], [4.1048, 2.0524, 10.262], [6.1572, 0.0, 10.262], [6.1572, 2.0524, 8.2096], [4.1048, 4.1048, 0.0], [4.1048, 6.1572, 2.0524], [6.1572, 4.1048, 2.0524], [6.1572, 6.1572, 0.0], [4.1048, 4.1048, 4.1048], [4.1048, 6.1572, 6.1572], [6.1572, 4.1048, 6.1572], [6.1572, 6.1572, 4.1048], [4.1048, 4.1048, 8.2096], [4.1048, 6.1572, 10.262], [6.1572, 4.1048, 10.262], [6.1572, 6.1572, 8.2096], [4.1048, 8.2096, 0.0], [4.1048, 10.262, 2.0524], [6.1572, 8.2096, 2.0524], [6.1572, 10.262, 0.0], [4.1048, 8.2096, 4.1048], [4.1048, 10.262, 6.1572], [6.1572, 8.2096, 6.1572], [6.1572, 10.262, 4.1048], [4.1048, 8.2096, 8.2096], [4.1048, 10.262, 10.262], [6.1572, 8.2096, 10.262], [6.1572, 10.262, 8.2096], [8.2096, 0.0, 0.0], [8.2096, 2.0524, 2.0524], [10.262, 0.0, 2.0524], [10.262, 2.0524, 0.0], [8.2096, 0.0, 4.1048], [8.2096, 2.0524, 6.1572], [10.262, 0.0, 6.1572], [10.262, 2.0524, 4.1048], [8.2096, 0.0, 8.2096], [8.2096, 2.0524, 10.262], [10.262, 0.0, 10.262], [10.262, 2.0524, 8.2096], [8.2096, 4.1048, 0.0], [8.2096, 6.1572, 2.0524], [10.262, 4.1048, 2.0524], [10.262, 6.1572, 0.0], [8.2096, 4.1048, 4.1048], [8.2096, 6.1572, 6.1572], [10.262, 4.1048, 6.1572], [10.262, 6.1572, 4.1048], [8.2096, 4.1048, 8.2096], [8.2096, 6.1572, 10.262], [10.262, 4.1048, 10.262], [10.262, 6.1572, 8.2096], [8.2096, 8.2096, 0.0], [8.2096, 10.262, 2.0524], [10.262, 8.2096, 2.0524], [10.262, 10.262, 0.0], [8.2096, 8.2096, 4.1048], [8.2096, 10.262, 6.1572], [10.262, 8.2096, 6.1572], [10.262, 10.262, 4.1048], [8.2096, 8.2096, 8.2096], [8.2096, 10.262, 10.262], [10.262, 8.2096, 10.262], [10.262, 10.262, 8.2096]]}}, {"cell": "grain with one N", "site": "interstitial, 6 neighbours at 2.20 Å and the next at 3.58", "energy_from_the_grain_eV": 0.0, "k_mesh": [6, 6, 6], "energy_eV": -821607.1679047361, "stress_GPa": [[-0.5907, -0.0, -0.0], [-0.0, -0.5907, -0.0], [-0.0, -0.0, -0.5907]], "total_site_moment_bohr_magnetons": 0.0, "start_made_by": "relaxation in the learned potential PET-OMat", "start_angstrom": {"symbols": ["Ag", "Ag", "Ag", "Ag", "Ag", "Ag", "Ag", "Ag", "Ag", "Ag", "Ag", "Ag", "Ag", "Ag", "Ag", "Ag", "Ag", "Ag", "Ag", "Ag", "Ag", "Ag", "Ag", "Ag", "Ag", "Ag", "Ag", "Ag", "Ag", "Ag", "Ag", "Ag", "Ag", "Ag", "Ag", "Ag", "Ag", "Ag", "Ag", "Ag", "Ag", "Ag", "Ag", "Ag", "Ag", "Ag", "Ag", "Ag", "Ag", "Ag", "Ag", "Ag", "Ag", "Ag", "Ag", "Ag", "Ag", "Ag", "Ag", "Ag", "Ag", "Ag", "Ag", "Ag", "Ag", "Ag", "Ag", "Ag", "Ag", "Ag", "Ag", "Ag", "Ag", "Ag", "Ag", "Ag", "Ag", "Ag", "Ag", "Ag", "Ag", "Ag", "Ag", "Ag", "Ag", "Ag", "Ag", "Ag", "Ag", "Ag", "Ag", "Ag", "Ag", "Ag", "Ag", "Ag", "Ag", "Ag", "Ag", "Ag", "Ag", "Ag", "Ag", "Ag", "Ag", "Ag", "Ag", "Ag", "N"], "cell": [[12.3144, 0.0, 0.0], [0.0, 12.3144, 0.0], [0.0, 0.0, 12.3144]], "positions": [[-0.13796, 0.002831, 0.005463], [-0.012872, 2.069462, 2.072094], [2.053759, 0.002831, 2.197182], [2.053759, 2.19455, 0.005463], [-0.014195, 0.002831, 4.136052], [-0.00763, 2.06422, 6.162663], [2.053759, 0.002831, 6.162663], [2.053759, 2.070785, 4.136052], [-0.014195, 0.002831, 8.189274], [-0.012872, 2.069462, 10.253232], [2.053759, 0.002831, 10.128144], [2.053759, 2.070785, 8.189274], [-0.014195, 4.13342, 0.005463], [-0.00763, 6.160031, 2.066852], [2.053759, 4.13342, 2.073417], [2.053759, 6.160031, 0.005463], [-0.001884, 4.11225, 4.114882], [-0.003972, 6.160031, 6.162663], [2.053759, 4.116751, 6.162663], [2.053759, 6.160031, 4.119383], [-0.001884, 4.11225, 8.210444], [-0.00763, 6.160031, 10.258474], [2.053759, 4.13342, 10.251909], [2.053759, 6.160031, 8.205943], [-0.014195, 8.186642, 0.005463], [-0.012872, 10.2506, 2.072094], [2.053759, 8.186642, 2.073417], [2.053759, 10.125512, 0.005463], [-0.001884, 8.207812, 4.114882], [-0.00763, 10.255842, 6.162663], [2.053759, 8.203311, 6.162663], [2.053759, 10.249277, 4.136052], [-0.001884, 8.207812, 8.210444], [-0.012872, 10.2506, 10.253232], [2.053759, 8.186642, 10.251909], [2.053759, 10.249277, 8.189274], [4.245478, 0.002831, 0.005463], [4.12039, 2.069462, 2.072094], [6.184348, 0.002831, 2.073417], [6.184348, 2.070785, 0.005463], [4.121713, 0.002831, 4.136052], [4.115148, 2.06422, 6.162663], [6.167679, 0.002831, 6.162663], [6.163178, 2.058474, 4.114882], [4.121713, 0.002831, 8.189274], [4.12039, 2.069462, 10.253232], [6.184348, 0.002831, 10.251909], [6.163178, 2.058474, 8.210444], [4.121713, 4.13342, 0.005463], [4.115148, 6.160031, 2.066852], [6.163178, 4.11225, 2.061106], [6.167679, 6.160031, 0.005463], [4.109402, 4.11225, 4.114882], [4.11149, 6.160031, 6.162663], [6.161574, 4.110646, 6.162663], [6.161574, 6.160031, 4.113278], [4.109402, 4.11225, 8.210444], [4.115148, 6.160031, 10.258474], [6.163178, 4.11225, 10.26422], [6.161574, 6.160031, 8.212048], [4.121713, 8.186642, 0.005463], [4.12039, 10.2506, 2.072094], [6.163178, 8.207812, 2.061106], [6.184348, 10.249277, 0.005463], [4.109402, 8.207812, 4.114882], [4.115148, 10.255842, 6.162663], [6.161574, 8.209416, 6.162663], [6.163178, 10.261588, 4.114882], [4.109402, 8.207812, 8.210444], [4.12039, 10.2506, 10.253232], [6.163178, 8.207812, 10.26422], [6.163178, 10.261588, 8.210444], [8.210959, 0.002831, 0.005463], [8.210959, 2.06422, 2.066852], [10.23757, 0.002831, 2.073417], [10.23757, 2.070785, 0.005463], [8.210959, 0.002831, 4.119383], [8.210959, 2.060562, 6.162663], [10.254239, 0.002831, 6.162663], [10.25874, 2.058474, 4.114882], [8.210959, 0.002831, 8.205943], [8.210959, 2.06422, 10.258474], [10.23757, 0.002831, 10.251909], [10.25874, 2.058474, 8.210444], [8.210959, 4.116751, 0.005463], [8.210959, 6.160031, 2.063194], [10.25874, 4.11225, 2.061106], [10.254239, 6.160031, 0.005463], [8.210959, 4.110646, 4.113278], [8.210959, 6.160031, 6.162663], [10.260344, 4.110646, 6.162663], [10.260344, 6.160031, 4.113278], [8.210959, 4.110646, 8.212048], [8.210959, 6.160031, 10.262132], [10.25874, 4.11225, 10.26422], [10.260344, 6.160031, 8.212048], [8.210959, 8.203311, 0.005463], [8.210959, 10.255842, 2.066852], [10.25874, 8.207812, 2.061106], [10.23757, 10.249277, 0.005463], [8.210959, 8.209416, 4.113278], [8.210959, 10.2595, 6.162663], [10.260344, 8.209416, 6.162663], [10.25874, 10.261588, 4.114882], [8.210959, 8.209416, 8.212048], [8.210959, 10.255842, 10.258474], [10.25874, 8.207812, 10.26422], [10.25874, 10.261588, 8.210444], [2.053759, 0.002831, 0.005463]]}, "relaxed_by_dft_angstrom": {"symbols": ["Ag", "Ag", "Ag", "Ag", "Ag", "Ag", "Ag", "Ag", "Ag", "Ag", "Ag", "Ag", "Ag", "Ag", "Ag", "Ag", "Ag", "Ag", "Ag", "Ag", "Ag", "Ag", "Ag", "Ag", "Ag", "Ag", "Ag", "Ag", "Ag", "Ag", "Ag", "Ag", "Ag", "Ag", "Ag", "Ag", "Ag", "Ag", "Ag", "Ag", "Ag", "Ag", "Ag", "Ag", "Ag", "Ag", "Ag", "Ag", "Ag", "Ag", "Ag", "Ag", "Ag", "Ag", "Ag", "Ag", "Ag", "Ag", "Ag", "Ag", "Ag", "Ag", "Ag", "Ag", "Ag", "Ag", "Ag", "Ag", "Ag", "Ag", "Ag", "Ag", "Ag", "Ag", "Ag", "Ag", "Ag", "Ag", "Ag", "Ag", "Ag", "Ag", "Ag", "Ag", "Ag", "Ag", "Ag", "Ag", "Ag", "Ag", "Ag", "Ag", "Ag", "Ag", "Ag", "Ag", "Ag", "Ag", "Ag", "Ag", "Ag", "Ag", "Ag", "Ag", "Ag", "Ag", "Ag", "Ag", "N"], "cell": [[12.3144, 0.0, 0.0], [0.0, 12.3144, 0.0], [0.0, 0.0, 12.3144]], "positions": [[-0.149418, 0.002831, 0.005463], [-0.012063, 2.068653, 2.071285], [2.053759, 0.002831, 2.20864], [2.053759, 2.206008, 0.005463], [-0.017737, 0.002831, 4.136018], [-0.007701, 2.064291, 6.162663], [2.053759, 0.002831, 6.162663], [2.053759, 2.074327, 4.136018], [-0.017737, 0.002831, 8.189308], [-0.012063, 2.068653, 10.254041], [2.053759, 0.002831, 10.116686], [2.053759, 2.074327, 8.189308], [-0.017737, 4.133386, 0.005463], [-0.007701, 6.160031, 2.066923], [2.053759, 4.133386, 2.076959], [2.053759, 6.160031, 0.005463], [-0.004469, 4.113012, 4.115644], [-0.002978, 6.160031, 6.162663], [2.053759, 4.11666, 6.162663], [2.053759, 6.160031, 4.119292], [-0.004469, 4.113012, 8.209682], [-0.007701, 6.160031, 10.258403], [2.053759, 4.133386, 10.248367], [2.053759, 6.160031, 8.206034], [-0.017737, 8.186676, 0.005463], [-0.012063, 10.251409, 2.071285], [2.053759, 8.186676, 2.076959], [2.053759, 10.114054, 0.005463], [-0.004469, 8.20705, 4.115644], [-0.007701, 10.255771, 6.162663], [2.053759, 8.203402, 6.162663], [2.053759, 10.245735, 4.136018], [-0.004469, 8.20705, 8.209682], [-0.012063, 10.251409, 10.254041], [2.053759, 8.186676, 10.248367], [2.053759, 10.245735, 8.189308], [4.256936, 0.002831, 0.005463], [4.119581, 2.068653, 2.071285], [6.184314, 0.002831, 2.076959], [6.184314, 2.074327, 0.005463], [4.125255, 0.002831, 4.136018], [4.115219, 2.064291, 6.162663], [6.167588, 0.002831, 6.162663], [6.16394, 2.061059, 4.115644], [4.125255, 0.002831, 8.189308], [4.119581, 2.068653, 10.254041], [6.184314, 0.002831, 10.248367], [6.16394, 2.061059, 8.209682], [4.125255, 4.133386, 0.005463], [4.115219, 6.160031, 2.066923], [6.16394, 4.113012, 2.063691], [6.167588, 6.160031, 0.005463], [4.111987, 4.113012, 4.115644], [4.110496, 6.160031, 6.162663], [6.163354, 4.112426, 6.162663], [6.163354, 6.160031, 4.115058], [4.111987, 4.113012, 8.209682], [4.115219, 6.160031, 10.258403], [6.16394, 4.113012, 10.261635], [6.163354, 6.160031, 8.210268], [4.125255, 8.186676, 0.005463], [4.119581, 10.251409, 2.071285], [6.16394, 8.20705, 2.063691], [6.184314, 10.245735, 0.005463], [4.111987, 8.20705, 4.115644], [4.115219, 10.255771, 6.162663], [6.163354, 8.207636, 6.162663], [6.16394, 10.259003, 4.115644], [4.111987, 8.20705, 8.209682], [4.119581, 10.251409, 10.254041], [6.16394, 8.20705, 10.261635], [6.16394, 10.259003, 8.209682], [8.210959, 0.002831, 0.005463], [8.210959, 2.064291, 2.066923], [10.237604, 0.002831, 2.076959], [10.237604, 2.074327, 0.005463], [8.210959, 0.002831, 4.119292], [8.210959, 2.059568, 6.162663], [10.25433, 0.002831, 6.162663], [10.257978, 2.061059, 4.115644], [8.210959, 0.002831, 8.206034], [8.210959, 2.064291, 10.258403], [10.237604, 0.002831, 10.248367], [10.257978, 2.061059, 8.209682], [8.210959, 4.11666, 0.005463], [8.210959, 6.160031, 2.0622], [10.257978, 4.113012, 2.063691], [10.25433, 6.160031, 0.005463], [8.210959, 4.112426, 4.115058], [8.210959, 6.160031, 6.162663], [10.258564, 4.112426, 6.162663], [10.258564, 6.160031, 4.115058], [8.210959, 4.112426, 8.210268], [8.210959, 6.160031, 10.263126], [10.257978, 4.113012, 10.261635], [10.258564, 6.160031, 8.210268], [8.210959, 8.203402, 0.005463], [8.210959, 10.255771, 2.066923], [10.257978, 8.20705, 2.063691], [10.237604, 10.245735, 0.005463], [8.210959, 8.207636, 4.115058], [8.210959, 10.260494, 6.162663], [10.258564, 8.207636, 6.162663], [10.257978, 10.259003, 4.115644], [8.210959, 8.207636, 8.210268], [8.210959, 10.255771, 10.258403], [10.257978, 8.20705, 10.261635], [10.257978, 10.259003, 8.209682], [2.053759, 0.002831, 0.005463]]}}, {"cell": "grain with one N", "site": "interstitial, 4 neighbours at 2.07 Å and the next at 3.42", "energy_from_the_grain_eV": 0.591, "k_mesh": [6, 6, 6], "energy_eV": -821606.55961835, "stress_GPa": [[-0.8027, 0.0, -0.0], [0.0, -0.8027, 0.0], [-0.0, 0.0, -0.8027]], "total_site_moment_bohr_magnetons": 0.0, "start_made_by": "relaxation in the learned potential PET-OMat", "start_angstrom": {"symbols": ["Ag", "Ag", "Ag", "Ag", "Ag", "Ag", "Ag", "Ag", "Ag", "Ag", "Ag", "Ag", "Ag", "Ag", "Ag", "Ag", "Ag", "Ag", "Ag", "Ag", "Ag", "Ag", "Ag", "Ag", "Ag", "Ag", "Ag", "Ag", "Ag", "Ag", "Ag", "Ag", "Ag", "Ag", "Ag", "Ag", "Ag", "Ag", "Ag", "Ag", "Ag", "Ag", "Ag", "Ag", "Ag", "Ag", "Ag", "Ag", "Ag", "Ag", "Ag", "Ag", "Ag", "Ag", "Ag", "Ag", "Ag", "Ag", "Ag", "Ag", "Ag", "Ag", "Ag", "Ag", "Ag", "Ag", "Ag", "Ag", "Ag", "Ag", "Ag", "Ag", "Ag", "Ag", "Ag", "Ag", "Ag", "Ag", "Ag", "Ag", "Ag", "Ag", "Ag", "Ag", "Ag", "Ag", "Ag", "Ag", "Ag", "Ag", "Ag", "Ag", "Ag", "Ag", "Ag", "Ag", "Ag", "Ag", "Ag", "Ag", "Ag", "Ag", "Ag", "Ag", "Ag", "Ag", "Ag", "Ag", "N"], "cell": [[12.3144, 0.0, 0.0], [0.0, 12.3144, 0.0], [0.0, 0.0, 12.3144]], "positions": [[-0.165397, -0.163924, -0.161292], [-0.165397, 2.221986, 2.224619], [2.220514, -0.163924, 2.224619], [2.220514, 2.221986, -0.161292], [-0.004161, -0.002688, 4.132899], [-0.001924, 2.058514, 6.164038], [2.057042, -0.000452, 6.164038], [2.059278, 2.06075, 4.132899], [-0.001924, -0.000452, 8.213688], [-0.004161, 2.06075, 10.244827], [2.059278, -0.002688, 10.244827], [2.057042, 2.058514, 8.213688], [-0.004161, 4.130267, -5.6e-05], [-0.001924, 6.161406, 2.061146], [2.059278, 4.130267, 2.063383], [2.057042, 6.161406, 0.002181], [-0.015418, 4.166218, 4.168851], [-0.002997, 6.172618, 6.17525], [2.056531, 4.112572, 6.169401], [2.056531, 6.166769, 4.115204], [-0.001413, 4.112572, 8.208325], [-0.001413, 6.166769, 10.262523], [2.070536, 4.166218, 10.208876], [2.058115, 6.172618, 8.202476], [-0.001924, 8.211056, 0.002181], [-0.004161, 10.242195, 2.063383], [2.057042, 8.211056, 2.061146], [2.059278, 10.242195, -5.6e-05], [-0.001413, 8.205693, 4.115204], [-0.001413, 10.259891, 6.169401], [2.058115, 8.199844, 6.17525], [2.070536, 10.206244, 4.168851], [-0.002997, 8.199844, 8.202476], [-0.015418, 10.206244, 10.208876], [2.056531, 8.205693, 10.262523], [2.056531, 10.259891, 8.208325], [4.128795, -0.002688, -5.6e-05], [4.128795, 2.06075, 2.063383], [6.159934, -0.000452, 2.061146], [6.159934, 2.058514, 0.002181], [4.164746, -0.013946, 4.168851], [4.111099, 2.058003, 6.169401], [6.171146, -0.001525, 6.17525], [6.165297, 2.058003, 4.115204], [4.111099, 5.9e-05, 8.208325], [4.164746, 2.072008, 10.208876], [6.165297, 5.9e-05, 10.262523], [6.171146, 2.059587, 8.202476], [4.164746, 4.166218, -0.011314], [4.111099, 6.166769, 2.060635], [6.165297, 4.112572, 2.060635], [6.171146, 6.172618, 0.001107], [4.102896, 4.104368, 4.107001], [4.110444, 6.157698, 6.16033], [6.156226, 4.111916, 6.16033], [6.156226, 6.157698, 4.114548], [4.12007, 4.121542, 8.194761], [4.12007, 6.180333, 10.253552], [6.178861, 4.121542, 10.253552], [6.163198, 6.16467, 8.210424], [4.111099, 8.205693, 0.002692], [4.164746, 10.206244, 2.074641], [6.171146, 8.199844, 2.062219], [6.165297, 10.259891, 0.002692], [4.12007, 8.192129, 4.124174], [4.12007, 10.25092, 6.182966], [6.163198, 8.207792, 6.167302], [6.178861, 10.25092, 4.124174], [4.110444, 8.214764, 8.217396], [4.102896, 10.268094, 10.270726], [6.156226, 8.214764, 10.263178], [6.156226, 10.260546, 8.217396], [8.209584, -0.000452, 0.002181], [8.209584, 2.058514, 2.061146], [10.240723, -0.002688, 2.063383], [10.240723, 2.06075, -5.6e-05], [8.204221, 5.9e-05, 4.115204], [8.198372, 2.059587, 6.17525], [10.258418, 5.9e-05, 6.169401], [10.204772, 2.072008, 4.168851], [8.198372, -0.001525, 8.202476], [8.204221, 2.058003, 10.262523], [10.204772, -0.013946, 10.208876], [10.258418, 2.058003, 8.208325], [8.204221, 4.112572, 0.002692], [8.198372, 6.172618, 2.062219], [10.204772, 4.166218, 2.074641], [10.258418, 6.166769, 0.002692], [8.190657, 4.121542, 4.124174], [8.20632, 6.16467, 6.167302], [10.249448, 4.121542, 6.182966], [10.249448, 6.180333, 4.124174], [8.213292, 4.111916, 8.217396], [8.213292, 6.157698, 10.263178], [10.266622, 4.104368, 10.270726], [10.259074, 6.157698, 8.217396], [8.198372, 8.199844, 0.001107], [8.204221, 10.259891, 2.060635], [10.258418, 8.205693, 2.060635], [10.204772, 10.206244, -0.011314], [8.213292, 8.214764, 4.114548], [8.213292, 10.260546, 6.16033], [10.259074, 8.214764, 6.16033], [10.266622, 10.268094, 4.107001], [8.20632, 8.207792, 8.210424], [8.190657, 10.25092, 10.253552], [10.249448, 8.192129, 10.253552], [10.249448, 10.25092, 8.194761], [1.027559, 1.029031, 1.031663]]}, "relaxed_by_dft_angstrom": {"symbols": ["Ag", "Ag", "Ag", "Ag", "Ag", "Ag", "Ag", "Ag", "Ag", "Ag", "Ag", "Ag", "Ag", "Ag", "Ag", "Ag", "Ag", "Ag", "Ag", "Ag", "Ag", "Ag", "Ag", "Ag", "Ag", "Ag", "Ag", "Ag", "Ag", "Ag", "Ag", "Ag", "Ag", "Ag", "Ag", "Ag", "Ag", "Ag", "Ag", "Ag", "Ag", "Ag", "Ag", "Ag", "Ag", "Ag", "Ag", "Ag", "Ag", "Ag", "Ag", "Ag", "Ag", "Ag", "Ag", "Ag", "Ag", "Ag", "Ag", "Ag", "Ag", "Ag", "Ag", "Ag", "Ag", "Ag", "Ag", "Ag", "Ag", "Ag", "Ag", "Ag", "Ag", "Ag", "Ag", "Ag", "Ag", "Ag", "Ag", "Ag", "Ag", "Ag", "Ag", "Ag", "Ag", "Ag", "Ag", "Ag", "Ag", "Ag", "Ag", "Ag", "Ag", "Ag", "Ag", "Ag", "Ag", "Ag", "Ag", "Ag", "Ag", "Ag", "Ag", "Ag", "Ag", "Ag", "Ag", "Ag", "N"], "cell": [[12.3144, 0.0, 0.0], [0.0, 12.3144, 0.0], [0.0, 0.0, 12.3144]], "positions": [[-0.169791, -0.168319, -0.165687], [-0.169791, 2.226381, 2.229013], [2.224909, -0.168319, 2.229013], [2.224909, 2.226381, -0.165687], [-0.003361, -0.001889, 4.130655], [-0.00228, 2.05887, 6.164198], [2.057398, -0.000808, 6.164198], [2.058479, 2.059951, 4.130655], [-0.00228, -0.000808, 8.213529], [-0.003361, 2.059951, 10.247072], [2.058479, -0.001889, 10.247072], [2.057398, 2.05887, 8.213529], [-0.003361, 4.128023, 0.000743], [-0.00228, 6.161566, 2.061503], [2.058479, 4.128023, 2.062583], [2.057398, 6.161566, 0.001824], [-0.012145, 4.165722, 4.168355], [-0.003171, 6.172819, 6.175451], [2.057779, 4.112571, 6.168631], [2.057779, 6.165999, 4.115203], [-0.002661, 4.112571, 8.209096], [-0.002661, 6.165999, 10.262523], [2.067263, 4.165722, 10.209372], [2.058289, 6.172819, 8.202275], [-0.00228, 8.210897, 0.001824], [-0.003361, 10.244439, 2.062583], [2.057398, 8.210897, 2.061503], [2.058479, 10.244439, 0.000743], [-0.002661, 8.206463, 4.115203], [-0.002661, 10.259891, 6.168631], [2.058289, 8.199643, 6.175451], [2.067263, 10.20674, 4.168355], [-0.003171, 8.199643, 8.202275], [-0.012145, 10.20674, 10.209372], [2.057779, 8.206463, 10.262523], [2.057779, 10.259891, 8.209096], [4.126551, -0.001889, 0.000743], [4.126551, 2.059951, 2.062583], [6.160093, -0.000808, 2.061503], [6.160093, 2.05887, 0.001824], [4.16425, -0.010673, 4.168355], [4.111099, 2.059251, 6.168631], [6.171347, -0.001699, 6.175451], [6.164527, 2.059251, 4.115203], [4.111099, -0.001189, 8.209096], [4.16425, 2.068735, 10.209372], [6.164527, -0.001189, 10.262523], [6.171347, 2.059761, 8.202275], [4.16425, 4.165722, -0.008041], [4.111099, 6.165999, 2.061883], [6.164527, 4.112571, 2.061883], [6.171347, 6.172819, 0.000933], [4.103457, 4.104929, 4.107561], [4.111935, 6.158505, 6.161137], [6.157033, 4.113407, 6.161137], [6.157033, 6.158505, 4.116039], [4.120328, 4.1218, 8.196508], [4.120328, 6.178587, 10.253295], [6.177114, 4.1218, 10.253295], [6.163296, 6.164768, 8.210326], [4.111099, 8.206463, 0.001443], [4.16425, 10.20674, 2.071368], [6.171347, 8.199643, 2.062393], [6.164527, 10.259891, 0.001443], [4.120328, 8.193875, 4.124432], [4.120328, 10.250662, 6.181219], [6.163296, 8.207694, 6.1674], [6.177114, 10.250662, 4.124432], [4.111935, 8.213957, 8.216589], [4.103457, 10.267533, 10.270165], [6.157033, 8.213957, 10.261687], [6.157033, 10.259055, 8.216589], [8.209424, -0.000808, 0.001824], [8.209424, 2.05887, 2.061503], [10.242967, -0.001889, 2.062583], [10.242967, 2.059951, 0.000743], [8.204991, -0.001189, 4.115203], [8.198171, 2.059761, 6.175451], [10.258419, -0.001189, 6.168631], [10.205268, 2.068735, 4.168355], [8.198171, -0.001699, 8.202275], [8.204991, 2.059251, 10.262523], [10.205268, -0.010673, 10.209372], [10.258419, 2.059251, 8.209096], [8.204991, 4.112571, 0.001443], [8.198171, 6.172819, 2.062393], [10.205268, 4.165722, 2.071368], [10.258419, 6.165999, 0.001443], [8.192403, 4.1218, 4.124432], [8.206222, 6.164768, 6.1674], [10.24919, 4.1218, 6.181219], [10.24919, 6.178587, 4.124432], [8.212485, 4.113407, 8.216589], [8.212485, 6.158505, 10.261687], [10.266061, 4.104929, 10.270165], [10.257583, 6.158505, 8.216589], [8.198171, 8.199643, 0.000933], [8.204991, 10.259891, 2.061883], [10.258419, 8.206463, 2.061883], [10.205268, 10.20674, -0.008041], [8.212485, 8.213957, 4.116039], [8.212485, 10.259055, 6.161137], [10.257583, 8.213957, 6.161137], [10.266061, 10.267533, 4.107561], [8.206222, 8.207694, 8.210326], [8.192403, 10.250662, 10.253295], [10.24919, 8.193875, 10.253295], [10.24919, 10.250662, 8.196508], [1.027559, 1.029031, 1.031663]]}}, {"cell": "grain with one N", "site": "in place of one Ag, 5 neighbours at 2.17–2.27 Å and the next at 3.45", "energy_from_the_grain_eV": 0.716, "k_mesh": [6, 6, 6], "energy_eV": -814002.5333275474, "stress_GPa": [[-0.1456, -0.0, 0.0], [-0.0, -0.1456, -0.0], [0.0, -0.0, 0.0037]], "total_site_moment_bohr_magnetons": 0.0, "start_made_by": "relaxation in the learned potential PET-OMat", "start_angstrom": {"symbols": ["N", "Ag", "Ag", "Ag", "Ag", "Ag", "Ag", "Ag", "Ag", "Ag", "Ag", "Ag", "Ag", "Ag", "Ag", "Ag", "Ag", "Ag", "Ag", "Ag", "Ag", "Ag", "Ag", "Ag", "Ag", "Ag", "Ag", "Ag", "Ag", "Ag", "Ag", "Ag", "Ag", "Ag", "Ag", "Ag", "Ag", "Ag", "Ag", "Ag", "Ag", "Ag", "Ag", "Ag", "Ag", "Ag", "Ag", "Ag", "Ag", "Ag", "Ag", "Ag", "Ag", "Ag", "Ag", "Ag", "Ag", "Ag", "Ag", "Ag", "Ag", "Ag", "Ag", "Ag", "Ag", "Ag", "Ag", "Ag", "Ag", "Ag", "Ag", "Ag", "Ag", "Ag", "Ag", "Ag", "Ag", "Ag", "Ag", "Ag", "Ag", "Ag", "Ag", "Ag", "Ag", "Ag", "Ag", "Ag", "Ag", "Ag", "Ag", "Ag", "Ag", "Ag", "Ag", "Ag", "Ag", "Ag", "Ag", "Ag", "Ag", "Ag", "Ag", "Ag", "Ag", "Ag", "Ag", "Ag"], "cell": [[12.3144, 0.0, 0.0], [0.0, 12.3144, 0.0], [0.0, 0.0, 12.3144]], "positions": [[0.001144, 0.002504, -1.900877], [0.001144, 2.03554, 2.051613], [2.03418, 0.002504, 2.051613], [2.050587, 2.051947, 0.033145], [0.001144, 0.002504, 4.10955], [0.001144, 2.05318, 6.174772], [2.05182, 0.002504, 6.174772], [2.046741, 2.048101, 4.11562], [0.001144, 0.002504, 8.186112], [0.001144, 2.156604, 10.319625], [2.155243, 0.002504, 10.319625], [2.064386, 2.065746, 8.233466], [0.001144, 4.126691, 0.038286], [0.001144, 6.159704, 2.087045], [2.048722, 4.09913, 2.076197], [2.06153, 6.159704, 0.036224], [0.001144, 4.104718, 4.129094], [0.001144, 6.159704, 6.175821], [2.050752, 4.102972, 6.174489], [2.053147, 6.159704, 4.125332], [0.001144, 4.124606, 8.22999], [0.001144, 6.159704, 10.289174], [2.062908, 4.127604, 10.290042], [2.060103, 6.159704, 8.223088], [0.001144, 8.192716, 0.038286], [0.001144, 10.283867, 2.051613], [2.048722, 8.220277, 2.076197], [2.050587, 10.26746, 0.033145], [0.001144, 8.214689, 4.129094], [0.001144, 10.266227, 6.174772], [2.050752, 8.216435, 6.174489], [2.046741, 10.271307, 4.11562], [0.001144, 8.194801, 8.22999], [0.001144, 10.162804, 10.319625], [2.062908, 8.191803, 10.290042], [2.064386, 10.253662, 8.233466], [4.125331, 0.002504, 0.038286], [4.09777, 2.050082, 2.076197], [6.158344, 0.002504, 2.087045], [6.158344, 2.06289, 0.036224], [4.103358, 0.002504, 4.129094], [4.101612, 2.052112, 6.174489], [6.158344, 0.002504, 6.175821], [6.158344, 2.054507, 4.125332], [4.123246, 0.002504, 8.22999], [4.126244, 2.064268, 10.290042], [6.158344, 0.002504, 10.289174], [6.158344, 2.061463, 8.223088], [4.110227, 4.111587, 0.027893], [4.10406, 6.159704, 2.082912], [6.158344, 4.10542, 2.082912], [6.158344, 6.159704, 0.033182], [4.101257, 4.102617, 4.126989], [4.104448, 6.159704, 6.175227], [6.158344, 4.105808, 6.175227], [6.158344, 6.159704, 4.128929], [4.107902, 4.109262, 8.230631], [4.112214, 6.159704, 10.285993], [6.158344, 4.113574, 10.285993], [6.158344, 6.159704, 8.225857], [4.110227, 8.207821, 0.027893], [4.09777, 10.269326, 2.076197], [6.158344, 8.213987, 2.082912], [6.158344, 10.256518, 0.036224], [4.101257, 8.21679, 4.126989], [4.101612, 10.267295, 6.174489], [6.158344, 8.213599, 6.175227], [6.158344, 10.264901, 4.125332], [4.107902, 8.210146, 8.230631], [4.126244, 10.255139, 10.290042], [6.158344, 8.205833, 10.285993], [6.158344, 10.257944, 8.223088], [8.191356, 0.002504, 0.038286], [8.218917, 2.050082, 2.076197], [10.282507, 0.002504, 2.051613], [10.2661, 2.051947, 0.033145], [8.213329, 0.002504, 4.129094], [8.215075, 2.052112, 6.174489], [10.264867, 0.002504, 6.174772], [10.269946, 2.048101, 4.11562], [8.193441, 0.002504, 8.22999], [8.190443, 2.064268, 10.290042], [10.161444, 0.002504, 10.319625], [10.252302, 2.065746, 8.233466], [8.206461, 4.111587, 0.027893], [8.212627, 6.159704, 2.082912], [10.267965, 4.09913, 2.076197], [10.255158, 6.159704, 0.036224], [8.21543, 4.102617, 4.126989], [8.212239, 6.159704, 6.175227], [10.265935, 4.102972, 6.174489], [10.263541, 6.159704, 4.125332], [8.208785, 4.109262, 8.230631], [8.204473, 6.159704, 10.285993], [10.253779, 4.127604, 10.290042], [10.256584, 6.159704, 8.223088], [8.206461, 8.207821, 0.027893], [8.218917, 10.269326, 2.076197], [10.267965, 8.220277, 2.076197], [10.2661, 10.26746, 0.033145], [8.21543, 8.21679, 4.126989], [8.215075, 10.267295, 6.174489], [10.265935, 8.216435, 6.174489], [10.269946, 10.271307, 4.11562], [8.208785, 8.210146, 8.230631], [8.190443, 10.255139, 10.290042], [10.253779, 8.191803, 10.290042], [10.252302, 10.253662, 8.233466]]}, "relaxed_by_dft_angstrom": {"symbols": ["N", "Ag", "Ag", "Ag", "Ag", "Ag", "Ag", "Ag", "Ag", "Ag", "Ag", "Ag", "Ag", "Ag", "Ag", "Ag", "Ag", "Ag", "Ag", "Ag", "Ag", "Ag", "Ag", "Ag", "Ag", "Ag", "Ag", "Ag", "Ag", "Ag", "Ag", "Ag", "Ag", "Ag", "Ag", "Ag", "Ag", "Ag", "Ag", "Ag", "Ag", "Ag", "Ag", "Ag", "Ag", "Ag", "Ag", "Ag", "Ag", "Ag", "Ag", "Ag", "Ag", "Ag", "Ag", "Ag", "Ag", "Ag", "Ag", "Ag", "Ag", "Ag", "Ag", "Ag", "Ag", "Ag", "Ag", "Ag", "Ag", "Ag", "Ag", "Ag", "Ag", "Ag", "Ag", "Ag", "Ag", "Ag", "Ag", "Ag", "Ag", "Ag", "Ag", "Ag", "Ag", "Ag", "Ag", "Ag", "Ag", "Ag", "Ag", "Ag", "Ag", "Ag", "Ag", "Ag", "Ag", "Ag", "Ag", "Ag", "Ag", "Ag", "Ag", "Ag", "Ag", "Ag", "Ag", "Ag"], "cell": [[12.3144, 0.0, 0.0], [0.0, 12.3144, 0.0], [0.0, 0.0, 12.3144]], "positions": [[0.001144, 0.002504, -1.837074], [0.001144, 2.030426, 2.043462], [2.029066, 0.002504, 2.043462], [2.049261, 2.050621, 0.033225], [0.001144, 0.002504, 4.106578], [0.001144, 2.051191, 6.17982], [2.049831, 0.002504, 6.17982], [2.044902, 2.046262, 4.113193], [0.001144, 0.002504, 8.203462], [0.001144, 2.167086, 10.320734], [2.165726, 0.002504, 10.320734], [2.06415, 2.06551, 8.234665], [0.001144, 4.126449, 0.042823], [0.001144, 6.159704, 2.085885], [2.050079, 4.099427, 2.075527], [2.060784, 6.159704, 0.03511], [0.001144, 4.101257, 4.126343], [0.001144, 6.159704, 6.175515], [2.051182, 4.101931, 6.172284], [2.051426, 6.159704, 4.124321], [0.001144, 4.123317, 8.230143], [0.001144, 6.159704, 10.29114], [2.065231, 4.127118, 10.289718], [2.059849, 6.159704, 8.22152], [0.001144, 8.192959, 0.042823], [0.001144, 10.288982, 2.043462], [2.050079, 8.219981, 2.075527], [2.049261, 10.268786, 0.033225], [0.001144, 8.21815, 4.126343], [0.001144, 10.268216, 6.17982], [2.051182, 8.217476, 6.172284], [2.044902, 10.273145, 4.113193], [0.001144, 8.196091, 8.230143], [0.001144, 10.152322, 10.320734], [2.065231, 8.19229, 10.289718], [2.06415, 10.253897, 8.234665], [4.125089, 0.002504, 0.042823], [4.098067, 2.051439, 2.075527], [6.158344, 0.002504, 2.085885], [6.158344, 2.062144, 0.03511], [4.099897, 0.002504, 4.126343], [4.100571, 2.052542, 6.172284], [6.158344, 0.002504, 6.175515], [6.158344, 2.052786, 4.124321], [4.121957, 0.002504, 8.230143], [4.125758, 2.066591, 10.289718], [6.158344, 0.002504, 10.29114], [6.158344, 2.061209, 8.22152], [4.110152, 4.111512, 0.029037], [4.105119, 6.159704, 2.082818], [6.158344, 4.106479, 2.082818], [6.158344, 6.159704, 0.030798], [4.102294, 4.103654, 4.125634], [4.10541, 6.159704, 6.172452], [6.158344, 4.10677, 6.172452], [6.158344, 6.159704, 4.127772], [4.108475, 4.109835, 8.227036], [4.111393, 6.159704, 10.285105], [6.158344, 4.112753, 10.285105], [6.158344, 6.159704, 8.225643], [4.110152, 8.207895, 0.029037], [4.098067, 10.267969, 2.075527], [6.158344, 8.212928, 2.082818], [6.158344, 10.257263, 0.03511], [4.102294, 8.215753, 4.125634], [4.100571, 10.266866, 6.172284], [6.158344, 8.212637, 6.172452], [6.158344, 10.266622, 4.124321], [4.108475, 8.209573, 8.227036], [4.125758, 10.252817, 10.289718], [6.158344, 8.206655, 10.285105], [6.158344, 10.258198, 8.22152], [8.191599, 0.002504, 0.042823], [8.21862, 2.051439, 2.075527], [10.287622, 0.002504, 2.043462], [10.267426, 2.050621, 0.033225], [8.21679, 0.002504, 4.126343], [8.216116, 2.052542, 6.172284], [10.266856, 0.002504, 6.17982], [10.271785, 2.046262, 4.113193], [8.194731, 0.002504, 8.230143], [8.19093, 2.066591, 10.289718], [10.150962, 0.002504, 10.320734], [10.252537, 2.06551, 8.234665], [8.206535, 4.111512, 0.029037], [8.211568, 6.159704, 2.082818], [10.266609, 4.099427, 2.075527], [10.255903, 6.159704, 0.03511], [8.214393, 4.103654, 4.125634], [8.211277, 6.159704, 6.172452], [10.265506, 4.101931, 6.172284], [10.265262, 6.159704, 4.124321], [8.208212, 4.109835, 8.227036], [8.205295, 6.159704, 10.285105], [10.251456, 4.127118, 10.289718], [10.256838, 6.159704, 8.22152], [8.206535, 8.207895, 0.029037], [8.21862, 10.267969, 2.075527], [10.266609, 8.219981, 2.075527], [10.267426, 10.268786, 0.033225], [8.214393, 8.215753, 4.125634], [8.216116, 10.266866, 6.172284], [10.265506, 8.217476, 6.172284], [10.271785, 10.273145, 4.113193], [8.208212, 8.209573, 8.227036], [8.19093, 10.252817, 10.289718], [10.251456, 8.19229, 10.289718], [10.252537, 10.253897, 8.234665]]}}, {"cell": "clean Σ5(210) tilt boundary", "dft_version": "0.2.0", "k_mesh": [4, 4, 2], "energy_eV": -669141.2362920506, "stress_GPa": [[1.3057, 0.0132, -0.051], [0.0132, 1.2014, -0.0034], [-0.051, -0.0034, -0.1308]], "total_site_moment_bohr_magnetons": 0.0, "start_made_by": "relaxation in the learned potential PET-OMat", "start_angstrom": {"symbols": ["Ag", "Ag", "Ag", "Ag", "Ag", "Ag", "Ag", "Ag", "Ag", "Ag", "Ag", "Ag", "Ag", "Ag", "Ag", "Ag", "Ag", "Ag", "Ag", "Ag", "Ag", "Ag", "Ag", "Ag", "Ag", "Ag", "Ag", "Ag", "Ag", "Ag", "Ag", "Ag", "Ag", "Ag", "Ag", "Ag", "Ag", "Ag", "Ag", "Ag", "Ag", "Ag", "Ag", "Ag", "Ag", "Ag", "Ag", "Ag", "Ag", "Ag", "Ag", "Ag", "Ag", "Ag", "Ag", "Ag", "Ag", "Ag", "Ag", "Ag", "Ag", "Ag", "Ag", "Ag", "Ag", "Ag", "Ag", "Ag", "Ag", "Ag", "Ag", "Ag", "Ag", "Ag", "Ag", "Ag", "Ag", "Ag", "Ag", "Ag", "Ag", "Ag", "Ag", "Ag", "Ag", "Ag", "Ag", "Ag"], "cell": [[8.2096, 0.0, 0.0], [0.0, 9.178612, 0.0], [-2.086607, -0.99435, 21.018016]], "positions": [[4.089024, 8.256293, 16.627989], [6.142003, 0.903099, 17.234686], [4.088238, 2.681106, 18.264628], [4.086568, -0.025591, 19.234458], [6.138613, 1.785437, 20.091038], [6.138216, -0.969937, 21.029287], [2.067226, 1.858345, 0.949521], [4.119271, 3.669373, 1.806101], [4.117601, 0.962676, 2.775931], [2.063837, 2.740683, 3.805873], [2.064415, -0.023205, 4.41257], [4.09485, 1.889257, 15.314004], [6.152598, 3.696164, 14.006377], [2.047159, 0.931087, 13.394127], [4.10083, 2.707846, 12.372194], [4.102263, 0.012988, 11.399989], [2.05052, 1.821891, 10.520279], [4.103576, 3.630794, 9.64057], [4.10501, 0.935936, 8.668365], [6.158681, 2.712695, 7.646432], [2.053241, -0.052382, 7.034182], [4.11099, 1.754525, 5.726555], [6.141424, 3.666987, 16.627989], [-0.015197, 5.492405, 17.234686], [6.140638, 7.270412, 18.264628], [6.138968, 4.563715, 19.234458], [-0.018587, 6.374743, 20.091038], [-0.018984, 3.619369, 21.029287], [4.119626, 6.447651, 0.949521], [6.171671, 8.258678, 1.806101], [6.170001, 5.551982, 2.775931], [4.116237, 7.329989, 3.805873], [4.116815, 4.566101, 4.41257], [6.14725, 6.478562, 15.314004], [-0.004602, 8.28547, 14.006377], [4.099559, 5.520393, 13.394127], [6.15323, 7.297152, 12.372194], [6.154663, 4.602294, 11.399989], [4.10292, 6.411197, 10.520279], [6.155976, 8.2201, 9.64057], [6.15741, 5.525242, 8.668365], [0.001481, 7.302001, 7.646432], [4.105641, 4.536924, 7.034182], [6.16339, 6.343831, 5.726555], [-0.015776, 8.256293, 16.627989], [2.037203, 0.903099, 17.234686], [-0.016562, 2.681106, 18.264628], [-0.018232, -0.025591, 19.234458], [2.033813, 1.785437, 20.091038], [2.033416, -0.969937, 21.029287], [6.172026, 1.858345, 0.949521], [0.014471, 3.669373, 1.806101], [0.012801, 0.962676, 2.775931], [6.168637, 2.740683, 3.805873], [6.169215, -0.023205, 4.41257], [-0.00995, 1.889257, 15.314004], [2.047798, 3.696164, 14.006377], [6.151959, 0.931087, 13.394127], [-0.00397, 2.707846, 12.372194], [-0.002537, 0.012988, 11.399989], [6.15532, 1.821891, 10.520279], [-0.001224, 3.630794, 9.64057], [0.00021, 0.935936, 8.668365], [2.053881, 2.712695, 7.646432], [6.158041, -0.052382, 7.034182], [0.00619, 1.754525, 5.726555], [2.036624, 3.666987, 16.627989], [4.089603, 5.492405, 17.234686], [2.035838, 7.270412, 18.264628], [2.034168, 4.563715, 19.234458], [4.086213, 6.374743, 20.091038], [4.085816, 3.619369, 21.029287], [0.014826, 6.447651, 0.949521], [2.066871, 8.258678, 1.806101], [2.065201, 5.551982, 2.775931], [0.011437, 7.329989, 3.805873], [0.012015, 4.566101, 4.41257], [2.04245, 6.478562, 15.314004], [4.100198, 8.28547, 14.006377], [-0.005241, 5.520393, 13.394127], [2.04843, 7.297152, 12.372194], [2.049863, 4.602294, 11.399989], [-0.00188, 6.411197, 10.520279], [2.051176, 8.2201, 9.64057], [2.05261, 5.525242, 8.668365], [4.106281, 7.302001, 7.646432], [0.000841, 4.536924, 7.034182], [2.05859, 6.343831, 5.726555]]}, "relaxed_by_dft_angstrom": {"symbols": ["Ag", "Ag", "Ag", "Ag", "Ag", "Ag", "Ag", "Ag", "Ag", "Ag", "Ag", "Ag", "Ag", "Ag", "Ag", "Ag", "Ag", "Ag", "Ag", "Ag", "Ag", "Ag", "Ag", "Ag", "Ag", "Ag", "Ag", "Ag", "Ag", "Ag", "Ag", "Ag", "Ag", "Ag", "Ag", "Ag", "Ag", "Ag", "Ag", "Ag", "Ag", "Ag", "Ag", "Ag", "Ag", "Ag", "Ag", "Ag", "Ag", "Ag", "Ag", "Ag", "Ag", "Ag", "Ag", "Ag", "Ag", "Ag", "Ag", "Ag", "Ag", "Ag", "Ag", "Ag", "Ag", "Ag", "Ag", "Ag", "Ag", "Ag", "Ag", "Ag", "Ag", "Ag", "Ag", "Ag", "Ag", "Ag", "Ag", "Ag", "Ag", "Ag", "Ag", "Ag", "Ag", "Ag", "Ag", "Ag"], "cell": [[8.2096, 0.0, 0.0], [0.0, 9.178612, 0.0], [-2.086607, -0.99435, 21.018016]], "positions": [[4.089024, 8.256293, 16.627989], [6.142003, 0.903099, 17.234686], [4.088238, 2.681106, 18.264628], [4.086568, -0.025591, 19.234458], [6.138613, 1.785437, 20.091038], [6.138216, -0.969937, 21.029287], [2.067226, 1.858345, 0.949521], [4.119271, 3.669373, 1.806101], [4.117601, 0.962676, 2.775931], [2.063837, 2.740683, 3.805873], [2.064415, -0.023205, 4.41257], [4.09485, 1.889257, 15.314004], [6.152598, 3.696164, 14.006377], [2.047159, 0.931087, 13.394127], [4.10083, 2.707846, 12.372194], [4.102263, 0.012988, 11.399989], [2.05052, 1.821891, 10.520279], [4.103576, 3.630794, 9.64057], [4.10501, 0.935936, 8.668365], [6.158681, 2.712695, 7.646432], [2.053241, -0.052382, 7.034182], [4.11099, 1.754525, 5.726555], [6.141424, 3.666987, 16.627989], [-0.015197, 5.492405, 17.234686], [6.140638, 7.270412, 18.264628], [6.138968, 4.563715, 19.234458], [-0.018587, 6.374743, 20.091038], [-0.018984, 3.619369, 21.029287], [4.119626, 6.447651, 0.949521], [6.171671, 8.258679, 1.806101], [6.170001, 5.551982, 2.775931], [4.116237, 7.329989, 3.805873], [4.116815, 4.566101, 4.41257], [6.14725, 6.478563, 15.314004], [-0.004602, 8.28547, 14.006377], [4.099559, 5.520393, 13.394127], [6.15323, 7.297152, 12.372194], [6.154663, 4.602294, 11.399989], [4.10292, 6.411197, 10.520279], [6.155976, 8.2201, 9.64057], [6.15741, 5.525242, 8.668365], [0.001481, 7.302001, 7.646432], [4.105641, 4.536924, 7.034182], [6.16339, 6.343831, 5.726555], [-0.015776, 8.256293, 16.627989], [2.037203, 0.903099, 17.234686], [-0.016562, 2.681106, 18.264628], [-0.018232, -0.025591, 19.234458], [2.033813, 1.785437, 20.091038], [2.033416, -0.969937, 21.029287], [6.172026, 1.858345, 0.949521], [0.014471, 3.669373, 1.806101], [0.012801, 0.962676, 2.775931], [6.168637, 2.740683, 3.805873], [6.169215, -0.023205, 4.41257], [-0.00995, 1.889257, 15.314004], [2.047798, 3.696164, 14.006377], [6.151959, 0.931087, 13.394127], [-0.00397, 2.707846, 12.372194], [-0.002537, 0.012988, 11.399989], [6.15532, 1.821891, 10.520279], [-0.001224, 3.630794, 9.64057], [0.00021, 0.935936, 8.668365], [2.053881, 2.712695, 7.646432], [6.158041, -0.052382, 7.034182], [0.00619, 1.754525, 5.726555], [2.036624, 3.666987, 16.627989], [4.089603, 5.492405, 17.234686], [2.035838, 7.270412, 18.264628], [2.034168, 4.563715, 19.234458], [4.086213, 6.374743, 20.091038], [4.085816, 3.619369, 21.029287], [0.014826, 6.447651, 0.949521], [2.066871, 8.258679, 1.806101], [2.065201, 5.551982, 2.775931], [0.011437, 7.329989, 3.805873], [0.012015, 4.566101, 4.41257], [2.04245, 6.478563, 15.314004], [4.100198, 8.28547, 14.006377], [-0.005241, 5.520393, 13.394127], [2.04843, 7.297152, 12.372194], [2.049863, 4.602294, 11.399989], [-0.00188, 6.411197, 10.520279], [2.051176, 8.2201, 9.64057], [2.05261, 5.525242, 8.668365], [4.106281, 7.302001, 7.646432], [0.000841, 4.536924, 7.034182], [2.05859, 6.343831, 5.726555]]}}, {"cell": "Σ5(210) tilt boundary with one N", "site": "interstitial, 7 neighbours at 2.31–2.46 Å and the next at 3.29", "energy_from_the_grain_eV": -0.492, "k_mesh": [4, 4, 2], "energy_eV": -669523.414837559, "stress_GPa": [[1.1482, -0.0056, -0.056], [-0.0056, 1.0065, -0.0183], [-0.056, -0.0183, -0.1303]], "total_site_moment_bohr_magnetons": 0.0, "start_made_by": "relaxation in the learned potential PET-OMat", "start_angstrom": {"symbols": ["Ag", "Ag", "Ag", "Ag", "Ag", "Ag", "Ag", "Ag", "Ag", "Ag", "Ag", "Ag", "Ag", "Ag", "Ag", "Ag", "Ag", "Ag", "Ag", "Ag", "Ag", "Ag", "Ag", "Ag", "Ag", "Ag", "Ag", "Ag", "Ag", "Ag", "Ag", "Ag", "Ag", "Ag", "Ag", "Ag", "Ag", "Ag", "Ag", "Ag", "Ag", "Ag", "Ag", "Ag", "Ag", "Ag", "Ag", "Ag", "Ag", "Ag", "Ag", "Ag", "Ag", "Ag", "Ag", "Ag", "Ag", "Ag", "Ag", "Ag", "Ag", "Ag", "Ag", "Ag", "Ag", "Ag", "Ag", "Ag", "Ag", "Ag", "Ag", "Ag", "Ag", "Ag", "Ag", "Ag", "Ag", "Ag", "Ag", "Ag", "Ag", "Ag", "Ag", "Ag", "Ag", "Ag", "Ag", "Ag", "N"], "cell": [[8.2096, 0.0, 0.0], [0.0, 9.178612, 0.0], [-2.086607, -0.99435, 21.018016]], "positions": [[4.119455, 8.229207, 16.631998], [6.142736, 0.932688, 17.162185], [4.096222, 2.668262, 18.256172], [4.087003, -0.032428, 19.232709], [6.141681, 1.773194, 20.057799], [6.140922, -0.963607, 21.040767], [2.07055, 1.859896, 0.942992], [4.121188, 3.66918, 1.800251], [4.11981, 0.965788, 2.77552], [2.067257, 2.743872, 3.80026], [2.064292, -0.019676, 4.40833], [4.04081, 1.994405, 15.30473], [6.150371, 3.729345, 13.995615], [2.045035, 0.912854, 13.401115], [4.103239, 2.695208, 12.364974], [4.0976, 0.004138, 11.39046], [2.047841, 1.819274, 10.514552], [4.101363, 3.623995, 9.629533], [4.103236, 0.933324, 8.664596], [6.155928, 2.709844, 7.652214], [2.050401, -0.050605, 7.027196], [4.112831, 1.756315, 5.722672], [6.143654, 3.704372, 16.618538], [0.002085, 5.478801, 17.275663], [6.14234, 7.244392, 18.32639], [6.142061, 4.547858, 19.24492], [-0.00226, 6.376185, 20.093145], [-0.015326, 3.615096, 21.024886], [4.121427, 6.449625, 0.945717], [6.174087, 8.258928, 1.805651], [6.171851, 5.552377, 2.76643], [4.11827, 7.333554, 3.803023], [4.120625, 4.569316, 4.404846], [6.146069, 6.351357, 15.308996], [-0.034274, 8.263791, 13.993083], [4.082155, 5.508147, 13.343537], [6.151277, 7.270997, 12.302957], [6.152696, 4.587027, 11.373628], [4.086227, 6.41092, 10.50706], [6.154029, 8.221529, 9.618928], [6.155349, 5.525509, 8.657276], [-0.002048, 7.301238, 7.632536], [4.102726, 4.534625, 7.026303], [6.163944, 6.343007, 5.716156], [-0.043674, 8.23039, 16.631747], [2.039054, 0.883, 17.213697], [-0.019932, 2.668273, 18.256023], [-0.012856, -0.032187, 19.232852], [2.036585, 1.784098, 20.081704], [2.03556, -0.969306, 21.035047], [6.172703, 1.860046, 0.942501], [0.016426, 3.667156, 1.789049], [0.016098, 0.968628, 2.772304], [6.170316, 2.743203, 3.798379], [6.174371, -0.019348, 4.405348], [0.043328, 1.993405, 15.30468], [2.045797, 3.693398, 13.992822], [6.150729, 0.959982, 13.455276], [-0.009933, 2.695619, 12.3646], [-0.002017, 0.004219, 11.390895], [6.153431, 1.807356, 10.543965], [-0.00362, 3.62417, 9.627495], [-0.00394, 0.932466, 8.663769], [2.050406, 2.711441, 7.640004], [6.15406, -0.049374, 7.02306], [0.003704, 1.758129, 5.721286], [2.038388, 3.663852, 16.628089], [4.074942, 5.477587, 17.27634], [2.036887, 7.292558, 18.229907], [2.037197, 4.55931, 19.23839], [4.075218, 6.376235, 20.092836], [4.087664, 3.615326, 21.024274], [0.01719, 6.448819, 0.946276], [2.068493, 8.2589, 1.807398], [2.069015, 5.551942, 2.767621], [0.013721, 7.329909, 3.799983], [0.013773, 4.565146, 4.398671], [2.042562, 6.46305, 15.308795], [4.125787, 8.265174, 13.992985], [0.008412, 5.507829, 13.344428], [2.046747, 7.319702, 12.395442], [2.04739, 4.597774, 11.381657], [0.010259, 6.410523, 10.508344], [2.048198, 8.216814, 9.626617], [2.048851, 5.524931, 8.656548], [4.104182, 7.300757, 7.632305], [-0.002738, 4.535252, 7.022164], [2.056839, 6.34121, 5.716091], [6.147936, 8.64883, 15.307106]]}, "relaxed_by_dft_angstrom": {"symbols": ["Ag", "Ag", "Ag", "Ag", "Ag", "Ag", "Ag", "Ag", "Ag", "Ag", "Ag", "Ag", "Ag", "Ag", "Ag", "Ag", "Ag", "Ag", "Ag", "Ag", "Ag", "Ag", "Ag", "Ag", "Ag", "Ag", "Ag", "Ag", "Ag", "Ag", "Ag", "Ag", "Ag", "Ag", "Ag", "Ag", "Ag", "Ag", "Ag", "Ag", "Ag", "Ag", "Ag", "Ag", "Ag", "Ag", "Ag", "Ag", "Ag", "Ag", "Ag", "Ag", "Ag", "Ag", "Ag", "Ag", "Ag", "Ag", "Ag", "Ag", "Ag", "Ag", "Ag", "Ag", "Ag", "Ag", "Ag", "Ag", "Ag", "Ag", "Ag", "Ag", "Ag", "Ag", "Ag", "Ag", "Ag", "Ag", "Ag", "Ag", "Ag", "Ag", "Ag", "Ag", "Ag", "Ag", "Ag", "Ag", "N"], "cell": [[8.2096, 0.0, 0.0], [0.0, 9.178612, 0.0], [-2.086607, -0.99435, 21.018016]], "positions": [[4.128715, 8.228971, 16.62842], [6.144473, 0.937737, 17.168813], [4.095025, 2.663543, 18.253813], [4.091612, -0.038447, 19.231047], [6.14028, 1.772927, 20.060376], [6.140805, -0.963806, 21.041686], [2.07039, 1.858496, 0.946942], [4.121615, 3.670034, 1.802588], [4.119707, 0.969535, 2.778078], [2.067424, 2.752107, 3.811543], [2.066107, -0.013065, 4.410528], [4.046395, 1.984922, 15.305854], [6.151756, 3.722719, 13.998331], [2.046583, 0.907716, 13.414984], [4.101463, 2.692336, 12.363796], [4.10318, 0.002268, 11.390973], [2.047475, 1.814532, 10.513569], [4.101295, 3.62392, 9.629784], [4.102675, 0.933165, 8.661925], [6.156457, 2.717471, 7.645767], [2.048514, -0.044753, 7.024517], [4.112297, 1.76651, 5.720415], [6.144312, 3.697607, 16.619913], [0.001564, 5.475614, 17.264409], [6.142512, 7.237266, 18.323677], [6.142273, 4.547883, 19.246644], [0.001052, 6.374298, 20.088798], [-0.015948, 3.613254, 21.029061], [4.121375, 6.449144, 0.950985], [6.174234, 8.261277, 1.803184], [6.172601, 5.559775, 2.77063], [4.118223, 7.341763, 3.81226], [4.120289, 4.576714, 4.406694], [6.150237, 6.308039, 15.303317], [-0.032719, 8.265657, 13.994517], [4.084381, 5.506775, 13.350441], [6.15222, 7.269665, 12.307706], [6.151792, 4.5882, 11.374317], [4.089206, 6.409201, 10.505107], [6.154904, 8.221734, 9.619133], [6.156277, 5.529161, 8.656239], [-0.00298, 7.308618, 7.622747], [4.103199, 4.542713, 7.023458], [6.165017, 6.352843, 5.717068], [-0.052324, 8.227839, 16.628347], [2.038617, 0.872278, 17.197251], [-0.018543, 2.66416, 18.256265], [-0.018769, -0.036999, 19.229568], [2.03641, 1.779911, 20.079464], [2.034854, -0.971315, 21.0309], [6.172087, 1.858659, 0.944291], [0.015941, 3.668571, 1.790796], [0.014703, 0.973361, 2.779151], [6.169406, 2.749284, 3.811757], [6.171786, -0.016844, 4.406927], [0.039416, 1.982326, 15.304352], [2.045819, 3.692667, 13.997023], [6.149846, 0.961174, 13.452735], [-0.007634, 2.690685, 12.365745], [-0.008362, 0.001655, 11.390515], [6.153489, 1.808739, 10.537519], [-0.003676, 3.624335, 9.629604], [-0.002252, 0.933063, 8.663161], [2.051474, 2.718852, 7.630017], [6.157504, -0.0406, 7.019364], [0.006223, 1.768489, 5.718775], [2.038668, 3.658911, 16.626122], [4.076268, 5.476083, 17.261074], [2.037959, 7.292384, 18.216728], [2.035626, 4.556717, 19.237876], [4.071699, 6.373689, 20.08706], [4.087134, 3.615038, 21.027062], [0.01659, 6.451606, 0.945899], [2.067862, 8.26004, 1.807163], [2.067221, 5.559463, 2.772791], [0.013324, 7.339121, 3.815207], [0.013589, 4.57137, 4.401191], [2.039326, 6.455523, 15.307779], [4.125344, 8.263945, 13.994758], [0.00862, 5.508078, 13.352039], [2.047144, 7.320653, 12.396061], [2.048271, 4.599295, 11.381018], [0.006873, 6.409313, 10.50746], [2.048376, 8.215425, 9.629428], [2.047954, 5.528558, 8.652266], [4.105058, 7.310522, 7.620735], [-0.003586, 4.540356, 7.0195], [2.057488, 6.353978, 5.718193], [6.139153, 8.622916, 15.320085]]}}, {"cell": "Σ5(210) tilt boundary with one N", "site": "interstitial, 6 neighbours at 2.25–2.27 Å and the next at 3.70", "energy_from_the_grain_eV": -0.478, "k_mesh": [4, 4, 2], "energy_eV": -669523.3951150024, "stress_GPa": [[0.8295, -0.0013, -0.0506], [-0.0013, 0.6508, 0.0071], [-0.0506, 0.0071, -0.4977]], "total_site_moment_bohr_magnetons": 0.0, "start_made_by": "relaxation in the learned potential PET-OMat", "start_angstrom": {"symbols": ["Ag", "Ag", "Ag", "Ag", "Ag", "Ag", "Ag", "Ag", "Ag", "Ag", "Ag", "Ag", "Ag", "Ag", "Ag", "Ag", "Ag", "Ag", "Ag", "Ag", "Ag", "Ag", "Ag", "Ag", "Ag", "Ag", "Ag", "Ag", "Ag", "Ag", "Ag", "Ag", "Ag", "Ag", "Ag", "Ag", "Ag", "Ag", "Ag", "Ag", "Ag", "Ag", "Ag", "Ag", "Ag", "Ag", "Ag", "Ag", "Ag", "Ag", "Ag", "Ag", "Ag", "Ag", "Ag", "Ag", "Ag", "Ag", "Ag", "Ag", "Ag", "Ag", "Ag", "Ag", "Ag", "Ag", "Ag", "Ag", "Ag", "Ag", "Ag", "Ag", "Ag", "Ag", "Ag", "Ag", "Ag", "Ag", "Ag", "Ag", "Ag", "Ag", "Ag", "Ag", "Ag", "Ag", "Ag", "Ag", "N"], "cell": [[8.2096, 0.0, 0.0], [0.0, 9.178612, 0.0], [-2.086607, -0.99435, 21.018016]], "positions": [[4.085889, 8.24298, 16.63266], [6.140949, 0.888022, 17.233616], [4.087661, 2.668541, 18.258959], [4.087108, -0.033172, 19.230262], [6.13883, 1.781797, 20.083095], [6.137996, -0.976731, 21.018783], [2.065167, 1.858196, 0.929741], [4.118544, 3.655895, 1.789316], [4.117451, 0.969279, 2.778582], [2.047831, 2.737952, 3.77274], [2.041553, 0.009737, 4.414272], [4.095864, 1.884761, 15.320916], [6.153773, 3.700105, 14.019607], [2.047193, 0.935251, 13.414458], [4.102107, 2.71562, 12.391863], [4.102712, 0.03086, 11.419425], [2.048113, 1.835094, 10.555442], [4.103836, 3.630919, 9.665505], [4.104658, 0.955174, 8.682814], [6.171237, 2.723955, 7.691072], [2.028816, -0.005381, 7.048095], [4.110617, 1.758192, 5.733705], [6.139989, 3.653333, 16.633234], [-0.015464, 5.478663, 17.230292], [6.139162, 7.260013, 18.263652], [6.139095, 4.557844, 19.22826], [-0.016666, 6.370853, 20.079782], [-0.018861, 3.614921, 21.010478], [4.118654, 6.448004, 0.933642], [6.157605, 8.268154, 1.796105], [6.170979, 5.539708, 2.733873], [4.117938, 7.369213, 3.746326], [4.119557, 4.507433, 4.382121], [6.146495, 6.475044, 15.325921], [-0.003822, 8.288703, 14.019952], [4.100899, 5.525774, 13.4122], [6.152923, 7.305539, 12.39449], [6.153544, 4.612623, 11.427287], [4.103224, 6.42412, 10.547128], [6.145308, 8.243272, 9.666504], [6.157558, 5.527616, 8.718508], [0.000431, 7.335496, 7.753495], [4.104437, 4.495771, 7.071525], [6.354011, 6.448556, 5.729494], [-0.015943, 8.241693, 16.635044], [2.035836, 0.888996, 17.231162], [-0.017925, 2.668461, 18.259012], [-0.018422, -0.033108, 19.23087], [2.033791, 1.780396, 20.080065], [2.033291, -0.965904, 21.023682], [6.173737, 1.858115, 0.929204], [0.014027, 3.672988, 1.796778], [0.01352, 0.96358, 2.74429], [6.185206, 2.736478, 3.771262], [6.193216, 0.009765, 4.414712], [-0.01144, 1.883876, 15.32041], [2.049517, 3.701235, 14.020218], [6.153937, 0.934816, 13.411181], [-0.002156, 2.718681, 12.390788], [-0.001231, 0.021042, 11.424778], [6.159426, 1.835179, 10.554809], [-0.000704, 3.648621, 9.661256], [0.000126, 0.952468, 8.71267], [2.039293, 2.723639, 7.691058], [6.180321, -0.004883, 7.048541], [0.005526, 1.794478, 5.734207], [2.035036, 3.653292, 16.633827], [4.087777, 5.478599, 17.229695], [2.035968, 7.260822, 18.268008], [2.034123, 4.556383, 19.229886], [4.084175, 6.370663, 20.080366], [4.085263, 3.614386, 21.010362], [0.014665, 6.452555, 0.924353], [2.079774, 8.267703, 1.795943], [2.064278, 5.539336, 2.736297], [0.011752, 7.350296, 3.711641], [0.010583, 4.581218, 4.409681], [2.042863, 6.47487, 15.325974], [4.102553, 8.292508, 14.017045], [-0.004103, 5.525506, 13.411977], [2.051889, 7.305577, 12.395326], [2.052735, 4.61302, 11.427049], [-0.001264, 6.427823, 10.558857], [2.063561, 8.243628, 9.66622], [2.052095, 5.527809, 8.718067], [4.105566, 7.359833, 7.718882], [-0.000903, 4.564809, 7.048351], [1.867741, 6.444176, 5.734507], [4.110604, 6.276327, 5.734399]]}, "relaxed_by_dft_angstrom": {"symbols": ["Ag", "Ag", "Ag", "Ag", "Ag", "Ag", "Ag", "Ag", "Ag", "Ag", "Ag", "Ag", "Ag", "Ag", "Ag", "Ag", "Ag", "Ag", "Ag", "Ag", "Ag", "Ag", "Ag", "Ag", "Ag", "Ag", "Ag", "Ag", "Ag", "Ag", "Ag", "Ag", "Ag", "Ag", "Ag", "Ag", "Ag", "Ag", "Ag", "Ag", "Ag", "Ag", "Ag", "Ag", "Ag", "Ag", "Ag", "Ag", "Ag", "Ag", "Ag", "Ag", "Ag", "Ag", "Ag", "Ag", "Ag", "Ag", "Ag", "Ag", "Ag", "Ag", "Ag", "Ag", "Ag", "Ag", "Ag", "Ag", "Ag", "Ag", "Ag", "Ag", "Ag", "Ag", "Ag", "Ag", "Ag", "Ag", "Ag", "Ag", "Ag", "Ag", "Ag", "Ag", "Ag", "Ag", "Ag", "Ag", "N"], "cell": [[8.2096, 0.0, 0.0], [0.0, 9.178612, 0.0], [-2.086607, -0.99435, 21.018016]], "positions": [[4.084343, 8.23416, 16.628572], [6.141522, 0.876211, 17.218796], [4.088726, 2.662714, 18.253013], [4.088826, -0.034816, 19.225298], [6.138714, 1.783241, 20.076558], [6.137059, -0.972644, 21.017254], [2.06499, 1.862258, 0.927037], [4.119145, 3.664436, 1.785091], [4.116879, 0.978161, 2.776322], [2.048831, 2.742475, 3.772488], [2.044206, 0.013939, 4.416605], [4.094016, 1.869792, 15.325276], [6.154002, 3.700375, 14.022938], [2.047851, 0.931696, 13.428941], [4.101734, 2.716912, 12.3949], [4.102648, 0.033202, 11.42203], [2.049935, 1.837017, 10.563318], [4.104028, 3.635234, 9.672217], [4.104581, 0.960638, 8.686008], [6.171146, 2.72927, 7.688644], [2.032662, -0.000713, 7.046934], [4.11057, 1.759541, 5.731116], [6.140017, 3.643156, 16.629796], [-0.014476, 5.466211, 17.220696], [6.138747, 7.254547, 18.258285], [6.138836, 4.556581, 19.225518], [-0.018389, 6.37249, 20.075362], [-0.019397, 3.617188, 21.004692], [4.119711, 6.449513, 0.931682], [6.157708, 8.270475, 1.792639], [6.168064, 5.545263, 2.739153], [4.116709, 7.381922, 3.735755], [4.118758, 4.498274, 4.383617], [6.14489, 6.460074, 15.324396], [-0.0024, 8.286897, 14.023915], [4.099173, 5.521978, 13.423071], [6.155367, 7.30692, 12.400384], [6.154601, 4.61701, 11.426375], [4.102969, 6.423404, 10.553868], [6.143713, 8.242621, 9.668727], [6.155522, 5.528787, 8.714712], [0.000379, 7.343349, 7.749701], [4.103957, 4.487534, 7.073386], [6.369087, 6.457132, 5.731329], [-0.012647, 8.230478, 16.631606], [2.036055, 0.878507, 17.221554], [-0.01811, 2.662144, 18.2524], [-0.020875, -0.035102, 19.227032], [2.033767, 1.780772, 20.077247], [2.033357, -0.96091, 21.02026], [6.174149, 1.861558, 0.925828], [0.015266, 3.674603, 1.796075], [0.013341, 0.963934, 2.746469], [6.184348, 2.742282, 3.772605], [6.189139, 0.014427, 4.414787], [-0.010146, 1.875329, 15.324785], [2.049886, 3.699526, 14.025065], [6.154952, 0.932103, 13.428341], [-0.002722, 2.720214, 12.394009], [-0.00182, 0.024169, 11.424874], [6.156004, 1.836339, 10.561473], [-0.000895, 3.646547, 9.662771], [-0.000839, 0.952882, 8.71256], [2.039452, 2.728699, 7.689665], [6.177412, -0.000815, 7.046143], [0.006227, 1.794255, 5.732775], [2.036146, 3.644288, 16.631518], [4.087179, 5.466833, 17.218558], [2.036597, 7.254508, 18.267043], [2.034408, 4.554863, 19.22817], [4.085962, 6.37048, 20.074149], [4.086159, 3.61741, 21.008257], [0.013942, 6.454435, 0.929038], [2.080198, 8.271836, 1.793637], [2.068091, 5.544582, 2.738516], [0.013006, 7.359531, 3.716861], [0.011664, 4.580723, 4.408718], [2.043303, 6.461598, 15.326411], [4.101144, 8.285879, 14.019433], [-0.002708, 5.522349, 13.423], [2.049221, 7.307166, 12.39751], [2.050489, 4.615674, 11.427804], [-0.001459, 6.428069, 10.557476], [2.064102, 8.243011, 9.669198], [2.052678, 5.529067, 8.717003], [4.104847, 7.370007, 7.733713], [0.000335, 4.562093, 7.048735], [1.853253, 6.454249, 5.739917], [4.110763, 6.294438, 5.732501]]}}, {"cell": "Σ5(210) tilt boundary with one N", "site": "interstitial, 5 neighbours at 2.20–2.24 Å and the next at 3.27", "energy_from_the_grain_eV": -0.469, "k_mesh": [4, 4, 2], "energy_eV": -669523.3911314667, "stress_GPa": [[0.903, 0.0098, -0.0383], [0.0098, 0.7773, -0.0126], [-0.0383, -0.0126, -0.2873]], "total_site_moment_bohr_magnetons": 0.0, "start_made_by": "relaxation in the learned potential PET-OMat", "start_angstrom": {"symbols": ["Ag", "Ag", "Ag", "Ag", "Ag", "Ag", "Ag", "Ag", "Ag", "Ag", "Ag", "Ag", "Ag", "Ag", "Ag", "Ag", "Ag", "Ag", "Ag", "Ag", "Ag", "Ag", "Ag", "Ag", "Ag", "Ag", "Ag", "Ag", "Ag", "Ag", "Ag", "Ag", "Ag", "Ag", "Ag", "Ag", "Ag", "Ag", "Ag", "Ag", "Ag", "Ag", "Ag", "Ag", "Ag", "Ag", "Ag", "Ag", "Ag", "Ag", "Ag", "Ag", "Ag", "Ag", "Ag", "Ag", "Ag", "Ag", "Ag", "Ag", "Ag", "Ag", "Ag", "Ag", "Ag", "Ag", "Ag", "Ag", "Ag", "Ag", "Ag", "Ag", "Ag", "Ag", "Ag", "Ag", "Ag", "Ag", "Ag", "Ag", "Ag", "Ag", "Ag", "Ag", "Ag", "Ag", "Ag", "Ag", "N"], "cell": [[8.2096, 0.0, 0.0], [0.0, 9.178612, 0.0], [-2.086607, -0.99435, 21.018016]], "positions": [[4.105021, 8.284197, 16.640186], [6.141805, 0.910826, 17.284751], [4.095626, 2.681522, 18.290294], [4.089178, -0.025244, 19.257999], [6.144974, 1.794032, 20.111209], [6.142918, -0.961317, 21.052259], [2.076084, 1.870873, 0.962931], [4.126635, 3.681729, 1.815822], [4.123905, 0.976475, 2.787473], [2.070452, 2.758193, 3.815891], [2.069786, -0.006706, 4.41751], [4.136495, 1.805966, 15.320663], [6.188797, 3.663187, 14.009605], [2.03933, 0.89969, 13.380257], [4.103382, 2.697112, 12.36284], [4.098828, 0.001991, 11.388497], [2.052355, 1.812935, 10.52009], [4.102701, 3.626014, 9.637368], [4.105276, 0.932243, 8.664702], [6.158837, 2.709332, 7.64084], [2.052663, -0.05763, 7.035061], [4.110247, 1.757646, 5.730395], [6.175853, 3.644476, 16.63935], [-0.027308, 5.501816, 17.285078], [6.139137, 7.281488, 18.291848], [6.143234, 4.565789, 19.248146], [-0.009296, 6.379536, 20.11272], [-0.017094, 3.627219, 21.050575], [4.127159, 6.458749, 0.96391], [6.176216, 8.267249, 1.809445], [6.177245, 5.567278, 2.784071], [4.121647, 7.345594, 3.818769], [4.12579, 4.581845, 4.416469], [6.208107, 6.491771, 15.319444], [-0.034553, 8.295999, 14.005646], [4.145859, 5.513993, 13.386748], [6.146668, 7.295586, 12.355855], [6.152286, 4.589887, 11.397941], [4.100381, 6.395197, 10.540511], [6.150255, 8.210799, 9.627366], [6.155884, 5.51826, 8.666797], [0.000269, 7.299088, 7.648034], [4.106065, 4.531514, 7.034027], [6.166384, 6.349351, 5.729063], [-0.040974, 8.277661, 16.639362], [2.032041, 0.883916, 17.265648], [-0.000555, 2.675619, 18.290176], [-0.020969, -0.028237, 19.26008], [2.041389, 1.792325, 20.104438], [2.040098, -0.960138, 21.04635], [6.177839, 1.868906, 0.963618], [0.017361, 3.679979, 1.819396], [0.020535, 0.978659, 2.785763], [6.174013, 2.753979, 3.819028], [6.177416, -0.01044, 4.411938], [-0.032457, 1.860466, 15.321169], [2.006155, 3.631985, 13.988347], [6.147151, 0.927984, 13.359126], [0.004912, 2.685182, 12.354342], [-0.012813, -0.005249, 11.38372], [6.153681, 1.815814, 10.510423], [-0.007144, 3.62183, 9.631125], [0.002039, 0.930869, 8.667169], [2.053661, 2.709659, 7.651055], [6.158026, -0.052658, 7.030461], [0.01081, 1.759367, 5.731648], [2.012322, 3.61403, 16.652728], [4.139937, 5.502406, 17.259158], [2.036964, 7.286012, 18.287188], [2.035218, 4.56429, 19.254579], [4.091316, 6.373867, 20.086874], [4.091623, 3.630528, 21.045584], [0.021281, 6.459172, 0.963078], [2.073952, 8.270215, 1.817993], [2.07259, 5.565611, 2.786864], [0.018984, 7.345427, 3.816003], [0.01693, 4.582612, 4.417704], [1.922832, 6.681072, 15.317231], [4.112714, 8.298443, 14.002648], [-0.023624, 5.520875, 13.351163], [2.044114, 7.300624, 12.361248], [2.042957, 4.589389, 11.389761], [0.000147, 6.402374, 10.506038], [2.054999, 8.212869, 9.634744], [2.057429, 5.520927, 8.66566], [4.108502, 7.296212, 7.651851], [0.003258, 4.536679, 7.035152], [2.062582, 6.349116, 5.730295], [3.214247, 4.92942, 15.322185]]}, "relaxed_by_dft_angstrom": {"symbols": ["Ag", "Ag", "Ag", "Ag", "Ag", "Ag", "Ag", "Ag", "Ag", "Ag", "Ag", "Ag", "Ag", "Ag", "Ag", "Ag", "Ag", "Ag", "Ag", "Ag", "Ag", "Ag", "Ag", "Ag", "Ag", "Ag", "Ag", "Ag", "Ag", "Ag", "Ag", "Ag", "Ag", "Ag", "Ag", "Ag", "Ag", "Ag", "Ag", "Ag", "Ag", "Ag", "Ag", "Ag", "Ag", "Ag", "Ag", "Ag", "Ag", "Ag", "Ag", "Ag", "Ag", "Ag", "Ag", "Ag", "Ag", "Ag", "Ag", "Ag", "Ag", "Ag", "Ag", "Ag", "Ag", "Ag", "Ag", "Ag", "Ag", "Ag", "Ag", "Ag", "Ag", "Ag", "Ag", "Ag", "Ag", "Ag", "Ag", "Ag", "Ag", "Ag", "Ag", "Ag", "Ag", "Ag", "Ag", "Ag", "N"], "cell": [[8.2096, 0.0, 0.0], [0.0, 9.178612, 0.0], [-2.086607, -0.99435, 21.018016]], "positions": [[4.110133, 8.27662, 16.638262], [6.142554, 0.908066, 17.27943], [4.094672, 2.67611, 18.286915], [4.089227, -0.026559, 19.257088], [6.145674, 1.790486, 20.111155], [6.139741, -0.964588, 21.056096], [2.076868, 1.870161, 0.96664], [4.126384, 3.684792, 1.81431], [4.122728, 0.984555, 2.793565], [2.066192, 2.766925, 3.826], [2.069913, -0.001338, 4.420084], [4.142528, 1.783486, 15.319496], [6.183909, 3.66407, 14.008679], [2.041914, 0.888893, 13.390836], [4.104092, 2.692121, 12.361497], [4.097552, 0.000609, 11.387839], [2.0511, 1.811091, 10.517131], [4.101213, 3.625823, 9.638599], [4.102829, 0.934704, 8.663785], [6.155093, 2.717404, 7.627635], [2.050693, -0.050423, 7.031652], [4.107932, 1.767136, 5.729656], [6.172434, 3.645357, 16.635011], [-0.020677, 5.494336, 17.280319], [6.142498, 7.277773, 18.289881], [6.144242, 4.560712, 19.248029], [-0.007934, 6.37665, 20.112365], [-0.01743, 3.625844, 21.049411], [4.126895, 6.458144, 0.968247], [6.17365, 8.268981, 1.814151], [6.17527, 5.573006, 2.790452], [4.120825, 7.352627, 3.832381], [4.12072, 4.585401, 4.419007], [6.219527, 6.484465, 15.318905], [-0.037507, 8.295007, 14.008977], [4.15339, 5.513879, 13.377566], [6.153024, 7.291145, 12.358338], [6.154484, 4.587415, 11.394505], [4.101496, 6.393157, 10.537982], [6.14835, 8.208084, 9.629649], [6.155009, 5.520631, 8.662893], [-0.001137, 7.305342, 7.635703], [4.106467, 4.541621, 7.030388], [6.161692, 6.362602, 5.728946], [-0.042808, 8.276166, 16.639638], [2.034855, 0.874512, 17.247401], [-0.002124, 2.670235, 18.285445], [-0.021801, -0.033032, 19.264002], [2.041214, 1.789342, 20.101908], [2.042124, -0.962539, 21.048725], [6.176249, 1.870464, 0.965741], [0.015759, 3.682247, 1.820203], [0.019043, 0.985421, 2.791558], [6.170624, 2.76333, 3.833372], [6.176639, -0.003882, 4.4173], [-0.036838, 1.851813, 15.318861], [2.008287, 3.613655, 13.987204], [6.149135, 0.926037, 13.361829], [0.004417, 2.682709, 12.354475], [-0.012673, -0.006232, 11.381719], [6.152549, 1.812934, 10.505592], [-0.008052, 3.619616, 9.630451], [0.00173, 0.933711, 8.662723], [2.054273, 2.719244, 7.640322], [6.154607, -0.047772, 7.030459], [0.010372, 1.772158, 5.730312], [2.007594, 3.601921, 16.652626], [4.146544, 5.498587, 17.265944], [2.038738, 7.285214, 18.283873], [2.035784, 4.563592, 19.250892], [4.089579, 6.372306, 20.088391], [4.090876, 3.630518, 21.044462], [0.019197, 6.46041, 0.968512], [2.072824, 8.272319, 1.819381], [2.072133, 5.572216, 2.789936], [0.017151, 7.355941, 3.828679], [0.015169, 4.591645, 4.41952], [1.91985, 6.683651, 15.319173], [4.11961, 8.291946, 14.007043], [-0.01443, 5.514165, 13.360132], [2.04407, 7.301735, 12.361764], [2.044609, 4.589741, 11.392489], [0.000116, 6.40007, 10.50195], [2.054941, 8.211825, 9.635954], [2.055203, 5.520746, 8.66291], [4.104047, 7.303706, 7.646653], [0.001147, 4.541869, 7.031231], [2.061338, 6.358792, 5.729815], [3.227068, 4.919818, 15.318541]]}}, {"cell": "Σ5(210) tilt boundary with one N", "site": "in place of one Ag, 0.4 Å from site 1, with like sites only 2.62 Å apart, 6 neighbours at 2.28–2.41 Å and the next at 2.94", "energy_from_the_grain_eV": -0.38, "k_mesh": [4, 4, 2], "energy_eV": -661919.2952086247, "stress_GPa": [[1.8987, 0.0074, -0.0433], [0.0074, 1.9335, -0.1065], [-0.0433, -0.1065, 1.0747]], "total_site_moment_bohr_magnetons": 0.0, "start_made_by": "relaxation in the learned potential PET-OMat", "start_angstrom": {"symbols": ["Ag", "Ag", "Ag", "Ag", "Ag", "Ag", "Ag", "Ag", "Ag", "Ag", "Ag", "Ag", "Ag", "Ag", "Ag", "Ag", "Ag", "Ag", "Ag", "Ag", "Ag", "Ag", "Ag", "Ag", "Ag", "Ag", "Ag", "Ag", "Ag", "Ag", "Ag", "Ag", "Ag", "Ag", "Ag", "Ag", "Ag", "Ag", "Ag", "Ag", "Ag", "Ag", "Ag", "Ag", "Ag", "Ag", "Ag", "Ag", "Ag", "Ag", "Ag", "Ag", "Ag", "Ag", "Ag", "Ag", "Ag", "Ag", "Ag", "Ag", "Ag", "Ag", "Ag", "Ag", "Ag", "Ag", "Ag", "Ag", "Ag", "Ag", "Ag", "Ag", "Ag", "Ag", "Ag", "Ag", "Ag", "Ag", "N", "Ag", "Ag", "Ag", "Ag", "Ag", "Ag", "Ag", "Ag", "Ag"], "cell": [[8.2096, 0.0, 0.0], [0.0, 9.178612, 0.0], [-2.086607, -0.99435, 21.018016]], "positions": [[4.089705, 8.237974, 15.852456], [6.03963, 0.918299, 17.083122], [4.089742, 2.796137, 18.273823], [4.089385, 0.003938, 19.018309], [6.119516, 1.803358, 20.041586], [6.112097, -0.940676, 20.957631], [2.068154, 1.877172, 0.89485], [4.120239, 3.685429, 1.788381], [4.122439, 0.971376, 2.75185], [2.065786, 2.741986, 3.776522], [2.064133, -0.005912, 4.426765], [4.090877, 2.387027, 15.42852], [6.265557, 3.622928, 14.01047], [2.362843, 0.764172, 13.851667], [4.099298, 2.749253, 12.433824], [4.103095, 0.034603, 11.489749], [2.055021, 1.799569, 10.594253], [4.102085, 3.598091, 9.680435], [4.104237, 0.890292, 8.746092], [6.151299, 2.675446, 7.695529], [2.053428, -0.085972, 7.064351], [4.11181, 1.737881, 5.751902], [6.253607, 3.730277, 16.655281], [-0.014473, 5.577238, 17.408405], [6.018254, 7.344236, 18.106533], [6.132674, 4.636375, 19.24733], [-0.017081, 6.446579, 20.09868], [-0.017767, 3.65158, 21.015319], [4.120819, 6.487204, 0.960626], [6.172283, 8.287814, 1.798755], [6.172864, 5.569281, 2.790449], [4.115107, 7.340554, 3.821599], [4.114076, 4.564519, 4.420976], [6.369285, 6.373424, 15.333754], [-0.006614, 8.331834, 13.958307], [4.099226, 5.449271, 13.75141], [5.975848, 7.288875, 12.55116], [6.136768, 4.609803, 11.450659], [4.101957, 6.377298, 10.547181], [6.131012, 8.184052, 9.694948], [6.162818, 5.490081, 8.707906], [0.000476, 7.268473, 7.705591], [4.104362, 4.501844, 7.057199], [6.168956, 6.326343, 5.751184], [-0.014701, 8.317899, 16.598143], [2.141961, 0.917268, 17.083715], [-0.016, 2.644665, 18.286528], [-0.016878, -0.024793, 19.188325], [2.057123, 1.802741, 20.040132], [2.062278, -0.940496, 20.957708], [6.173536, 1.872848, 0.879988], [0.015441, 3.686647, 1.791951], [0.010753, 0.971597, 2.750503], [6.169282, 2.744414, 3.777356], [6.171464, -0.009203, 4.426392], [-0.008769, 1.816177, 15.291942], [1.930092, 3.630302, 14.01215], [5.823231, 0.756244, 13.87242], [-0.002419, 2.508892, 12.419503], [-0.001937, -0.064005, 11.380969], [6.149854, 1.800412, 10.594332], [-0.001839, 3.605803, 9.713241], [-0.000824, 0.910471, 8.710739], [2.057842, 2.675029, 7.693736], [6.155056, -0.085362, 7.064014], [0.005218, 1.744166, 5.747847], [1.926547, 3.729724, 16.657593], [4.091157, 5.528851, 17.03096], [2.161693, 7.343827, 18.106019], [2.044073, 4.636078, 19.249775], [4.087993, 6.420766, 20.050009], [4.087817, 3.6617, 21.036571], [0.015437, 6.487674, 0.958644], [2.067873, 8.301079, 1.798466], [2.065008, 5.568987, 2.776718], [0.015121, 7.339213, 3.819045], [0.016848, 4.562055, 4.430593], [1.818055, 6.372106, 15.334297], [4.093208, 8.371633, 13.588878], [-0.009962, 5.542425, 13.278198], [2.221902, 7.288316, 12.550147], [2.065376, 4.610651, 11.451093], [-0.002478, 6.416294, 10.58683], [2.075256, 8.18429, 9.69482], [2.044903, 5.490255, 8.707338], [4.105295, 7.26339, 7.676895], [-0.000769, 4.494527, 7.070097], [2.05321, 6.326409, 5.749914]]}, "relaxed_by_dft_angstrom": {"symbols": ["Ag", "Ag", "Ag", "Ag", "Ag", "Ag", "Ag", "Ag", "Ag", "Ag", "Ag", "Ag", "Ag", "Ag", "Ag", "Ag", "Ag", "Ag", "Ag", "Ag", "Ag", "Ag", "Ag", "Ag", "Ag", "Ag", "Ag", "Ag", "Ag", "Ag", "Ag", "Ag", "Ag", "Ag", "Ag", "Ag", "Ag", "Ag", "Ag", "Ag", "Ag", "Ag", "Ag", "Ag", "Ag", "Ag", "Ag", "Ag", "Ag", "Ag", "Ag", "Ag", "Ag", "Ag", "Ag", "Ag", "Ag", "Ag", "Ag", "Ag", "Ag", "Ag", "Ag", "Ag", "Ag", "Ag", "Ag", "Ag", "Ag", "Ag", "Ag", "Ag", "Ag", "Ag", "Ag", "Ag", "Ag", "Ag", "N", "Ag", "Ag", "Ag", "Ag", "Ag", "Ag", "Ag", "Ag", "Ag"], "cell": [[8.2096, 0.0, 0.0], [0.0, 9.178612, 0.0], [-2.086607, -0.99435, 21.018016]], "positions": [[4.089881, 8.218551, 15.872812], [6.026446, 0.91133, 17.082537], [4.089196, 2.799103, 18.2716], [4.088046, -0.000116, 19.02294], [6.119002, 1.798236, 20.037236], [6.111781, -0.941603, 20.965365], [2.067143, 1.876095, 0.901633], [4.120384, 3.688441, 1.787666], [4.122007, 0.975475, 2.75186], [2.066588, 2.752028, 3.778473], [2.068261, 0.002163, 4.430146], [4.091478, 2.367725, 15.421543], [6.263691, 3.62711, 14.010587], [2.346627, 0.76214, 13.851987], [4.100316, 2.749615, 12.434465], [4.101654, 0.038829, 11.481488], [2.054707, 1.795066, 10.59675], [4.100949, 3.596247, 9.678643], [4.104287, 0.891601, 8.738732], [6.151437, 2.680219, 7.691393], [2.051703, -0.08231, 7.061969], [4.114478, 1.757734, 5.749544], [6.247953, 3.730022, 16.651916], [-0.014762, 5.571014, 17.399943], [6.014285, 7.34007, 18.104502], [6.136303, 4.632465, 19.250369], [-0.016196, 6.447662, 20.093848], [-0.017742, 3.645081, 21.016792], [4.118283, 6.485943, 0.964128], [6.170544, 8.289897, 1.800366], [6.173714, 5.576192, 2.790867], [4.11728, 7.349337, 3.826028], [4.118041, 4.568786, 4.422179], [6.376281, 6.365928, 15.330587], [-0.006214, 8.317759, 13.958806], [4.098723, 5.451062, 13.771579], [5.968158, 7.280858, 12.55196], [6.136553, 4.608283, 11.447449], [4.103172, 6.371337, 10.543553], [6.125834, 8.181748, 9.697592], [6.162451, 5.491855, 8.704344], [-0.001279, 7.273878, 7.690146], [4.10411, 4.508848, 7.053869], [6.167188, 6.345865, 5.747129], [-0.016097, 8.318862, 16.597004], [2.154352, 0.907658, 17.081176], [-0.01718, 2.634549, 18.274029], [-0.016945, -0.031789, 19.191056], [2.05526, 1.798056, 20.034252], [2.062653, -0.941617, 20.963407], [6.173666, 1.873398, 0.882792], [0.015453, 3.689415, 1.792022], [0.011144, 0.974966, 2.755341], [6.169477, 2.751424, 3.775249], [6.168476, -0.000221, 4.427389], [-0.008328, 1.817481, 15.305618], [1.933503, 3.632021, 14.00804], [5.844067, 0.755731, 13.868747], [-0.004169, 2.493978, 12.428855], [-0.002227, -0.071058, 11.385983], [6.149274, 1.794791, 10.600233], [-0.001713, 3.597292, 9.716018], [-0.002142, 0.907808, 8.70769], [2.058658, 2.679684, 7.686336], [6.156271, -0.079885, 7.058355], [0.005539, 1.761014, 5.74084], [1.930238, 3.725511, 16.65033], [4.089198, 5.523743, 17.035278], [2.162047, 7.341004, 18.106592], [2.039159, 4.632444, 19.248883], [4.086887, 6.41875, 20.054283], [4.087235, 3.660651, 21.03507], [0.017418, 6.487959, 0.961574], [2.06921, 8.300675, 1.798615], [2.064605, 5.575294, 2.782505], [0.013686, 7.352394, 3.829623], [0.015764, 4.569194, 4.432468], [1.81104, 6.365211, 15.333841], [4.096774, 8.381441, 13.599266], [-0.00647, 5.537288, 13.278935], [2.232438, 7.27914, 12.55642], [2.065375, 4.610252, 11.444801], [-0.00349, 6.413035, 10.584594], [2.08019, 8.179968, 9.700432], [2.044514, 5.492275, 8.703841], [4.106085, 7.268768, 7.663173], [-0.001019, 4.497199, 7.067238], [2.055541, 6.347968, 5.744359]]}}, {"cell": "clean Σ9(221) tilt boundary", "dft_version": "0.2.0", "k_mesh": [4, 4, 2], "energy_eV": -729973.9654584253, "stress_GPa": [[0.9094, 0.0, -0.0], [0.0, -0.1898, 0.0012], [-0.0, 0.0012, -0.1653]], "total_site_moment_bohr_magnetons": 0.0, "start_made_by": "relaxation in the learned potential PET-OMat", "start_angstrom": {"symbols": ["Ag", "Ag", "Ag", "Ag", "Ag", "Ag", "Ag", "Ag", "Ag", "Ag", "Ag", "Ag", "Ag", "Ag", "Ag", "Ag", "Ag", "Ag", "Ag", "Ag", "Ag", "Ag", "Ag", "Ag", "Ag", "Ag", "Ag", "Ag", "Ag", "Ag", "Ag", "Ag", "Ag", "Ag", "Ag", "Ag", "Ag", "Ag", "Ag", "Ag", "Ag", "Ag", "Ag", "Ag", "Ag", "Ag", "Ag", "Ag", "Ag", "Ag", "Ag", "Ag", "Ag", "Ag", "Ag", "Ag", "Ag", "Ag", "Ag", "Ag", "Ag", "Ag", "Ag", "Ag", "Ag", "Ag", "Ag", "Ag", "Ag", "Ag", "Ag", "Ag", "Ag", "Ag", "Ag", "Ag", "Ag", "Ag", "Ag", "Ag", "Ag", "Ag", "Ag", "Ag", "Ag", "Ag", "Ag", "Ag", "Ag", "Ag", "Ag", "Ag", "Ag", "Ag", "Ag", "Ag"], "cell": [[8.707596, 0.0, -0.0], [-0.0, 8.707596, -0.0], [0.0, -0.87076, 22.539511]], "positions": [[0.721107, 5.164327, 16.982692], [2.172373, 0.85327, 18.207372], [0.721107, 3.188183, 18.85959], [2.172373, 5.669962, 19.395938], [0.721107, -0.659623, 20.12996], [2.172373, 1.745143, 20.911504], [0.721107, 4.210205, 21.51801], [2.172373, 6.636723, 22.15543], [0.721107, 1.18628, 0.41057], [2.172373, 3.612797, 1.04799], [0.721107, 6.07786, 1.654497], [2.172373, 8.482626, 2.43604], [0.721107, 2.153041, 3.170062], [2.172373, 4.634819, 3.706411], [0.721107, 6.969732, 4.358628], [2.172373, 2.658675, 5.583309], [2.172373, 7.520952, 16.382705], [0.721107, 1.277627, 15.784224], [2.172373, 3.648886, 15.05628], [0.721107, 6.07953, 14.312937], [2.172373, -0.187838, 13.683051], [0.721107, 2.218915, 13.018023], [2.172373, 4.634779, 12.289835], [0.721107, 7.057175, 11.613167], [2.172373, 0.765828, 10.952833], [0.721107, 3.188224, 10.276165], [2.172373, 5.604088, 9.547977], [0.721107, 8.010841, 8.882949], [2.172373, 1.743473, 8.253064], [0.721107, 4.174116, 7.50972], [2.172373, 6.545376, 6.781776], [0.721107, 0.302051, 6.183296], [3.623639, 5.164327, 16.982692], [5.074905, 0.85327, 18.207372], [3.623639, 3.188183, 18.85959], [5.074905, 5.669962, 19.395938], [3.623639, -0.659623, 20.12996], [5.074905, 1.745143, 20.911504], [3.623639, 4.210205, 21.51801], [5.074905, 6.636723, 22.15543], [3.623639, 1.18628, 0.41057], [5.074905, 3.612797, 1.04799], [3.623639, 6.07786, 1.654497], [5.074905, 8.482626, 2.43604], [3.623639, 2.153041, 3.170062], [5.074905, 4.634819, 3.706411], [3.623639, 6.969732, 4.358628], [5.074905, 2.658675, 5.583309], [5.074905, 7.520952, 16.382705], [3.623639, 1.277627, 15.784224], [5.074905, 3.648886, 15.05628], [3.623639, 6.07953, 14.312937], [5.074905, -0.187838, 13.683051], [3.623639, 2.218915, 13.018023], [5.074905, 4.634779, 12.289835], [3.623639, 7.057175, 11.613167], [5.074905, 0.765828, 10.952833], [3.623639, 3.188224, 10.276165], [5.074905, 5.604088, 9.547977], [3.623639, 8.010841, 8.882949], [5.074905, 1.743473, 8.253064], [3.623639, 4.174116, 7.50972], [5.074905, 6.545376, 6.781776], [3.623639, 0.302051, 6.183296], [6.526171, 5.164327, 16.982692], [7.977437, 0.85327, 18.207372], [6.526171, 3.188183, 18.85959], [7.977437, 5.669962, 19.395938], [6.526171, -0.659623, 20.12996], [7.977437, 1.745143, 20.911504], [6.526171, 4.210205, 21.51801], [7.977437, 6.636723, 22.15543], [6.526171, 1.18628, 0.41057], [7.977437, 3.612797, 1.04799], [6.526171, 6.07786, 1.654497], [7.977437, 8.482626, 2.43604], [6.526171, 2.153041, 3.170062], [7.977437, 4.634819, 3.706411], [6.526171, 6.969732, 4.358628], [7.977437, 2.658675, 5.583309], [7.977437, 7.520952, 16.382705], [6.526171, 1.277627, 15.784224], [7.977437, 3.648886, 15.05628], [6.526171, 6.07953, 14.312937], [7.977437, -0.187838, 13.683051], [6.526171, 2.218915, 13.018023], [7.977437, 4.634779, 12.289835], [6.526171, 7.057175, 11.613167], [7.977437, 0.765828, 10.952833], [6.526171, 3.188224, 10.276165], [7.977437, 5.604088, 9.547977], [6.526171, 8.010841, 8.882949], [7.977437, 1.743473, 8.253064], [6.526171, 4.174116, 7.50972], [7.977437, 6.545376, 6.781776], [6.526171, 0.302051, 6.183296]]}, "relaxed_by_dft_angstrom": {"symbols": ["Ag", "Ag", "Ag", "Ag", "Ag", "Ag", "Ag", "Ag", "Ag", "Ag", "Ag", "Ag", "Ag", "Ag", "Ag", "Ag", "Ag", "Ag", "Ag", "Ag", "Ag", "Ag", "Ag", "Ag", "Ag", "Ag", "Ag", "Ag", "Ag", "Ag", "Ag", "Ag", "Ag", "Ag", "Ag", "Ag", "Ag", "Ag", "Ag", "Ag", "Ag", "Ag", "Ag", "Ag", "Ag", "Ag", "Ag", "Ag", "Ag", "Ag", "Ag", "Ag", "Ag", "Ag", "Ag", "Ag", "Ag", "Ag", "Ag", "Ag", "Ag", "Ag", "Ag", "Ag", "Ag", "Ag", "Ag", "Ag", "Ag", "Ag", "Ag", "Ag", "Ag", "Ag", "Ag", "Ag", "Ag", "Ag", "Ag", "Ag", "Ag", "Ag", "Ag", "Ag", "Ag", "Ag", "Ag", "Ag", "Ag", "Ag", "Ag", "Ag", "Ag", "Ag", "Ag", "Ag"], "cell": [[8.707596, 0.0, 0.0], [0.0, 8.707596, 0.0], [0.0, -0.87076, 22.539511]], "positions": [[0.721107, 5.164327, 16.982692], [2.172373, 0.85327, 18.207372], [0.721107, 3.188183, 18.85959], [2.172373, 5.669962, 19.395938], [0.721107, -0.659623, 20.12996], [2.172373, 1.745143, 20.911504], [0.721107, 4.210205, 21.51801], [2.172373, 6.636723, 22.15543], [0.721107, 1.18628, 0.41057], [2.172373, 3.612797, 1.04799], [0.721107, 6.07786, 1.654497], [2.172373, 8.482626, 2.43604], [0.721107, 2.153041, 3.170062], [2.172373, 4.634819, 3.706411], [0.721107, 6.969732, 4.358628], [2.172373, 2.658675, 5.583309], [2.172373, 7.520952, 16.382705], [0.721107, 1.277627, 15.784224], [2.172373, 3.648886, 15.05628], [0.721107, 6.07953, 14.312937], [2.172373, -0.187838, 13.683051], [0.721107, 2.218915, 13.018023], [2.172373, 4.634779, 12.289835], [0.721107, 7.057175, 11.613167], [2.172373, 0.765828, 10.952833], [0.721107, 3.188224, 10.276165], [2.172373, 5.604088, 9.547977], [0.721107, 8.010841, 8.882949], [2.172373, 1.743473, 8.253064], [0.721107, 4.174116, 7.50972], [2.172373, 6.545376, 6.781776], [0.721107, 0.302051, 6.183296], [3.623639, 5.164327, 16.982692], [5.074905, 0.85327, 18.207372], [3.623639, 3.188183, 18.85959], [5.074905, 5.669962, 19.395938], [3.623639, -0.659623, 20.12996], [5.074905, 1.745143, 20.911504], [3.623639, 4.210205, 21.51801], [5.074905, 6.636723, 22.15543], [3.623639, 1.18628, 0.41057], [5.074905, 3.612797, 1.04799], [3.623639, 6.07786, 1.654497], [5.074905, 8.482626, 2.43604], [3.623639, 2.153041, 3.170062], [5.074905, 4.634819, 3.706411], [3.623639, 6.969732, 4.358628], [5.074905, 2.658675, 5.583309], [5.074905, 7.520952, 16.382705], [3.623639, 1.277627, 15.784224], [5.074905, 3.648886, 15.05628], [3.623639, 6.07953, 14.312937], [5.074905, -0.187838, 13.683051], [3.623639, 2.218915, 13.018023], [5.074905, 4.634779, 12.289835], [3.623639, 7.057175, 11.613167], [5.074905, 0.765828, 10.952833], [3.623639, 3.188224, 10.276165], [5.074905, 5.604088, 9.547977], [3.623639, 8.010841, 8.882949], [5.074905, 1.743473, 8.253064], [3.623639, 4.174116, 7.50972], [5.074905, 6.545376, 6.781776], [3.623639, 0.302051, 6.183296], [6.526171, 5.164327, 16.982692], [7.977437, 0.85327, 18.207372], [6.526171, 3.188183, 18.85959], [7.977437, 5.669962, 19.395938], [6.526171, -0.659623, 20.12996], [7.977437, 1.745143, 20.911504], [6.526171, 4.210205, 21.51801], [7.977437, 6.636723, 22.15543], [6.526171, 1.18628, 0.41057], [7.977437, 3.612797, 1.04799], [6.526171, 6.07786, 1.654497], [7.977437, 8.482626, 2.43604], [6.526171, 2.153041, 3.170062], [7.977437, 4.634819, 3.706411], [6.526171, 6.969732, 4.358628], [7.977437, 2.658675, 5.583309], [7.977437, 7.520952, 16.382705], [6.526171, 1.277627, 15.784224], [7.977437, 3.648886, 15.05628], [6.526171, 6.07953, 14.312937], [7.977437, -0.187838, 13.683051], [6.526171, 2.218915, 13.018023], [7.977437, 4.634779, 12.289835], [6.526171, 7.057175, 11.613167], [7.977437, 0.765828, 10.952833], [6.526171, 3.188224, 10.276165], [7.977437, 5.604088, 9.547977], [6.526171, 8.010841, 8.882949], [7.977437, 1.743473, 8.253064], [6.526171, 4.174116, 7.50972], [7.977437, 6.545376, 6.781776], [6.526171, 0.302051, 6.183296]]}}, {"cell": "Σ9(221) tilt boundary with one N", "site": "interstitial, with like sites only 2.89 Å apart, 6 neighbours at 2.26–2.37 Å and the next at 2.96", "energy_from_the_grain_eV": -0.42, "k_mesh": [4, 4, 2], "energy_eV": -730356.0718738346, "stress_GPa": [[0.6308, -0.0, -0.0], [-0.0, -0.362, -0.0258], [-0.0, -0.0258, -0.2454]], "total_site_moment_bohr_magnetons": 0.0, "start_made_by": "relaxation in the learned potential PET-OMat", "start_angstrom": {"symbols": ["Ag", "Ag", "Ag", "Ag", "Ag", "Ag", "Ag", "Ag", "Ag", "Ag", "Ag", "Ag", "Ag", "Ag", "Ag", "Ag", "Ag", "Ag", "Ag", "Ag", "Ag", "Ag", "Ag", "Ag", "Ag", "Ag", "Ag", "Ag", "Ag", "Ag", "Ag", "Ag", "Ag", "Ag", "Ag", "Ag", "Ag", "Ag", "Ag", "Ag", "Ag", "Ag", "Ag", "Ag", "Ag", "Ag", "Ag", "Ag", "Ag", "Ag", "Ag", "Ag", "Ag", "Ag", "Ag", "Ag", "Ag", "Ag", "Ag", "Ag", "Ag", "Ag", "Ag", "Ag", "Ag", "Ag", "Ag", "Ag", "Ag", "Ag", "Ag", "Ag", "Ag", "Ag", "Ag", "Ag", "Ag", "Ag", "Ag", "Ag", "Ag", "Ag", "Ag", "Ag", "Ag", "Ag", "Ag", "Ag", "Ag", "Ag", "Ag", "Ag", "Ag", "Ag", "Ag", "Ag", "N"], "cell": [[8.707596, 0.0, 0.0], [0.0, 8.707596, 0.0], [0.0, -0.87076, 22.539511]], "positions": [[0.721581, 5.16985, 16.991994], [2.170893, 0.85024, 18.213413], [0.721581, 3.187011, 18.862663], [2.170889, 5.65848, 19.406994], [0.721581, -0.670445, 20.13468], [2.169721, 1.738849, 20.9123], [0.721581, 4.186505, 21.539194], [2.175154, 6.622498, 22.154581], [0.721581, 1.179413, 0.407518], [2.185378, 3.584359, 1.065476], [0.721581, 6.064242, 1.65329], [2.159595, 8.460441, 2.414738], [0.721581, 2.144057, 3.181902], [2.170995, 4.630564, 3.697406], [0.721581, 6.969814, 4.366325], [2.148846, 2.704036, 5.616601], [2.173273, 7.524292, 16.387272], [0.721581, 1.283889, 15.79154], [2.172987, 3.656106, 15.06581], [0.721581, 6.088019, 14.322657], [2.173208, -0.176803, 13.692883], [0.721581, 2.228276, 13.025915], [2.17125, 4.646564, 12.302273], [0.721581, 7.07408, 11.626387], [2.173798, 0.775157, 10.958234], [0.721581, 3.1954, 10.287992], [2.172658, 5.62633, 9.571879], [0.721581, 8.024017, 8.890887], [2.178234, 1.74714, 8.259463], [0.721581, 4.198926, 7.554617], [2.172525, 6.563732, 6.794887], [0.721581, 0.315796, 6.188897], [3.625077, 5.171691, 16.991738], [5.075379, 0.849021, 18.209737], [3.623763, 3.18223, 18.853722], [5.075379, 5.661223, 19.410902], [3.624744, -0.671417, 20.126048], [5.075379, 1.735667, 20.904361], [3.623039, 4.19765, 21.511067], [5.075379, 6.632989, 22.176989], [3.621387, 1.175128, 0.398047], [5.075379, 3.595341, 1.036941], [3.620381, 6.05599, 1.64387], [5.075379, 8.436269, 2.410689], [3.587707, 2.147958, 3.184993], [5.075379, 4.639312, 3.679676], [3.60331, 6.933106, 4.361197], [5.075379, 2.751315, 5.651083], [5.075379, 7.524582, 16.382966], [3.623564, 1.284135, 15.792115], [5.075379, 3.655405, 15.065133], [3.624279, 6.087117, 14.320212], [5.075379, -0.17683, 13.690848], [3.623855, 2.227944, 13.025431], [5.075379, 4.645579, 12.302716], [3.623367, 7.074784, 11.624054], [5.075379, 0.773614, 10.958263], [3.622106, 3.202481, 10.291878], [5.075379, 5.631968, 9.576126], [3.624646, 8.025015, 8.866881], [5.075379, 1.752057, 8.27547], [3.62067, 4.197824, 7.548816], [5.075379, 6.530359, 6.786778], [3.615622, 0.316866, 6.151201], [6.525681, 5.171691, 16.991738], [7.979865, 0.85024, 18.213413], [6.526995, 3.18223, 18.853722], [7.979869, 5.65848, 19.406994], [6.526014, -0.671417, 20.126048], [7.981037, 1.738849, 20.9123], [6.527718, 4.19765, 21.511067], [7.975603, 6.622498, 22.154581], [6.529371, 1.175128, 0.398047], [7.96538, 3.584359, 1.065476], [6.530377, 6.05599, 1.64387], [7.991163, 8.460441, 2.414738], [6.563051, 2.147958, 3.184993], [7.979762, 4.630564, 3.697406], [6.547448, 6.933106, 4.361197], [8.001912, 2.704036, 5.616601], [7.977485, 7.524292, 16.387272], [6.527193, 1.284135, 15.792115], [7.977771, 3.656106, 15.06581], [6.526479, 6.087117, 14.320212], [7.977549, -0.176803, 13.692883], [6.526903, 2.227944, 13.025431], [7.979508, 4.646564, 12.302273], [6.527391, 7.074784, 11.624054], [7.97696, 0.775157, 10.958234], [6.528651, 3.202481, 10.291878], [7.9781, 5.62633, 9.571879], [6.526112, 8.025015, 8.866881], [7.972524, 1.74714, 8.259463], [6.530088, 4.197824, 7.548816], [7.978233, 6.563732, 6.794887], [6.535135, 0.316866, 6.151201], [5.075379, 0.845135, 4.373551]]}, "relaxed_by_dft_angstrom": {"symbols": ["Ag", "Ag", "Ag", "Ag", "Ag", "Ag", "Ag", "Ag", "Ag", "Ag", "Ag", "Ag", "Ag", "Ag", "Ag", "Ag", "Ag", "Ag", "Ag", "Ag", "Ag", "Ag", "Ag", "Ag", "Ag", "Ag", "Ag", "Ag", "Ag", "Ag", "Ag", "Ag", "Ag", "Ag", "Ag", "Ag", "Ag", "Ag", "Ag", "Ag", "Ag", "Ag", "Ag", "Ag", "Ag", "Ag", "Ag", "Ag", "Ag", "Ag", "Ag", "Ag", "Ag", "Ag", "Ag", "Ag", "Ag", "Ag", "Ag", "Ag", "Ag", "Ag", "Ag", "Ag", "Ag", "Ag", "Ag", "Ag", "Ag", "Ag", "Ag", "Ag", "Ag", "Ag", "Ag", "Ag", "Ag", "Ag", "Ag", "Ag", "Ag", "Ag", "Ag", "Ag", "Ag", "Ag", "Ag", "Ag", "Ag", "Ag", "Ag", "Ag", "Ag", "Ag", "Ag", "Ag", "N"], "cell": [[8.707596, 0.0, 0.0], [0.0, 8.707596, 0.0], [0.0, -0.87076, 22.539511]], "positions": [[0.721581, 5.175262, 16.995825], [2.170729, 0.850455, 18.218794], [0.721581, 3.190087, 18.84982], [2.170631, 5.664301, 19.403922], [0.721581, -0.678226, 20.128675], [2.170617, 1.73991, 20.908056], [0.721581, 4.184825, 21.535484], [2.176334, 6.621597, 22.15786], [0.721581, 1.176075, 0.399713], [2.18579, 3.584047, 1.068466], [0.721581, 6.062462, 1.656245], [2.15805, 8.463871, 2.41909], [0.721581, 2.140195, 3.182045], [2.17431, 4.631632, 3.707389], [0.721581, 6.965417, 4.363589], [2.152164, 2.698126, 5.611454], [2.172715, 7.526814, 16.402908], [0.721581, 1.294511, 15.803499], [2.172721, 3.65358, 15.07832], [0.721581, 6.091892, 14.329989], [2.171155, -0.175892, 13.702163], [0.721581, 2.227508, 13.028169], [2.169297, 4.645092, 12.310282], [0.721581, 7.071673, 11.630651], [2.174674, 0.772992, 10.959411], [0.721581, 3.194394, 10.283516], [2.172541, 5.622123, 9.573015], [0.721581, 8.023571, 8.89009], [2.177397, 1.749411, 8.256652], [0.721581, 4.206913, 7.534186], [2.172994, 6.561753, 6.791264], [0.721581, 0.313905, 6.177309], [3.626558, 5.176811, 16.993037], [5.075379, 0.852228, 18.210607], [3.622522, 3.185303, 18.842063], [5.075379, 5.665393, 19.408331], [3.6251, -0.677844, 20.115596], [5.075379, 1.735297, 20.899775], [3.62385, 4.195102, 21.506907], [5.075379, 6.631794, 22.172681], [3.621442, 1.173468, 0.393378], [5.075379, 3.588093, 1.04709], [3.619597, 6.053004, 1.647388], [5.075379, 8.424102, 2.385594], [3.580995, 2.143895, 3.186023], [5.075379, 4.642405, 3.697137], [3.604087, 6.944438, 4.359268], [5.075379, 2.754029, 5.650904], [5.075379, 7.53103, 16.388082], [3.622041, 1.288776, 15.796851], [5.075379, 3.650455, 15.076294], [3.62413, 6.09108, 14.325109], [5.075379, -0.173674, 13.692046], [3.622811, 2.230204, 13.024151], [5.075379, 4.645437, 12.310368], [3.622166, 7.073753, 11.62616], [5.075379, 0.773129, 10.954645], [3.622869, 3.204909, 10.286941], [5.075379, 5.631645, 9.576467], [3.623593, 8.023471, 8.862554], [5.075379, 1.753672, 8.269557], [3.619629, 4.204341, 7.53507], [5.075379, 6.53531, 6.783201], [3.610431, 0.317076, 6.157293], [6.5242, 5.176811, 16.993037], [7.980029, 0.850455, 18.218794], [6.528236, 3.185303, 18.842063], [7.980126, 5.664301, 19.403922], [6.525658, -0.677844, 20.115596], [7.980141, 1.73991, 20.908056], [6.526908, 4.195102, 21.506907], [7.974423, 6.621597, 22.15786], [6.529315, 1.173468, 0.393378], [7.964968, 3.584047, 1.068466], [6.531161, 6.053004, 1.647388], [7.992708, 8.463871, 2.41909], [6.569763, 2.143895, 3.186023], [7.976448, 4.631632, 3.707389], [6.546671, 6.944438, 4.359268], [7.998593, 2.698126, 5.611454], [7.978043, 7.526814, 16.402908], [6.528717, 1.288776, 15.796851], [7.978037, 3.65358, 15.07832], [6.526628, 6.09108, 14.325109], [7.979603, -0.175892, 13.702163], [6.527947, 2.230204, 13.024151], [7.981461, 4.645092, 12.310282], [6.528592, 7.073753, 11.62616], [7.976084, 0.772992, 10.959411], [6.527889, 3.204909, 10.286941], [7.978217, 5.622123, 9.573015], [6.527165, 8.023471, 8.862554], [7.973361, 1.749411, 8.256652], [6.531129, 4.204341, 7.53507], [7.977764, 6.561753, 6.791264], [6.540327, 0.317076, 6.157293], [5.075379, 0.80682, 4.364387]]}}, {"cell": "Σ9(221) tilt boundary with one N", "site": "interstitial, with like sites only 2.89 Å apart, 5 neighbours at 2.23–2.28 Å and the next at 2.91", "energy_from_the_grain_eV": -0.365, "k_mesh": [4, 4, 2], "energy_eV": -730356.0157374977, "stress_GPa": [[0.5759, -0.0, -0.0], [-0.0, -0.3981, 0.0739], [-0.0, 0.0739, -0.3602]], "total_site_moment_bohr_magnetons": 0.0, "start_made_by": "relaxation in the learned potential PET-OMat", "start_angstrom": {"symbols": ["Ag", "Ag", "Ag", "Ag", "Ag", "Ag", "Ag", "Ag", "Ag", "Ag", "Ag", "Ag", "Ag", "Ag", "Ag", "Ag", "Ag", "Ag", "Ag", "Ag", "Ag", "Ag", "Ag", "Ag", "Ag", "Ag", "Ag", "Ag", "Ag", "Ag", "Ag", "Ag", "Ag", "Ag", "Ag", "Ag", "Ag", "Ag", "Ag", "Ag", "Ag", "Ag", "Ag", "Ag", "Ag", "Ag", "Ag", "Ag", "Ag", "Ag", "Ag", "Ag", "Ag", "Ag", "Ag", "Ag", "Ag", "Ag", "Ag", "Ag", "Ag", "Ag", "Ag", "Ag", "Ag", "Ag", "Ag", "Ag", "Ag", "Ag", "Ag", "Ag", "Ag", "Ag", "Ag", "Ag", "Ag", "Ag", "Ag", "Ag", "Ag", "Ag", "Ag", "Ag", "Ag", "Ag", "Ag", "Ag", "Ag", "Ag", "Ag", "Ag", "Ag", "Ag", "Ag", "Ag", "N"], "cell": [[8.707596, 0.0, 0.0], [0.0, 8.707596, 0.0], [0.0, -0.87076, 22.539511]], "positions": [[0.721581, 5.17387, 16.986433], [2.170836, 0.869471, 18.205251], [0.721581, 3.202953, 18.862343], [2.172688, 5.680446, 19.398457], [0.721581, -0.648827, 20.125955], [2.172592, 1.758791, 20.903663], [0.721581, 4.222019, 21.523115], [2.17501, 6.647259, 22.150775], [0.721581, 1.20317, 0.395152], [2.170741, 3.618415, 1.043383], [0.721581, 6.081162, 1.657523], [2.156031, 8.487694, 2.406668], [0.721581, 2.159572, 3.17056], [2.178834, 4.639205, 3.702962], [0.721581, 6.955721, 4.363776], [2.1617, 2.681622, 5.58868], [2.173036, 7.52732, 16.392874], [0.721581, 1.28029, 15.783574], [2.172888, 3.653303, 15.065715], [0.721581, 6.08454, 14.320101], [2.172275, -0.187118, 13.692112], [0.721581, 2.221765, 13.027136], [2.171417, 4.634779, 12.300685], [0.721581, 7.056143, 11.620436], [2.170565, 0.762469, 10.964644], [0.721581, 3.178665, 10.284467], [2.174599, 5.600308, 9.566296], [0.721581, 8.006757, 8.89228], [2.177412, 1.731663, 8.261016], [0.721581, 4.162743, 7.544483], [2.165301, 6.530382, 6.805974], [0.721581, 0.298845, 6.196616], [3.625567, 5.173963, 16.987265], [5.075379, 0.86897, 18.205456], [3.623393, 3.20011, 18.856403], [5.075379, 5.681668, 19.404355], [3.624409, -0.6506, 20.118727], [5.075379, 1.761722, 20.901765], [3.625943, 4.221416, 21.511914], [5.075379, 6.660399, 22.169839], [3.619922, 1.205935, 0.389923], [5.075379, 3.62079, 1.043095], [3.621287, 6.075957, 1.643585], [5.075379, 8.511894, 2.381006], [3.613151, 2.174445, 3.160937], [5.075379, 4.636474, 3.711508], [3.564534, 6.945915, 4.357492], [5.075379, 2.678014, 5.602689], [5.075379, 7.528035, 16.392111], [3.623784, 1.281373, 15.786827], [5.075379, 3.652757, 15.06288], [3.623863, 6.082525, 14.322892], [5.075379, -0.186392, 13.695284], [3.622802, 2.219432, 13.027838], [5.075379, 4.635119, 12.300965], [3.62408, 7.056339, 11.629698], [5.075379, 0.761968, 10.971413], [3.622891, 3.185122, 10.293042], [5.075379, 5.601008, 9.565521], [3.62402, 8.003079, 8.901167], [5.075379, 1.738177, 8.279236], [3.620429, 4.161898, 7.530081], [5.075379, 6.500918, 6.8188], [3.580946, 0.322816, 6.222877], [6.52519, 5.173963, 16.987265], [7.979922, 0.869471, 18.205251], [6.527365, 3.20011, 18.856403], [7.97807, 5.680446, 19.398457], [6.526349, -0.6506, 20.118727], [7.978166, 1.758791, 20.903663], [6.524815, 4.221416, 21.511914], [7.975748, 6.647259, 22.150775], [6.530836, 1.205935, 0.389923], [7.980017, 3.618415, 1.043383], [6.529471, 6.075957, 1.643585], [7.994727, 8.487694, 2.406668], [6.537607, 2.174445, 3.160937], [7.971924, 4.639205, 3.702962], [6.586224, 6.945915, 4.357492], [7.989058, 2.681622, 5.58868], [7.977722, 7.52732, 16.392874], [6.526974, 1.281373, 15.786827], [7.97787, 3.653303, 15.065715], [6.526895, 6.082525, 14.322892], [7.978483, -0.187118, 13.692112], [6.527956, 2.219432, 13.027838], [7.979341, 4.634779, 12.300685], [6.526678, 7.056339, 11.629698], [7.980193, 0.762469, 10.964644], [6.527867, 3.185122, 10.293042], [7.976159, 5.600308, 9.566296], [6.526738, 8.003079, 8.901167], [7.973345, 1.731663, 8.261016], [6.530329, 4.161898, 7.530081], [7.985457, 6.530382, 6.805974], [6.569812, 0.322816, 6.222877], [5.075379, -0.13168, 4.60431]]}, "relaxed_by_dft_angstrom": {"symbols": ["Ag", "Ag", "Ag", "Ag", "Ag", "Ag", "Ag", "Ag", "Ag", "Ag", "Ag", "Ag", "Ag", "Ag", "Ag", "Ag", "Ag", "Ag", "Ag", "Ag", "Ag", "Ag", "Ag", "Ag", "Ag", "Ag", "Ag", "Ag", "Ag", "Ag", "Ag", "Ag", "Ag", "Ag", "Ag", "Ag", "Ag", "Ag", "Ag", "Ag", "Ag", "Ag", "Ag", "Ag", "Ag", "Ag", "Ag", "Ag", "Ag", "Ag", "Ag", "Ag", "Ag", "Ag", "Ag", "Ag", "Ag", "Ag", "Ag", "Ag", "Ag", "Ag", "Ag", "Ag", "Ag", "Ag", "Ag", "Ag", "Ag", "Ag", "Ag", "Ag", "Ag", "Ag", "Ag", "Ag", "Ag", "Ag", "Ag", "Ag", "Ag", "Ag", "Ag", "Ag", "Ag", "Ag", "Ag", "Ag", "Ag", "Ag", "Ag", "Ag", "Ag", "Ag", "Ag", "Ag", "N"], "cell": [[8.707596, 0.0, 0.0], [0.0, 8.707596, 0.0], [0.0, -0.87076, 22.539511]], "positions": [[0.721581, 5.177393, 16.986718], [2.170392, 0.871924, 18.209382], [0.721581, 3.207482, 18.851297], [2.170776, 5.686105, 19.394899], [0.721581, -0.655517, 20.119221], [2.172609, 1.762091, 20.898997], [0.721581, 4.217752, 21.520229], [2.173407, 6.640937, 22.154558], [0.721581, 1.200068, 0.385652], [2.173004, 3.614632, 1.051852], [0.721581, 6.069127, 1.664273], [2.151428, 8.489723, 2.405036], [0.721581, 2.158076, 3.166475], [2.189519, 4.636286, 3.719774], [0.721581, 6.954044, 4.361005], [2.163212, 2.671354, 5.585164], [2.173448, 7.528982, 16.411023], [0.721581, 1.289202, 15.790654], [2.173659, 3.649491, 15.077111], [0.721581, 6.087835, 14.326042], [2.171199, -0.186706, 13.700079], [0.721581, 2.223787, 13.027884], [2.170708, 4.632354, 12.307006], [0.721581, 7.052753, 11.621092], [2.171033, 0.761096, 10.967268], [0.721581, 3.179235, 10.282347], [2.173874, 5.597126, 9.564376], [0.721581, 8.007025, 8.886784], [2.174882, 1.735965, 8.262442], [0.721581, 4.168025, 7.528255], [2.165922, 6.525251, 6.798965], [0.721581, 0.295248, 6.185924], [3.62599, 5.17516, 16.988058], [5.075379, 0.869939, 18.209001], [3.622396, 3.202896, 18.847928], [5.075379, 5.684094, 19.403423], [3.624271, -0.658093, 20.108557], [5.075379, 1.76118, 20.896774], [3.625541, 4.218977, 21.512504], [5.075379, 6.6578, 22.166877], [3.617527, 1.203091, 0.379567], [5.075379, 3.616097, 1.05365], [3.622637, 6.076677, 1.652406], [5.075379, 8.505135, 2.351564], [3.613283, 2.158838, 3.164591], [5.075379, 4.642783, 3.731093], [3.562904, 6.961297, 4.357372], [5.075379, 2.662555, 5.59884], [5.075379, 7.529711, 16.403625], [3.623442, 1.284338, 15.79203], [5.075379, 3.649904, 15.070415], [3.621788, 6.085499, 14.328991], [5.075379, -0.185492, 13.700953], [3.622392, 2.222082, 13.027403], [5.075379, 4.635674, 12.307598], [3.62371, 7.054643, 11.63038], [5.075379, 0.761148, 10.972685], [3.624692, 3.187665, 10.286846], [5.075379, 5.599955, 9.562956], [3.623084, 8.000616, 8.896318], [5.075379, 1.737282, 8.273695], [3.621354, 4.16691, 7.511677], [5.075379, 6.501421, 6.808198], [3.572063, 0.317768, 6.234889], [6.524768, 5.17516, 16.988058], [7.980366, 0.871924, 18.209382], [6.528362, 3.202896, 18.847928], [7.979982, 5.686105, 19.394899], [6.526487, -0.658093, 20.108557], [7.978149, 1.762091, 20.898997], [6.525217, 4.218977, 21.512504], [7.977351, 6.640937, 22.154558], [6.533231, 1.203091, 0.379567], [7.977754, 3.614632, 1.051852], [6.528121, 6.076677, 1.652406], [7.99933, 8.489723, 2.405036], [6.537475, 2.158838, 3.164591], [7.961238, 4.636286, 3.719774], [6.587854, 6.961297, 4.357372], [7.987546, 2.671354, 5.585164], [7.97731, 7.528982, 16.411023], [6.527315, 1.284338, 15.79203], [7.977099, 3.649491, 15.077111], [6.52897, 6.085499, 14.328991], [7.979559, -0.186706, 13.700079], [6.528366, 2.222082, 13.027403], [7.98005, 4.632354, 12.307006], [6.527048, 7.054643, 11.63038], [7.979725, 0.761096, 10.967268], [6.526066, 3.187665, 10.286846], [7.976883, 5.597126, 9.564376], [6.527674, 8.000616, 8.896318], [7.975876, 1.735965, 8.262442], [6.529404, 4.16691, 7.511677], [7.984836, 6.525251, 6.798965], [6.578695, 0.317768, 6.234889], [5.075379, -0.059979, 4.573735]]}}, {"cell": "Σ9(221) tilt boundary with one N", "site": "interstitial, with like sites only 2.89 Å apart, 5 neighbours at 2.18–2.29 Å and the next at 2.99", "energy_from_the_grain_eV": -0.191, "k_mesh": [4, 4, 2], "energy_eV": -730355.8429912516, "stress_GPa": [[0.558, -0.0, -0.0], [-0.0, -0.5815, -0.0937], [-0.0, -0.0937, -0.2706]], "total_site_moment_bohr_magnetons": 0.0, "start_made_by": "relaxation in the learned potential PET-OMat", "start_angstrom": {"symbols": ["Ag", "Ag", "Ag", "Ag", "Ag", "Ag", "Ag", "Ag", "Ag", "Ag", "Ag", "Ag", "Ag", "Ag", "Ag", "Ag", "Ag", "Ag", "Ag", "Ag", "Ag", "Ag", "Ag", "Ag", "Ag", "Ag", "Ag", "Ag", "Ag", "Ag", "Ag", "Ag", "Ag", "Ag", "Ag", "Ag", "Ag", "Ag", "Ag", "Ag", "Ag", "Ag", "Ag", "Ag", "Ag", "Ag", "Ag", "Ag", "Ag", "Ag", "Ag", "Ag", "Ag", "Ag", "Ag", "Ag", "Ag", "Ag", "Ag", "Ag", "Ag", "Ag", "Ag", "Ag", "Ag", "Ag", "Ag", "Ag", "Ag", "Ag", "Ag", "Ag", "Ag", "Ag", "Ag", "Ag", "Ag", "Ag", "Ag", "Ag", "Ag", "Ag", "Ag", "Ag", "Ag", "Ag", "Ag", "Ag", "Ag", "Ag", "Ag", "Ag", "Ag", "Ag", "Ag", "Ag", "N"], "cell": [[8.707596, 0.0, 0.0], [0.0, 8.707596, 0.0], [0.0, -0.87076, 22.539511]], "positions": [[0.742468, 5.180402, 17.004148], [2.168987, 0.895093, 18.197546], [0.735294, 3.225715, 18.908787], [2.168987, 5.711928, 19.41774], [0.716183, -0.611332, 20.134506], [2.168987, 1.769939, 20.933445], [0.712723, 4.246324, 21.541435], [2.168987, 6.673522, 22.161851], [0.715893, 1.216093, 0.421734], [2.168987, 3.643882, 1.059358], [0.717703, 6.101807, 1.668407], [2.168987, 8.505413, 2.443026], [0.718936, 2.173667, 3.173658], [2.168987, 4.64883, 3.72718], [0.718067, 6.987035, 4.362005], [2.168987, 2.650705, 5.586718], [2.168987, 7.531378, 16.389932], [0.735557, 1.239567, 15.751336], [2.168987, 3.636555, 15.054221], [0.718968, 6.056384, 14.322281], [2.168987, -0.220814, 13.663537], [0.715755, 2.200299, 13.012089], [2.168987, 4.614232, 12.294019], [0.719056, 7.027024, 11.606489], [2.168987, 0.746038, 10.950744], [0.717073, 3.173594, 10.279558], [2.168987, 5.582579, 9.549142], [0.718676, 7.991102, 8.880751], [2.168987, 1.732878, 8.259302], [0.717963, 4.163189, 7.508399], [2.168987, 6.532947, 6.780445], [0.71767, 0.299051, 6.196148], [3.595506, 5.180402, 17.004148], [5.056202, 0.89403, 18.204596], [3.60268, 3.225715, 18.908787], [5.060398, 5.726224, 19.417867], [3.621791, -0.611332, 20.134506], [5.073659, 1.779075, 20.925785], [3.625251, 4.246324, 21.541435], [5.07306, 6.670875, 22.169051], [3.622081, 1.216093, 0.421734], [5.071593, 3.639407, 1.066217], [3.62027, 6.101807, 1.668407], [5.071061, 8.505219, 2.444563], [3.619038, 2.173667, 3.173658], [5.071999, 4.650514, 3.728305], [3.619907, 6.987035, 4.362005], [5.071512, 2.651487, 5.585363], [5.052212, 7.521621, 16.403776], [3.602417, 1.239567, 15.751336], [5.043339, 3.627642, 15.080088], [3.619006, 6.056384, 14.322281], [5.064207, -0.230747, 13.656299], [3.622218, 2.200299, 13.012089], [5.069477, 4.60952, 12.314429], [3.618918, 7.027024, 11.606489], [5.068662, 0.739521, 10.942325], [3.620901, 3.173594, 10.279558], [5.070597, 5.581689, 9.54792], [3.619298, 7.991102, 8.880751], [5.071603, 1.735192, 8.258628], [3.620011, 4.163189, 7.508399], [5.072351, 6.533299, 6.778903], [3.620304, 0.299051, 6.196148], [6.522785, 5.259584, 17.007037], [7.989367, 0.89403, 18.204596], [6.522785, 3.23428, 18.908838], [7.985172, 5.726224, 19.417867], [6.522785, -0.61437, 20.132341], [7.971911, 1.779075, 20.925785], [6.522785, 4.239643, 21.525493], [7.97251, 6.670875, 22.169051], [6.522785, 1.213924, 0.419693], [7.973977, 3.639407, 1.066217], [6.522785, 6.097582, 1.664244], [7.974508, 8.505219, 2.444563], [6.522785, 2.172916, 3.173529], [7.973571, 4.650514, 3.728305], [6.522785, 6.988518, 4.359466], [7.974058, 2.651487, 5.585363], [7.993358, 7.521621, 16.403776], [6.522785, 1.141412, 15.697487], [8.002231, 3.627642, 15.080088], [6.522785, 6.07809, 14.314421], [7.981363, -0.230747, 13.656299], [6.522785, 2.18852, 12.989514], [7.976093, 4.60952, 12.314429], [6.522785, 7.020047, 11.599054], [7.976908, 0.739521, 10.942325], [6.522785, 3.177456, 10.279832], [7.974973, 5.581689, 9.54792], [6.522785, 7.992728, 8.880042], [7.973967, 1.735192, 8.258628], [6.522785, 4.163231, 7.509267], [7.973219, 6.533299, 6.778903], [6.522785, 0.299782, 6.196375], [6.522785, 3.06116, 16.697805]]}, "relaxed_by_dft_angstrom": {"symbols": ["Ag", "Ag", "Ag", "Ag", "Ag", "Ag", "Ag", "Ag", "Ag", "Ag", "Ag", "Ag", "Ag", "Ag", "Ag", "Ag", "Ag", "Ag", "Ag", "Ag", "Ag", "Ag", "Ag", "Ag", "Ag", "Ag", "Ag", "Ag", "Ag", "Ag", "Ag", "Ag", "Ag", "Ag", "Ag", "Ag", "Ag", "Ag", "Ag", "Ag", "Ag", "Ag", "Ag", "Ag", "Ag", "Ag", "Ag", "Ag", "Ag", "Ag", "Ag", "Ag", "Ag", "Ag", "Ag", "Ag", "Ag", "Ag", "Ag", "Ag", "Ag", "Ag", "Ag", "Ag", "Ag", "Ag", "Ag", "Ag", "Ag", "Ag", "Ag", "Ag", "Ag", "Ag", "Ag", "Ag", "Ag", "Ag", "Ag", "Ag", "Ag", "Ag", "Ag", "Ag", "Ag", "Ag", "Ag", "Ag", "Ag", "Ag", "Ag", "Ag", "Ag", "Ag", "Ag", "Ag", "N"], "cell": [[8.707596, 0.0, 0.0], [0.0, 8.707596, 0.0], [0.0, -0.87076, 22.539511]], "positions": [[0.743891, 5.178522, 17.004634], [2.168987, 0.896427, 18.1981], [0.735079, 3.227541, 18.897217], [2.168987, 5.72269, 19.414455], [0.714305, -0.613241, 20.12218], [2.168987, 1.771643, 20.926275], [0.712467, 4.249082, 21.535174], [2.168987, 6.677086, 22.163774], [0.716594, 1.215452, 0.41874], [2.168987, 3.645827, 1.060132], [0.719577, 6.100784, 1.670916], [2.168987, 8.507627, 2.448984], [0.719341, 2.166234, 3.175292], [2.168987, 4.644295, 3.737657], [0.718878, 6.981747, 4.356978], [2.168987, 2.644195, 5.584859], [2.168987, 7.530177, 16.396687], [0.735977, 1.240296, 15.756268], [2.168987, 3.629997, 15.065916], [0.718376, 6.056819, 14.323721], [2.168987, -0.220964, 13.663455], [0.714362, 2.203092, 13.012163], [2.168987, 4.612634, 12.293598], [0.719048, 7.028999, 11.603573], [2.168987, 0.754257, 10.946356], [0.715998, 3.179171, 10.269466], [2.168987, 5.58447, 9.545748], [0.720583, 7.991425, 8.873495], [2.168987, 1.730318, 8.251494], [0.718434, 4.168656, 7.493982], [2.168987, 6.527753, 6.773114], [0.716587, 0.294823, 6.179344], [3.594083, 5.178522, 17.004634], [5.061146, 0.902225, 18.202655], [3.602895, 3.227541, 18.897217], [5.057989, 5.729145, 19.41999], [3.623669, -0.613241, 20.12218], [5.071806, 1.777969, 20.924877], [3.625507, 4.249082, 21.535174], [5.072825, 6.673947, 22.175571], [3.62138, 1.215452, 0.41874], [5.069773, 3.639559, 1.072891], [3.618397, 6.100784, 1.670916], [5.07016, 8.510517, 2.453144], [3.618633, 2.166234, 3.175292], [5.071991, 4.648105, 3.740572], [3.619096, 6.981747, 4.356978], [5.071255, 2.647721, 5.584326], [5.050034, 7.51921, 16.422649], [3.601997, 1.240296, 15.756268], [5.036897, 3.627689, 15.083127], [3.619598, 6.056819, 14.323721], [5.063802, -0.230592, 13.661331], [3.623612, 2.203092, 13.012163], [5.070145, 4.610339, 12.320062], [3.618926, 7.028999, 11.603573], [5.069744, 0.742627, 10.942509], [3.621976, 3.179171, 10.269466], [5.070359, 5.582993, 9.545826], [3.61739, 7.991425, 8.873495], [5.070565, 1.731751, 8.253659], [3.61954, 4.168656, 7.493982], [5.072885, 6.528983, 6.773356], [3.621387, 0.294823, 6.179344], [6.522785, 5.263353, 17.017905], [7.984424, 0.902225, 18.202655], [6.522785, 3.239599, 18.93478], [7.987581, 5.729145, 19.41999], [6.522785, -0.619797, 20.124869], [7.973764, 1.777969, 20.924877], [6.522785, 4.243587, 21.534265], [7.972745, 6.673947, 22.175571], [6.522785, 1.215467, 0.419491], [7.975797, 3.639559, 1.072891], [6.522785, 6.097812, 1.671478], [7.97541, 8.510517, 2.453144], [6.522785, 2.165319, 3.176666], [7.973579, 4.648105, 3.740572], [6.522785, 6.98559, 4.357177], [7.974315, 2.647721, 5.584326], [7.995536, 7.51921, 16.422649], [6.522785, 1.126921, 15.690544], [8.008673, 3.627689, 15.083127], [6.522785, 6.075633, 14.327068], [7.981767, -0.230592, 13.661331], [6.522785, 2.196544, 12.991421], [7.975424, 4.610339, 12.320062], [6.522785, 7.020028, 11.603067], [7.975826, 0.742627, 10.942509], [6.522785, 3.181099, 10.275595], [7.975211, 5.582993, 9.545826], [6.522785, 7.991395, 8.875436], [7.975005, 1.731751, 8.253659], [6.522785, 4.166905, 7.497355], [7.972684, 6.528983, 6.773356], [6.522785, 0.296573, 6.186202], [6.522785, 3.050946, 16.721037]]}}, {"cell": "Σ9(221) tilt boundary with one N", "site": "in place of one Ag, 1.0 Å from site 1, with like sites only 2.90 Å apart, 5 neighbours at 2.26–2.30 Å and the next at 3.09", "energy_from_the_grain_eV": -0.013, "k_mesh": [4, 4, 2], "energy_eV": -722751.691485735, "stress_GPa": [[1.1667, -0.0, -0.0], [-0.0, 0.5353, -0.2706], [-0.0, -0.2706, 0.6812]], "total_site_moment_bohr_magnetons": 0.0, "start_made_by": "relaxation in the learned potential PET-OMat", "start_angstrom": {"symbols": ["Ag", "Ag", "Ag", "Ag", "Ag", "Ag", "Ag", "Ag", "Ag", "Ag", "Ag", "Ag", "Ag", "Ag", "Ag", "N", "Ag", "Ag", "Ag", "Ag", "Ag", "Ag", "Ag", "Ag", "Ag", "Ag", "Ag", "Ag", "Ag", "Ag", "Ag", "Ag", "Ag", "Ag", "Ag", "Ag", "Ag", "Ag", "Ag", "Ag", "Ag", "Ag", "Ag", "Ag", "Ag", "Ag", "Ag", "Ag", "Ag", "Ag", "Ag", "Ag", "Ag", "Ag", "Ag", "Ag", "Ag", "Ag", "Ag", "Ag", "Ag", "Ag", "Ag", "Ag", "Ag", "Ag", "Ag", "Ag", "Ag", "Ag", "Ag", "Ag", "Ag", "Ag", "Ag", "Ag", "Ag", "Ag", "Ag", "Ag", "Ag", "Ag", "Ag", "Ag", "Ag", "Ag", "Ag", "Ag", "Ag", "Ag", "Ag", "Ag", "Ag", "Ag", "Ag", "Ag"], "cell": [[8.707596, 0.0, 0.0], [0.0, 8.707596, 0.0], [0.0, -0.87076, 22.539511]], "positions": [[0.725108, 5.177148, 16.996577], [2.173317, 0.829, 18.231402], [0.723319, 3.167753, 18.877541], [2.173317, 5.634606, 19.432698], [0.724409, -0.692293, 20.165066], [2.173317, 1.705187, 20.957134], [0.727993, 4.15652, 21.553326], [2.173317, 6.599771, 22.197711], [0.723544, 1.135619, 0.470398], [2.173317, 3.568177, 1.161213], [0.740047, 6.011066, 1.676165], [2.173317, 8.393546, 2.499591], [0.719006, 2.092493, 3.25162], [2.173317, 4.161887, 4.990769], [0.766323, 6.749663, 4.389413], [2.173317, 1.91857, 4.951608], [2.173317, 7.541098, 16.361348], [0.72392, 1.317092, 15.795767], [2.173317, 3.688456, 15.037506], [0.724928, 6.120427, 14.298574], [2.173317, -0.122186, 13.667776], [0.725158, 2.280213, 12.986049], [2.173317, 4.697273, 12.254123], [0.723584, 7.14993, 11.600027], [2.173317, 0.859208, 10.889764], [0.731433, 3.262532, 10.207789], [2.173317, 5.722799, 9.54905], [0.731438, 8.149655, 8.821776], [2.173317, 1.862623, 8.061409], [0.721577, 4.292078, 7.497014], [2.173317, 6.664743, 6.813268], [0.74389, 0.413958, 5.934952], [3.621527, 5.177148, 16.996577], [5.072134, 0.82254, 18.223877], [3.623315, 3.167753, 18.877541], [5.074002, 5.631899, 19.422676], [3.622226, -0.692293, 20.165066], [5.082974, 1.695815, 20.92689], [3.618642, 4.15652, 21.553326], [5.073244, 6.589277, 22.178863], [3.623091, 1.135619, 0.470398], [5.063386, 3.527332, 1.05935], [3.606588, 6.011066, 1.676165], [5.060872, 8.395072, 2.50854], [3.627629, 2.092493, 3.25162], [5.069423, 4.574029, 3.633019], [3.580312, 6.749663, 4.389413], [5.089245, 2.780418, 5.623785], [5.074161, 7.536533, 16.358107], [3.622715, 1.317092, 15.795767], [5.073068, 3.689222, 15.043168], [3.621707, 6.120427, 14.298574], [5.075267, -0.124779, 13.681069], [3.621477, 2.280213, 12.986049], [5.067783, 4.695349, 12.262428], [3.623051, 7.14993, 11.600027], [5.076803, 0.84704, 10.934252], [3.615202, 3.262532, 10.207789], [5.072595, 5.713287, 9.55198], [3.615197, 8.149655, 8.821776], [5.073863, 1.813559, 8.212965], [3.625058, 4.292078, 7.497014], [5.062956, 6.70133, 6.805604], [3.602745, 0.413958, 5.934952], [6.527115, 5.184481, 16.99269], [7.982097, 0.82254, 18.223877], [6.527115, 3.165638, 18.848164], [7.980229, 5.631899, 19.422676], [6.527115, -0.701408, 20.151473], [7.971257, 1.695815, 20.92689], [6.527115, 4.151137, 21.531018], [7.980987, 6.589277, 22.178863], [6.527115, 1.106666, 0.461629], [7.990845, 3.527332, 1.05935], [6.527115, 6.030368, 1.649435], [7.993358, 8.395072, 2.50854], [6.527115, 2.076695, 3.212282], [7.984808, 4.574029, 3.633019], [6.527115, 6.876343, 4.393345], [7.964986, 2.780418, 5.623785], [7.98007, 7.536533, 16.358107], [6.527115, 1.318412, 15.801183], [7.981163, 3.689222, 15.043168], [6.527115, 6.114073, 14.298682], [7.978964, -0.124779, 13.681069], [6.527115, 2.281971, 13.005168], [7.986448, 4.695349, 12.262428], [6.527115, 7.136821, 11.615832], [7.977428, 0.84704, 10.934252], [6.527115, 3.267442, 10.251453], [7.981635, 5.713287, 9.55198], [6.527115, 8.1128, 8.870083], [7.980368, 1.813559, 8.212965], [6.527115, 4.307794, 7.516087], [7.991275, 6.70133, 6.805604], [6.527115, 0.380567, 6.084672]]}, "relaxed_by_dft_angstrom": {"symbols": ["Ag", "Ag", "Ag", "Ag", "Ag", "Ag", "Ag", "Ag", "Ag", "Ag", "Ag", "Ag", "Ag", "Ag", "Ag", "N", "Ag", "Ag", "Ag", "Ag", "Ag", "Ag", "Ag", "Ag", "Ag", "Ag", "Ag", "Ag", "Ag", "Ag", "Ag", "Ag", "Ag", "Ag", "Ag", "Ag", "Ag", "Ag", "Ag", "Ag", "Ag", "Ag", "Ag", "Ag", "Ag", "Ag", "Ag", "Ag", "Ag", "Ag", "Ag", "Ag", "Ag", "Ag", "Ag", "Ag", "Ag", "Ag", "Ag", "Ag", "Ag", "Ag", "Ag", "Ag", "Ag", "Ag", "Ag", "Ag", "Ag", "Ag", "Ag", "Ag", "Ag", "Ag", "Ag", "Ag", "Ag", "Ag", "Ag", "Ag", "Ag", "Ag", "Ag", "Ag", "Ag", "Ag", "Ag", "Ag", "Ag", "Ag", "Ag", "Ag", "Ag", "Ag", "Ag", "Ag"], "cell": [[8.707596, 0.0, 0.0], [0.0, 8.707596, 0.0], [0.0, -0.87076, 22.539511]], "positions": [[0.726053, 5.185898, 16.997641], [2.173317, 0.830562, 18.23556], [0.722619, 3.169988, 18.863615], [2.173317, 5.641773, 19.431249], [0.723033, -0.698138, 20.157446], [2.173317, 1.705331, 20.953699], [0.728287, 4.154504, 21.548266], [2.173317, 6.597401, 22.201511], [0.725381, 1.132749, 0.465429], [2.173317, 3.56743, 1.164122], [0.742351, 6.005463, 1.68348], [2.173317, 8.395623, 2.508127], [0.71189, 2.09454, 3.238932], [2.173317, 4.175275, 4.972017], [0.766313, 6.750342, 4.385909], [2.173317, 1.904598, 4.956195], [2.173317, 7.550249, 16.36684], [0.723465, 1.328105, 15.803471], [2.173317, 3.684581, 15.049025], [0.726442, 6.12552, 14.300327], [2.173317, -0.118751, 13.668777], [0.723573, 2.28306, 12.985184], [2.173317, 4.695372, 12.258236], [0.722638, 7.147976, 11.597697], [2.173317, 0.861706, 10.884423], [0.732638, 3.262226, 10.200294], [2.173317, 5.7202, 9.542931], [0.731398, 8.152423, 8.816345], [2.173317, 1.865969, 8.045734], [0.72247, 4.286641, 7.479079], [2.173317, 6.660273, 6.813368], [0.737078, 0.397994, 5.939859], [3.620582, 5.185898, 16.997641], [5.072628, 0.822698, 18.230418], [3.624016, 3.169988, 18.863615], [5.07408, 5.635075, 19.424191], [3.623602, -0.698138, 20.157446], [5.083487, 1.695433, 20.924376], [3.618348, 4.154504, 21.548266], [5.072902, 6.589582, 22.18534], [3.621254, 1.132749, 0.465429], [5.061558, 3.528132, 1.065545], [3.604283, 6.005463, 1.68348], [5.058651, 8.398459, 2.515571], [3.634744, 2.09454, 3.238932], [5.071558, 4.574889, 3.644579], [3.580322, 6.750342, 4.385909], [5.083344, 2.769267, 5.618394], [5.072489, 7.543157, 16.368203], [3.62317, 1.328105, 15.803471], [5.073001, 3.690294, 15.058055], [3.620193, 6.12552, 14.300327], [5.076257, -0.121675, 13.690105], [3.623062, 2.28306, 12.985184], [5.068391, 4.693136, 12.269724], [3.623996, 7.147976, 11.597697], [5.077895, 0.845373, 10.934789], [3.613997, 3.262226, 10.200294], [5.072534, 5.705814, 9.548685], [3.615237, 8.152423, 8.816345], [5.073802, 1.814774, 8.212267], [3.624165, 4.286641, 7.479079], [5.061306, 6.696585, 6.804611], [3.609556, 0.397994, 5.939859], [6.527115, 5.195844, 16.999069], [7.981603, 0.822698, 18.230418], [6.527115, 3.167986, 18.832112], [7.98015, 5.635075, 19.424191], [6.527115, -0.710004, 20.143772], [7.970744, 1.695433, 20.924376], [6.527115, 4.145525, 21.531035], [7.981329, 6.589582, 22.18534], [6.527115, 1.108486, 0.455619], [7.992672, 3.528132, 1.065545], [6.527115, 6.033926, 1.653142], [7.995579, 8.398459, 2.515571], [6.527115, 2.069933, 3.214648], [7.982672, 4.574889, 3.644579], [6.527115, 6.877234, 4.396408], [7.970887, 2.769267, 5.618394], [7.981742, 7.543157, 16.368203], [6.527115, 1.331222, 15.813451], [7.98123, 3.690294, 15.058055], [6.527115, 6.116076, 14.306602], [7.977974, -0.121675, 13.690105], [6.527115, 2.282803, 13.011053], [7.98584, 4.693136, 12.269724], [6.527115, 7.134001, 11.621199], [7.976335, 0.845373, 10.934789], [6.527115, 3.268055, 10.246622], [7.981696, 5.705814, 9.548685], [6.527115, 8.109865, 8.869399], [7.980428, 1.814774, 8.212267], [6.527115, 4.311772, 7.490799], [7.992925, 6.696585, 6.804611], [6.527115, 0.377225, 6.084424]]}}, {"cell": "clean Σ5(100) twist boundary", "dft_version": "0.2.0", "k_mesh": [4, 4, 2], "energy_eV": -760389.0121489483, "stress_GPa": [[1.06, -0.0286, 0.0035], [-0.0286, 1.1029, 0.0017], [0.0035, 0.0017, 0.3469]], "total_site_moment_bohr_magnetons": 0.0, "start_made_by": "relaxation in the learned potential PET-OMat", "start_angstrom": {"symbols": ["Ag", "Ag", "Ag", "Ag", "Ag", "Ag", "Ag", "Ag", "Ag", "Ag", "Ag", "Ag", "Ag", "Ag", "Ag", "Ag", "Ag", "Ag", "Ag", "Ag", "Ag", "Ag", "Ag", "Ag", "Ag", "Ag", "Ag", "Ag", "Ag", "Ag", "Ag", "Ag", "Ag", "Ag", "Ag", "Ag", "Ag", "Ag", "Ag", "Ag", "Ag", "Ag", "Ag", "Ag", "Ag", "Ag", "Ag", "Ag", "Ag", "Ag", "Ag", "Ag", "Ag", "Ag", "Ag", "Ag", "Ag", "Ag", "Ag", "Ag", "Ag", "Ag", "Ag", "Ag", "Ag", "Ag", "Ag", "Ag", "Ag", "Ag", "Ag", "Ag", "Ag", "Ag", "Ag", "Ag", "Ag", "Ag", "Ag", "Ag", "Ag", "Ag", "Ag", "Ag", "Ag", "Ag", "Ag", "Ag", "Ag", "Ag", "Ag", "Ag", "Ag", "Ag", "Ag", "Ag", "Ag", "Ag", "Ag", "Ag"], "cell": [[8.707596, -2.902532, 0.0], [2.902532, 8.707596, 0.0], [2.322026, 1.161013, 21.199068]], "positions": [[11.021211, 4.079211, 16.88076], [5.206446, 4.1582, 17.155065], [5.296016, 6.994522, 17.153913], [2.237293, 1.16633, 17.154943], [11.03289, 1.100667, 17.155405], [12.455213, 5.500447, 19.139728], [6.668747, 5.534104, 19.210138], [9.589259, 2.657854, 19.149111], [3.795747, 2.606174, 19.139265], [3.732892, 5.552141, 19.139755], [-0.008127, 0.016319, 0.010571], [8.709951, 0.014754, 0.010355], [8.705249, 2.922838, 0.026208], [5.210651, 4.075877, 21.194002], [2.883923, 5.822948, 0.010787], [1.460686, 1.498269, 2.080482], [10.183007, 1.446574, 2.080454], [10.120153, 4.392542, 2.080945], [4.32664, 4.340861, 2.071099], [7.247153, 1.464612, 2.010072], [2.894688, 2.919504, 4.33945], [2.883009, 5.898048, 4.064805], [11.678606, 5.832385, 4.065267], [8.619883, 0.004194, 4.066297], [8.709453, 2.840515, 4.065145], [4.288993, 7.327638, 14.664679], [9.570921, -0.274099, 14.938984], [9.044216, 3.734495, 14.664339], [11.366513, 2.102775, 14.664801], [4.868726, 3.152712, 14.665831], [9.279566, 1.719918, 12.680479], [2.859581, 2.92118, 12.670633], [11.018485, 4.080808, 12.609606], [4.670999, 5.236505, 12.680016], [12.765568, 6.440314, 12.679989], [11.311748, 2.048092, 10.610105], [4.931215, 3.218429, 10.609889], [4.352328, 7.274881, 10.625742], [9.563571, -0.276166, 10.594468], [8.984685, 3.780286, 10.610321], [4.636334, 5.278797, 8.539731], [1.150331, 0.558401, 8.540221], [9.2449, 1.762211, 8.540194], [2.897414, 2.917907, 8.610604], [11.056318, 4.077535, 8.549577], [9.626907, -0.328923, 6.555531], [9.047174, 3.846004, 6.554378], [2.549387, 4.89594, 6.555409], [4.871683, 3.26422, 6.555871], [4.344979, 7.272814, 6.281226], [5.216147, 1.176679, 16.88076], [11.01151, 7.060732, 17.155065], [8.198548, 1.189458, 17.153913], [8.042357, 4.068862, 17.154943], [8.130358, 6.905731, 17.155405], [6.650149, 2.597915, 19.139728], [9.571279, -0.27096, 19.210138], [6.686728, 8.462918, 19.149111], [9.600811, 5.508705, 19.139265], [6.635424, -0.252923, 19.139755], [5.796937, 2.918851, 0.010571], [5.807419, 5.819818, 0.010355], [2.900185, 0.020306, 0.026208], [11.015715, 6.978409, 21.194002], [5.786455, 0.017884, 0.010787], [7.26575, 4.400801, 2.080482], [7.280476, 7.251638, 2.080454], [4.315089, 1.49001, 2.080945], [7.229172, -1.464203, 2.071099], [4.344621, 7.269675, 2.010072], [8.699752, 5.822036, 4.33945], [5.785541, 0.092984, 4.064805], [5.873543, 2.929853, 4.065267], [5.717351, 5.809258, 4.066297], [2.904389, -0.062016, 4.065145], [7.191525, 1.522574, 14.664679], [6.668389, 5.530965, 14.938984], [3.239152, 0.831964, 14.664339], [8.463981, 7.907839, 14.664801], [10.673789, 6.055243, 14.665831], [6.377034, 7.524982, 12.680479], [8.664645, 5.823712, 12.670633], [5.213421, 1.178276, 12.609606], [7.573531, -0.568559, 12.680016], [6.960504, 3.537782, 12.679989], [5.506684, -0.85444, 10.610105], [10.736278, 6.120961, 10.609889], [7.25486, 1.469817, 10.625742], [6.661039, 5.528898, 10.594468], [3.179621, 0.877754, 10.610321], [7.538866, -0.526266, 8.539731], [6.955395, 3.460933, 8.540221], [6.342368, 7.567275, 8.540194], [8.702478, 5.820439, 8.610604], [5.251254, 1.175003, 8.549577], [6.724375, 5.476141, 6.555531], [3.24211, 0.943472, 6.554378], [5.451919, -0.909124, 6.555409], [10.676747, 6.166752, 6.555871], [7.247511, 1.46775, 6.281226]]}, "relaxed_by_dft_angstrom": {"symbols": ["Ag", "Ag", "Ag", "Ag", "Ag", "Ag", "Ag", "Ag", "Ag", "Ag", "Ag", "Ag", "Ag", "Ag", "Ag", "Ag", "Ag", "Ag", "Ag", "Ag", "Ag", "Ag", "Ag", "Ag", "Ag", "Ag", "Ag", "Ag", "Ag", "Ag", "Ag", "Ag", "Ag", "Ag", "Ag", "Ag", "Ag", "Ag", "Ag", "Ag", "Ag", "Ag", "Ag", "Ag", "Ag", "Ag", "Ag", "Ag", "Ag", "Ag", "Ag", "Ag", "Ag", "Ag", "Ag", "Ag", "Ag", "Ag", "Ag", "Ag", "Ag", "Ag", "Ag", "Ag", "Ag", "Ag", "Ag", "Ag", "Ag", "Ag", "Ag", "Ag", "Ag", "Ag", "Ag", "Ag", "Ag", "Ag", "Ag", "Ag", "Ag", "Ag", "Ag", "Ag", "Ag", "Ag", "Ag", "Ag", "Ag", "Ag", "Ag", "Ag", "Ag", "Ag", "Ag", "Ag", "Ag", "Ag", "Ag", "Ag"], "cell": [[8.707596, -2.902532, 0.0], [2.902532, 8.707596, 0.0], [2.322026, 1.161013, 21.199068]], "positions": [[11.021211, 4.079211, 16.88076], [5.206446, 4.1582, 17.155065], [5.296016, 6.994522, 17.153913], [2.237293, 1.16633, 17.154943], [11.03289, 1.100667, 17.155405], [12.455213, 5.500447, 19.139728], [6.668747, 5.534104, 19.210138], [9.58926, 2.657854, 19.149111], [3.795747, 2.606173, 19.139265], [3.732892, 5.552141, 19.139755], [-0.008127, 0.016319, 0.010571], [8.709951, 0.014754, 0.010355], [8.705249, 2.922838, 0.026208], [5.210651, 4.075877, 21.194002], [2.883923, 5.822948, 0.010787], [1.460686, 1.498269, 2.080482], [10.183007, 1.446574, 2.080455], [10.120153, 4.392542, 2.080945], [4.32664, 4.340861, 2.071099], [7.247153, 1.464611, 2.010072], [2.894688, 2.919504, 4.33945], [2.883009, 5.898048, 4.064805], [11.678607, 5.832385, 4.065267], [8.619883, 0.004194, 4.066297], [8.709453, 2.840515, 4.065145], [4.288993, 7.327638, 14.664679], [9.570921, -0.274099, 14.938984], [9.044217, 3.734495, 14.664339], [11.366513, 2.102775, 14.664801], [4.868726, 3.152711, 14.665831], [9.279566, 1.719918, 12.680479], [2.859581, 2.92118, 12.670633], [11.018485, 4.080808, 12.609606], [4.670999, 5.236505, 12.680016], [12.765568, 6.440314, 12.679989], [11.311748, 2.048092, 10.610105], [4.931215, 3.218429, 10.609889], [4.352328, 7.274881, 10.625742], [9.563571, -0.276166, 10.594468], [8.984685, 3.780286, 10.610321], [4.636334, 5.278797, 8.539731], [1.150331, 0.558401, 8.540221], [9.2449, 1.762211, 8.540194], [2.897414, 2.917907, 8.610604], [11.056318, 4.077535, 8.549577], [9.626907, -0.328923, 6.555531], [9.047174, 3.846004, 6.554379], [2.549387, 4.89594, 6.555409], [4.871683, 3.26422, 6.555871], [4.344979, 7.272814, 6.281226], [5.216147, 1.176679, 16.88076], [11.01151, 7.060732, 17.155065], [8.198548, 1.189458, 17.153913], [8.042357, 4.068862, 17.154943], [8.130358, 6.905731, 17.155405], [6.650149, 2.597915, 19.139728], [9.571279, -0.27096, 19.210138], [6.686728, 8.462918, 19.149111], [9.600811, 5.508705, 19.139265], [6.635424, -0.252923, 19.139755], [5.796937, 2.918851, 0.010571], [5.807419, 5.819818, 0.010355], [2.900185, 0.020306, 0.026208], [11.015715, 6.978409, 21.194002], [5.786455, 0.017884, 0.010787], [7.26575, 4.400801, 2.080482], [7.280475, 7.251638, 2.080455], [4.315089, 1.49001, 2.080945], [7.229172, -1.464203, 2.071099], [4.344621, 7.269675, 2.010072], [8.699752, 5.822036, 4.33945], [5.785541, 0.092984, 4.064805], [5.873543, 2.929853, 4.065267], [5.717351, 5.809258, 4.066297], [2.904389, -0.062017, 4.065145], [7.191525, 1.522574, 14.664679], [6.668389, 5.530965, 14.938984], [3.239153, 0.831963, 14.664339], [8.463981, 7.907839, 14.664801], [10.67379, 6.055243, 14.665831], [6.377034, 7.524982, 12.680479], [8.664645, 5.823712, 12.670633], [5.213421, 1.178276, 12.609606], [7.573531, -0.568559, 12.680016], [6.960504, 3.537782, 12.679989], [5.506684, -0.85444, 10.610105], [10.736279, 6.120961, 10.609889], [7.25486, 1.469817, 10.625742], [6.661039, 5.528898, 10.594468], [3.179621, 0.877754, 10.610321], [7.538866, -0.526267, 8.539731], [6.955395, 3.460933, 8.540221], [6.342368, 7.567275, 8.540194], [8.702478, 5.820439, 8.610604], [5.251254, 1.175003, 8.549577], [6.724375, 5.476141, 6.555531], [3.24211, 0.943472, 6.554379], [5.451919, -0.909124, 6.555409], [10.676747, 6.166752, 6.555871], [7.247511, 1.46775, 6.281226]]}}, {"cell": "Σ5(100) twist boundary with one N", "site": "interstitial, 6 neighbours at 2.26–2.36 Å and the next at 2.92", "energy_from_the_grain_eV": -0.578, "k_mesh": [4, 4, 2], "energy_eV": -760771.2706085887, "stress_GPa": [[0.7724, -0.0057, -0.0754], [-0.0057, 0.8355, -0.0812], [-0.0754, -0.0812, -0.0007]], "total_site_moment_bohr_magnetons": 0.0, "start_made_by": "relaxation in the learned potential PET-OMat", "start_angstrom": {"symbols": ["Ag", "Ag", "Ag", "Ag", "Ag", "Ag", "Ag", "Ag", "Ag", "Ag", "Ag", "Ag", "Ag", "Ag", "Ag", "Ag", "Ag", "Ag", "Ag", "Ag", "Ag", "Ag", "Ag", "Ag", "Ag", "Ag", "Ag", "Ag", "Ag", "Ag", "Ag", "Ag", "Ag", "Ag", "Ag", "Ag", "Ag", "Ag", "Ag", "Ag", "Ag", "Ag", "Ag", "Ag", "Ag", "Ag", "Ag", "Ag", "Ag", "Ag", "Ag", "Ag", "Ag", "Ag", "Ag", "Ag", "Ag", "Ag", "Ag", "Ag", "Ag", "Ag", "Ag", "Ag", "Ag", "Ag", "Ag", "Ag", "Ag", "Ag", "Ag", "Ag", "Ag", "Ag", "Ag", "Ag", "Ag", "Ag", "Ag", "Ag", "Ag", "Ag", "Ag", "Ag", "Ag", "Ag", "Ag", "Ag", "Ag", "Ag", "Ag", "Ag", "Ag", "Ag", "Ag", "Ag", "Ag", "Ag", "Ag", "Ag", "N"], "cell": [[8.707596, -2.902532, 0.0], [2.902532, 8.707596, 0.0], [2.322026, 1.161013, 21.199068]], "positions": [[11.00587, 4.063077, 16.877705], [5.186924, 4.11759, 17.159291], [5.269757, 6.937486, 17.160466], [2.207868, 1.107546, 17.131977], [11.014304, 1.058158, 17.135908], [12.432314, 5.453629, 19.137173], [6.652741, 5.486091, 19.200367], [9.565622, 2.608881, 19.134039], [3.770773, 2.556317, 19.123939], [3.704844, 5.503214, 19.127667], [-0.025048, -0.037971, -0.005804], [8.692865, -0.03976, -0.005506], [8.672918, 2.862673, 0.010906], [5.188524, 4.027138, 21.179603], [2.858146, 5.77081, -0.005571], [1.451149, 1.448205, 2.084498], [10.14845, 1.39002, 2.057954], [10.089694, 4.32698, 2.049619], [4.290677, 4.291771, 2.066924], [7.224948, 1.393974, 2.011477], [2.879525, 2.916153, 4.336536], [2.825518, 5.853673, 4.046096], [11.645232, 5.768523, 4.03942], [8.608502, -0.0618, 4.072594], [8.679274, 2.778663, 4.061422], [4.316654, 7.397668, 14.675412], [9.576177, -0.244394, 14.932859], [9.074297, 3.802684, 14.653752], [11.399002, 2.15101, 14.68044], [4.898532, 3.203484, 14.644848], [9.3098, 1.775552, 12.693733], [2.883283, 2.983532, 12.670512], [11.052234, 4.129411, 12.612677], [4.698517, 5.301955, 12.685334], [12.793724, 6.497391, 12.679153], [11.341873, 2.105704, 10.613091], [4.96126, 3.286127, 10.62319], [4.380001, 7.332566, 10.631495], [9.589511, -0.21332, 10.601967], [9.019546, 3.838463, 10.618601], [4.672642, 5.333983, 8.551153], [1.179184, 0.620473, 8.549253], [9.277261, 1.828788, 8.551453], [2.926918, 2.974698, 8.617801], [11.084817, 4.132941, 8.553401], [9.641602, -0.252695, 6.569548], [9.101069, 3.879449, 6.526776], [2.597117, 4.931628, 6.572723], [4.920696, 3.333626, 6.543443], [4.290992, 7.31135, 6.312602], [5.201576, 1.161958, 16.875482], [10.991433, 7.018967, 17.162422], [8.172722, 1.130973, 17.159354], [8.013223, 4.011144, 17.131685], [8.112409, 6.865891, 17.13788], [6.627758, 2.551109, 19.130701], [9.557571, -0.319969, 19.19849], [6.665905, 8.416296, 19.130036], [9.572837, 5.4566, 19.122145], [6.608503, -0.301883, 19.133959], [5.771738, 2.864334, -0.002187], [5.777408, 5.763754, -0.005041], [2.870486, -0.027377, 0.010586], [10.990866, 6.923415, 21.175969], [5.766643, -0.030471, -0.007074], [7.224987, 4.332663, 2.052615], [7.241592, 7.199016, 2.024029], [4.293352, 1.434385, 2.054133], [7.222188, -1.514256, 2.028677], [4.319493, 7.214788, 1.993782], [8.762031, 5.699711, 4.226933], [5.784932, 0.01635, 4.036653], [5.83402, 2.838928, 4.040977], [5.637647, 5.70905, 4.066791], [2.845376, -0.063905, 4.061322], [7.217914, 1.59203, 14.674652], [6.677454, 5.564896, 14.934019], [3.268693, 0.899918, 14.652762], [8.492915, 7.955106, 14.678879], [10.701509, 6.106403, 14.646794], [6.406873, 7.58346, 12.685712], [8.690795, 5.886204, 12.667148], [5.247425, 1.228945, 12.610874], [7.595269, -0.503847, 12.680434], [6.991519, 3.598994, 12.678649], [5.538217, -0.792502, 10.609811], [10.768888, 6.178785, 10.621073], [7.287791, 1.546237, 10.633598], [6.695303, 5.589525, 10.597728], [3.207121, 0.943241, 10.622509], [7.573039, -0.457507, 8.563758], [6.995892, 3.544484, 8.524761], [6.368127, 7.638388, 8.571888], [8.75238, 5.86734, 8.619894], [5.278491, 1.269696, 8.578819], [6.759721, 5.560616, 6.582992], [3.247573, 1.020484, 6.561052], [5.541097, -0.777788, 6.662555], [10.723523, 6.234038, 6.551849], [7.27905, 1.525967, 6.287722], [7.203522, 7.152847, 4.969757]]}, "relaxed_by_dft_angstrom": {"symbols": ["Ag", "Ag", "Ag", "Ag", "Ag", "Ag", "Ag", "Ag", "Ag", "Ag", "Ag", "Ag", "Ag", "Ag", "Ag", "Ag", "Ag", "Ag", "Ag", "Ag", "Ag", "Ag", "Ag", "Ag", "Ag", "Ag", "Ag", "Ag", "Ag", "Ag", "Ag", "Ag", "Ag", "Ag", "Ag", "Ag", "Ag", "Ag", "Ag", "Ag", "Ag", "Ag", "Ag", "Ag", "Ag", "Ag", "Ag", "Ag", "Ag", "Ag", "Ag", "Ag", "Ag", "Ag", "Ag", "Ag", "Ag", "Ag", "Ag", "Ag", "Ag", "Ag", "Ag", "Ag", "Ag", "Ag", "Ag", "Ag", "Ag", "Ag", "Ag", "Ag", "Ag", "Ag", "Ag", "Ag", "Ag", "Ag", "Ag", "Ag", "Ag", "Ag", "Ag", "Ag", "Ag", "Ag", "Ag", "Ag", "Ag", "Ag", "Ag", "Ag", "Ag", "Ag", "Ag", "Ag", "Ag", "Ag", "Ag", "Ag", "N"], "cell": [[8.707596, -2.902532, 0.0], [2.902532, 8.707596, 0.0], [2.322026, 1.161013, 21.199068]], "positions": [[11.00711, 4.062062, 16.872389], [5.186421, 4.116114, 17.159751], [5.264773, 6.939785, 17.158892], [2.213877, 1.109882, 17.133342], [11.015658, 1.064221, 17.133119], [12.429406, 5.457139, 19.135182], [6.65333, 5.487652, 19.200051], [9.564677, 2.605555, 19.136364], [3.769294, 2.554663, 19.12217], [3.706069, 5.503301, 19.127865], [-0.026581, -0.039413, -0.007777], [8.694786, -0.043351, -0.009771], [8.67103, 2.863189, 0.004081], [5.188255, 4.02788, 21.177372], [2.856596, 5.772522, -0.01177], [1.450394, 1.445679, 2.077595], [10.145385, 1.390488, 2.050575], [10.090038, 4.323165, 2.039892], [4.289343, 4.293689, 2.060344], [7.227885, 1.396452, 2.004997], [2.875129, 2.923776, 4.341008], [2.816733, 5.852767, 4.047213], [11.640999, 5.767831, 4.035109], [8.617144, -0.063671, 4.072984], [8.678058, 2.775186, 4.067582], [4.31679, 7.392971, 14.676666], [9.575148, -0.243172, 14.938134], [9.071004, 3.802677, 14.654384], [11.395215, 2.148043, 14.679212], [4.895983, 3.205636, 14.649621], [9.312229, 1.776788, 12.690827], [2.884802, 2.980161, 12.668342], [11.051806, 4.13107, 12.610399], [4.695336, 5.301316, 12.687731], [12.789115, 6.496474, 12.680824], [11.345413, 2.105092, 10.617356], [4.962495, 3.286937, 10.626959], [4.381187, 7.333645, 10.632935], [9.588126, -0.215829, 10.607362], [9.020674, 3.838866, 10.619033], [4.671616, 5.337005, 8.550056], [1.179705, 0.620304, 8.55041], [9.28303, 1.825203, 8.558672], [2.92908, 2.975025, 8.626808], [11.082563, 4.137078, 8.559686], [9.644336, -0.248721, 6.570754], [9.105837, 3.875304, 6.531596], [2.602996, 4.933242, 6.573081], [4.927712, 3.326988, 6.546548], [4.287838, 7.317422, 6.311638], [5.205436, 1.164963, 16.871331], [10.992244, 7.016556, 17.159843], [8.173552, 1.134686, 17.155689], [8.019668, 4.011953, 17.131093], [8.112305, 6.871701, 17.138068], [6.629225, 2.554994, 19.128463], [9.558343, -0.319751, 19.197455], [6.66414, 8.415689, 19.128609], [9.571785, 5.453605, 19.115537], [6.610756, -0.299657, 19.128842], [5.771575, 2.865684, -0.003717], [5.778372, 5.764187, -0.005954], [2.873744, -0.02671, 0.004732], [10.985469, 6.923435, 21.173947], [5.765682, -0.031585, -0.007087], [7.225866, 4.335534, 2.057357], [7.23813, 7.197713, 2.033098], [4.29597, 1.43115, 2.053747], [7.215418, -1.514941, 2.026802], [4.324089, 7.215803, 1.990905], [8.779907, 5.678029, 4.231247], [5.799381, 0.017902, 4.035526], [5.828453, 2.840269, 4.040366], [5.624065, 5.708577, 4.065872], [2.838453, -0.041763, 4.064585], [7.220821, 1.588002, 14.674207], [6.673206, 5.562793, 14.942737], [3.262229, 0.901734, 14.653262], [8.487281, 7.951682, 14.677995], [10.699844, 6.108176, 14.648586], [6.405145, 7.582209, 12.688886], [8.690915, 5.882628, 12.668299], [5.245966, 1.231816, 12.609015], [7.59241, -0.50141, 12.681244], [6.989589, 3.596522, 12.6824], [5.536667, -0.793336, 10.615792], [10.765061, 6.182092, 10.623634], [7.29004, 1.548432, 10.635657], [6.694739, 5.5861, 10.604592], [3.204567, 0.937715, 10.624234], [7.575099, -0.459197, 8.568804], [6.999433, 3.542537, 8.528939], [6.371701, 7.633087, 8.568177], [8.745338, 5.871216, 8.615995], [5.278079, 1.267282, 8.587751], [6.749489, 5.554345, 6.58017], [3.251452, 1.019751, 6.567115], [5.54726, -0.77059, 6.662815], [10.725705, 6.234882, 6.547597], [7.286371, 1.526934, 6.29146], [7.208617, 7.151036, 4.950613]]}}, {"cell": "Σ5(100) twist boundary with one N", "site": "interstitial, 6 neighbours at 2.20–2.40 Å and the next at 3.45", "energy_from_the_grain_eV": -0.141, "k_mesh": [4, 4, 2], "energy_eV": -760770.8189817637, "stress_GPa": [[0.5605, -0.0241, -0.0167], [-0.0241, 0.609, 0.0045], [-0.0167, 0.0045, -0.294]], "total_site_moment_bohr_magnetons": 0.0, "start_made_by": "relaxation in the learned potential PET-OMat", "start_angstrom": {"symbols": ["Ag", "Ag", "Ag", "Ag", "Ag", "Ag", "Ag", "Ag", "Ag", "Ag", "Ag", "Ag", "Ag", "Ag", "Ag", "Ag", "Ag", "Ag", "Ag", "Ag", "Ag", "Ag", "Ag", "Ag", "Ag", "Ag", "Ag", "Ag", "Ag", "Ag", "Ag", "Ag", "Ag", "Ag", "Ag", "Ag", "Ag", "Ag", "Ag", "Ag", "Ag", "Ag", "Ag", "Ag", "Ag", "Ag", "Ag", "Ag", "Ag", "Ag", "Ag", "Ag", "Ag", "Ag", "Ag", "Ag", "Ag", "Ag", "Ag", "Ag", "Ag", "Ag", "Ag", "Ag", "Ag", "Ag", "Ag", "Ag", "Ag", "Ag", "Ag", "Ag", "Ag", "Ag", "Ag", "Ag", "Ag", "Ag", "Ag", "Ag", "Ag", "Ag", "Ag", "Ag", "Ag", "Ag", "Ag", "Ag", "Ag", "Ag", "Ag", "Ag", "Ag", "Ag", "Ag", "Ag", "Ag", "Ag", "Ag", "Ag", "N"], "cell": [[8.707596, -2.902532, 0.0], [2.902532, 8.707596, 0.0], [2.322026, 1.161013, 21.199068]], "positions": [[11.028656, 4.083021, 16.890339], [5.219789, 4.164379, 17.166998], [5.309251, 7.005089, 17.157286], [2.244636, 1.175459, 17.168703], [11.04753, 1.102507, 17.164978], [12.465295, 5.505343, 19.141456], [6.677217, 5.544666, 19.214056], [9.602615, 2.665023, 19.148582], [3.806785, 2.610553, 19.143828], [3.744527, 5.560681, 19.139924], [-0.000281, 0.02343, 0.009498], [8.718098, 0.02168, 0.003567], [8.715292, 2.927808, 0.020873], [5.219119, 4.083237, 21.185858], [2.891963, 5.830166, 0.01065], [1.467587, 1.509566, 2.065839], [10.190307, 1.449669, 2.068611], [10.123095, 4.399788, 2.068015], [4.335318, 4.342622, 2.056541], [7.253535, 1.471356, 1.99742], [2.898361, 2.923494, 4.330087], [2.886756, 5.892057, 4.037603], [11.672943, 5.84338, 4.03892], [8.618681, 0.007313, 4.047924], [8.720855, 2.839466, 4.048807], [4.28049, 7.326348, 14.680358], [9.569246, -0.276679, 14.952916], [9.039399, 3.735424, 14.682494], [11.35744, 2.105822, 14.679387], [4.852966, 3.155813, 14.688667], [9.269011, 1.722676, 12.712527], [2.850442, 2.919364, 12.699413], [11.013334, 4.080198, 12.626876], [4.664831, 5.238561, 12.697614], [12.757571, 6.43548, 12.696087], [11.300489, 2.024708, 10.648698], [4.938463, 3.196998, 10.642907], [4.3498, 7.272501, 10.659441], [9.543812, -0.254011, 10.629573], [8.95635, 3.765328, 10.645489], [4.676973, 5.134331, 8.58798], [1.100304, 0.702645, 8.591624], [9.222804, 1.736455, 8.544816], [2.892574, 2.918026, 8.615228], [10.911075, 4.028132, 8.605802], [9.611878, -0.3135, 6.536081], [9.028462, 3.832469, 6.539565], [2.538213, 4.881513, 6.536996], [4.879439, 3.242461, 6.537804], [4.34962, 7.274526, 6.103113], [5.220305, 1.178514, 16.892377], [11.020946, 7.069285, 17.165201], [8.21377, 1.197835, 17.162769], [8.051955, 4.077557, 17.169939], [8.142401, 6.909197, 17.167115], [6.659449, 2.603596, 19.142524], [9.580716, -0.264272, 19.213833], [6.695644, 8.46946, 19.152938], [9.612188, 5.51548, 19.143355], [6.643143, -0.244021, 19.14159], [5.807626, 2.925976, 0.002496], [5.816533, 5.82673, 0.009332], [2.909963, 0.027213, 0.026053], [11.024052, 6.985148, 21.185706], [5.795892, 0.026964, 0.003015], [7.277762, 4.406035, 2.068183], [7.294202, 7.259524, 2.065173], [4.324792, 1.501729, 2.068704], [7.232983, -1.456554, 2.058909], [4.351198, 7.276662, 1.998469], [8.703839, 5.825659, 4.330521], [5.786185, 0.10531, 4.0503], [5.88668, 2.943009, 4.051002], [5.736275, 5.814418, 4.034782], [2.913326, -0.044152, 4.034526], [7.179732, 1.524045, 14.692116], [6.665138, 5.532792, 14.958879], [3.23078, 0.827516, 14.683264], [8.452312, 7.906653, 14.679493], [10.664158, 6.053592, 14.687705], [6.369141, 7.525711, 12.695735], [8.657519, 5.8231, 12.698518], [5.208628, 1.176932, 12.642981], [7.572355, -0.567434, 12.715433], [6.94838, 3.538131, 12.716205], [5.524777, -0.842455, 10.645009], [10.709461, 6.126493, 10.646919], [7.247151, 1.469064, 10.658409], [6.676433, 5.520505, 10.631899], [3.18252, 0.900406, 10.645895], [7.511573, -0.510805, 8.543016], [6.973895, 3.443145, 8.54409], [6.482078, 7.609185, 8.593471], [8.698224, 5.819179, 8.615976], [5.265536, 1.196433, 8.552407], [6.736527, 5.4634, 6.536214], [3.244102, 0.954773, 6.539587], [5.464801, -0.89876, 6.536304], [10.660331, 6.170071, 6.539979], [7.247129, 1.467806, 6.257112], [4.342416, 7.273123, 8.300279]]}, "relaxed_by_dft_angstrom": {"symbols": ["Ag", "Ag", "Ag", "Ag", "Ag", "Ag", "Ag", "Ag", "Ag", "Ag", "Ag", "Ag", "Ag", "Ag", "Ag", "Ag", "Ag", "Ag", "Ag", "Ag", "Ag", "Ag", "Ag", "Ag", "Ag", "Ag", "Ag", "Ag", "Ag", "Ag", "Ag", "Ag", "Ag", "Ag", "Ag", "Ag", "Ag", "Ag", "Ag", "Ag", "Ag", "Ag", "Ag", "Ag", "Ag", "Ag", "Ag", "Ag", "Ag", "Ag", "Ag", "Ag", "Ag", "Ag", "Ag", "Ag", "Ag", "Ag", "Ag", "Ag", "Ag", "Ag", "Ag", "Ag", "Ag", "Ag", "Ag", "Ag", "Ag", "Ag", "Ag", "Ag", "Ag", "Ag", "Ag", "Ag", "Ag", "Ag", "Ag", "Ag", "Ag", "Ag", "Ag", "Ag", "Ag", "Ag", "Ag", "Ag", "Ag", "Ag", "Ag", "Ag", "Ag", "Ag", "Ag", "Ag", "Ag", "Ag", "Ag", "Ag", "N"], "cell": [[8.707596, -2.902532, 0.0], [2.902532, 8.707596, 0.0], [2.322026, 1.161013, 21.199068]], "positions": [[11.024706, 4.082459, 16.885318], [5.217417, 4.162857, 17.164944], [5.307295, 7.00494, 17.159068], [2.246743, 1.173263, 17.17008], [11.045775, 1.104509, 17.166488], [12.463922, 5.507994, 19.141911], [6.674829, 5.543598, 19.21783], [9.600214, 2.663194, 19.148631], [3.805914, 2.608994, 19.141736], [3.744011, 5.560454, 19.138112], [-0.000144, 0.024102, 0.007601], [8.718722, 0.019513, -0.001527], [8.715554, 2.92609, 0.014977], [5.217459, 4.082072, 21.185392], [2.8891, 5.831911, 0.011474], [1.470445, 1.505415, 2.059491], [10.186513, 1.4475, 2.059034], [10.123197, 4.40072, 2.060129], [4.334648, 4.342411, 2.047137], [7.254589, 1.471771, 1.98913], [2.899023, 2.92217, 4.330005], [2.886086, 5.879988, 4.028819], [11.662766, 5.843252, 4.031329], [8.624681, 0.00631, 4.040343], [8.722189, 2.843523, 4.042816], [4.281138, 7.331554, 14.691429], [9.572317, -0.276361, 14.965121], [9.041334, 3.733286, 14.692307], [11.360653, 2.101675, 14.688311], [4.856983, 3.162173, 14.691994], [9.271365, 1.721112, 12.723196], [2.85224, 2.919691, 12.704328], [11.013066, 4.077911, 12.634636], [4.667611, 5.242441, 12.708741], [12.75209, 6.436878, 12.708096], [11.304228, 2.027309, 10.653586], [4.939386, 3.201631, 10.653554], [4.352642, 7.273853, 10.673386], [9.541476, -0.256993, 10.641244], [8.957724, 3.761963, 10.654885], [4.678065, 5.124874, 8.589412], [1.096234, 0.711605, 8.597696], [9.22197, 1.729009, 8.543624], [2.890996, 2.917286, 8.620241], [10.900613, 4.025481, 8.616541], [9.61262, -0.317103, 6.525373], [9.031538, 3.831751, 6.529991], [2.54048, 4.88765, 6.533323], [4.881328, 3.242812, 6.527973], [4.34979, 7.274355, 6.067269], [5.224629, 1.182078, 16.883989], [11.020469, 7.066912, 17.163935], [8.209952, 1.198697, 17.160423], [8.051262, 4.074884, 17.170269], [8.143876, 6.911126, 17.168498], [6.657504, 2.605242, 19.142185], [9.578208, -0.263781, 19.214671], [6.696904, 8.466778, 19.156759], [9.610334, 5.513699, 19.14087], [6.64466, -0.243978, 19.140635], [5.807145, 2.925332, -0.000585], [5.817856, 5.823573, 0.008295], [2.911976, 0.025977, 0.021833], [11.021474, 6.986466, 21.184063], [5.794173, 0.029453, -0.000712], [7.279061, 4.402102, 2.059483], [7.293299, 7.259613, 2.059066], [4.327799, 1.499565, 2.060397], [7.233213, -1.453114, 2.046021], [4.3535, 7.277106, 1.991599], [8.705872, 5.826178, 4.330741], [5.790238, 0.100583, 4.0451], [5.883583, 2.940446, 4.0436], [5.747436, 5.810336, 4.027482], [2.918187, -0.034955, 4.031332], [7.184638, 1.523306, 14.694925], [6.67108, 5.532137, 14.971125], [3.228925, 0.837441, 14.690104], [8.447538, 7.904724, 14.686188], [10.656859, 6.057034, 14.694649], [6.368566, 7.530096, 12.708722], [8.656753, 5.821437, 12.70421], [5.207866, 1.178552, 12.650879], [7.568493, -0.564723, 12.726365], [6.950418, 3.537055, 12.726185], [5.519072, -0.840719, 10.655333], [10.709541, 6.125777, 10.655083], [7.247478, 1.469791, 10.666747], [6.673408, 5.52235, 10.638169], [3.177617, 0.896893, 10.653708], [7.504681, -0.509858, 8.54188], [6.980208, 3.443741, 8.542647], [6.489932, 7.613325, 8.596055], [8.697889, 5.819324, 8.621104], [5.265193, 1.204431, 8.556511], [6.732217, 5.468375, 6.533729], [3.244885, 0.948903, 6.538784], [5.465889, -0.897027, 6.529439], [10.666653, 6.166503, 6.537562], [7.248715, 1.467382, 6.246952], [4.339173, 7.274819, 8.269995]]}}, {"cell": "Σ5(100) twist boundary with one N", "site": "interstitial, with like sites only 2.92 Å apart, 6 neighbours at 2.20–2.24 Å and the next at 3.52", "energy_from_the_grain_eV": -0.06, "k_mesh": [4, 4, 2], "energy_eV": -760770.7301152284, "stress_GPa": [[0.579, -0.0177, 0.0095], [-0.0177, 0.6003, -0.0049], [0.0095, -0.0049, -0.4055]], "total_site_moment_bohr_magnetons": 0.0, "start_made_by": "relaxation in the learned potential PET-OMat", "start_angstrom": {"symbols": ["Ag", "Ag", "Ag", "Ag", "Ag", "Ag", "Ag", "Ag", "Ag", "Ag", "Ag", "Ag", "Ag", "Ag", "Ag", "Ag", "Ag", "Ag", "Ag", "Ag", "Ag", "Ag", "Ag", "Ag", "Ag", "Ag", "Ag", "Ag", "Ag", "Ag", "Ag", "Ag", "Ag", "Ag", "Ag", "Ag", "Ag", "Ag", "Ag", "Ag", "Ag", "Ag", "Ag", "Ag", "Ag", "Ag", "Ag", "Ag", "Ag", "Ag", "Ag", "Ag", "Ag", "Ag", "Ag", "Ag", "Ag", "Ag", "Ag", "Ag", "Ag", "Ag", "Ag", "Ag", "Ag", "Ag", "Ag", "Ag", "Ag", "Ag", "Ag", "Ag", "Ag", "Ag", "Ag", "Ag", "Ag", "Ag", "Ag", "Ag", "Ag", "Ag", "Ag", "Ag", "Ag", "Ag", "Ag", "Ag", "Ag", "Ag", "Ag", "Ag", "Ag", "Ag", "Ag", "Ag", "Ag", "Ag", "Ag", "Ag", "N"], "cell": [[8.707596, -2.902532, 0.0], [2.902532, 8.707596, 0.0], [2.322026, 1.161013, 21.199068]], "positions": [[11.015439, 4.086786, 16.902108], [5.201502, 4.170483, 17.171276], [5.297672, 7.009332, 17.182369], [2.236246, 1.18331, 17.186621], [11.030052, 1.111459, 17.180856], [12.451575, 5.514624, 19.151375], [6.665437, 5.545811, 19.224544], [9.587566, 2.671366, 19.163777], [3.796568, 2.62069, 19.155942], [3.730985, 5.566256, 19.151016], [-0.009223, 0.030161, 0.014532], [8.709243, 0.029102, 0.014505], [8.705595, 2.937149, 0.030224], [5.209059, 4.090656, 21.198987], [2.88282, 5.837633, 0.01447], [1.459419, 1.515434, 2.07633], [10.183104, 1.461661, 2.077753], [10.118809, 4.40826, 2.074122], [4.323653, 4.355673, 2.068804], [7.246643, 1.481877, 2.004179], [2.897148, 2.933503, 4.327296], [2.877428, 5.918507, 4.055028], [11.678651, 5.851295, 4.055101], [8.616713, 0.020201, 4.052764], [8.705905, 2.854455, 4.05119], [4.270225, 7.318276, 14.704953], [9.574891, -0.27604, 14.96873], [9.042615, 3.724485, 14.700591], [11.366769, 2.096945, 14.694452], [4.871711, 3.145657, 14.689543], [9.281416, 1.718648, 12.715268], [2.849318, 2.926112, 12.701499], [11.003247, 4.061808, 12.638917], [4.660597, 5.203158, 12.704062], [12.764134, 6.434966, 12.715633], [11.294614, 2.017347, 10.616707], [4.929689, 3.198543, 10.608995], [4.239007, 7.229296, 10.632165], [9.542286, -0.259413, 10.603553], [9.01671, 3.75463, 10.607795], [4.630929, 5.252776, 8.522188], [1.135298, 0.566612, 8.521827], [9.254286, 1.75459, 8.512491], [2.88765, 2.928462, 8.588782], [11.049707, 4.06027, 8.534585], [9.633515, -0.33599, 6.527864], [9.055123, 3.839791, 6.537286], [2.55657, 4.892799, 6.531258], [4.875726, 3.254429, 6.547893], [4.345718, 7.270483, 6.253989], [5.21782, 1.190251, 16.906258], [11.008175, 7.074073, 17.167709], [8.201038, 1.203826, 17.173412], [8.037728, 4.081908, 17.180514], [8.129082, 6.917061, 17.18513], [6.648343, 2.610682, 19.154367], [9.566081, -0.25703, 19.225429], [6.688285, 8.478235, 19.163167], [9.601933, 5.52074, 19.152241], [6.636225, -0.237893, 19.150657], [5.795191, 2.934619, 0.015454], [5.806829, 5.83395, 0.014277], [2.900228, 0.033754, 0.033247], [11.012879, 6.993442, 21.197428], [5.784236, 0.033738, 0.017347], [7.264896, 4.415122, 2.076102], [7.282184, 7.264394, 2.077712], [4.314464, 1.509072, 2.077848], [7.228857, -1.448948, 2.065023], [4.340754, 7.283658, 2.004487], [8.706944, 5.83181, 4.322057], [5.783273, 0.112033, 4.048936], [5.87525, 2.948834, 4.059258], [5.715666, 5.824951, 4.048741], [2.900796, -0.048327, 4.041107], [7.191923, 1.513659, 14.691562], [6.671035, 5.523097, 14.976206], [3.240279, 0.835685, 14.702818], [8.482324, 7.906572, 14.697542], [10.672057, 6.048409, 14.688794], [6.373105, 7.476695, 12.826584], [8.68338, 5.804361, 12.695155], [5.218135, 1.178139, 12.638698], [7.596584, -0.565905, 12.711629], [6.972456, 3.514414, 12.70751], [5.665837, -0.823214, 10.618705], [10.750346, 6.1081, 10.618441], [7.280872, 1.493395, 10.630436], [6.70012, 5.379815, 10.591918], [3.141472, 0.999042, 10.617018], [7.563278, -0.520678, 8.517767], [6.969755, 3.43607, 8.518776], [6.308335, 7.558632, 8.398036], [8.717976, 5.813198, 8.592672], [5.260011, 1.16787, 8.527345], [6.73647, 5.448317, 6.524584], [3.249873, 0.9543, 6.521999], [5.474598, -0.916064, 6.528583], [10.681007, 6.155106, 6.545952], [7.253025, 1.465541, 6.261602], [6.411167, 7.548745, 10.611617]]}, "relaxed_by_dft_angstrom": {"symbols": ["Ag", "Ag", "Ag", "Ag", "Ag", "Ag", "Ag", "Ag", "Ag", "Ag", "Ag", "Ag", "Ag", "Ag", "Ag", "Ag", "Ag", "Ag", "Ag", "Ag", "Ag", "Ag", "Ag", "Ag", "Ag", "Ag", "Ag", "Ag", "Ag", "Ag", "Ag", "Ag", "Ag", "Ag", "Ag", "Ag", "Ag", "Ag", "Ag", "Ag", "Ag", "Ag", "Ag", "Ag", "Ag", "Ag", "Ag", "Ag", "Ag", "Ag", "Ag", "Ag", "Ag", "Ag", "Ag", "Ag", "Ag", "Ag", "Ag", "Ag", "Ag", "Ag", "Ag", "Ag", "Ag", "Ag", "Ag", "Ag", "Ag", "Ag", "Ag", "Ag", "Ag", "Ag", "Ag", "Ag", "Ag", "Ag", "Ag", "Ag", "Ag", "Ag", "Ag", "Ag", "Ag", "Ag", "Ag", "Ag", "Ag", "Ag", "Ag", "Ag", "Ag", "Ag", "Ag", "Ag", "Ag", "Ag", "Ag", "Ag", "N"], "cell": [[8.707596, -2.902532, 0.0], [2.902532, 8.707596, 0.0], [2.322026, 1.161013, 21.199068]], "positions": [[11.014635, 4.087912, 16.908382], [5.200182, 4.169776, 17.173461], [5.291237, 7.012185, 17.190936], [2.237708, 1.188425, 17.192396], [11.032564, 1.119303, 17.183943], [12.447973, 5.51909, 19.152032], [6.664709, 5.544219, 19.228317], [9.586633, 2.669531, 19.168661], [3.795675, 2.623465, 19.157568], [3.732208, 5.566479, 19.153888], [-0.008535, 0.030666, 0.013053], [8.710219, 0.027473, 0.01431], [8.706649, 2.935837, 0.024238], [5.206464, 4.092064, 21.203013], [2.880358, 5.839402, 0.012989], [1.460488, 1.512985, 2.073864], [10.17934, 1.461618, 2.075901], [10.119363, 4.406725, 2.070979], [4.32262, 4.355474, 2.063623], [7.249261, 1.480846, 1.998508], [2.899702, 2.934249, 4.323761], [2.877742, 5.91427, 4.047508], [11.677444, 5.849405, 4.050324], [8.621018, 0.015532, 4.048623], [8.70758, 2.851091, 4.050172], [4.268112, 7.319808, 14.718182], [9.574352, -0.275011, 14.9841], [9.039418, 3.729293, 14.708496], [11.365012, 2.096043, 14.701064], [4.868769, 3.148875, 14.697226], [9.280838, 1.71903, 12.724523], [2.847827, 2.920943, 12.710968], [11.003797, 4.062283, 12.646381], [4.660414, 5.207563, 12.706506], [12.76073, 6.431109, 12.722157], [11.293252, 2.009011, 10.618199], [4.924516, 3.196376, 10.61058], [4.227425, 7.221026, 10.632153], [9.534226, -0.257338, 10.604829], [9.027343, 3.75204, 10.60884], [4.633174, 5.249754, 8.516843], [1.139157, 0.565762, 8.517237], [9.25619, 1.753708, 8.504512], [2.885043, 2.924869, 8.581872], [11.052397, 4.060624, 8.523928], [9.632226, -0.335854, 6.517621], [9.061071, 3.839402, 6.52661], [2.558805, 4.895666, 6.521642], [4.877563, 3.254369, 6.538159], [4.345646, 7.270939, 6.236959], [5.220026, 1.196462, 16.913666], [11.005163, 7.073566, 17.171151], [8.202154, 1.207835, 17.177467], [8.039244, 4.081449, 17.183288], [8.12864, 6.921422, 17.192887], [6.648874, 2.615573, 19.159826], [9.56573, -0.254506, 19.22947], [6.68817, 8.47908, 19.166536], [9.599659, 5.519351, 19.152891], [6.638388, -0.234916, 19.151343], [5.796523, 2.934302, 0.016657], [5.807846, 5.831615, 0.014224], [2.902153, 0.033356, 0.032301], [11.010738, 6.993326, 21.197009], [5.783178, 0.034081, 0.019953], [7.269121, 4.409225, 2.073242], [7.282989, 7.260592, 2.077306], [4.316924, 1.507969, 2.076641], [7.231482, -1.449689, 2.059118], [4.341225, 7.283047, 2.001193], [8.713154, 5.827484, 4.319532], [5.788476, 0.105539, 4.040839], [5.87327, 2.946124, 4.05292], [5.719838, 5.819452, 4.039757], [2.903703, -0.045634, 4.033659], [7.192248, 1.518893, 14.704251], [6.668747, 5.525157, 14.991414], [3.238412, 0.835744, 14.716195], [8.487321, 7.909139, 14.711918], [10.671218, 6.051927, 14.697768], [6.375472, 7.477804, 12.847317], [8.684668, 5.809707, 12.698348], [5.215432, 1.17683, 12.640622], [7.592539, -0.562115, 12.721357], [6.971378, 3.515295, 12.720187], [5.673335, -0.811923, 10.617758], [10.750264, 6.110241, 10.617989], [7.283642, 1.505015, 10.627464], [6.705139, 5.362286, 10.593181], [3.129921, 1.001875, 10.619382], [7.558809, -0.519228, 8.507902], [6.97139, 3.437518, 8.506664], [6.305827, 7.552369, 8.379026], [8.715222, 5.81642, 8.592417], [5.25331, 1.168372, 8.525569], [6.736589, 5.443631, 6.510333], [3.25366, 0.954064, 6.509252], [5.474896, -0.915154, 6.516653], [10.685579, 6.156652, 6.538637], [7.251116, 1.465179, 6.248544], [6.408992, 7.541459, 10.612993]]}}, {"cell": "Σ5(100) twist boundary with one N", "site": "in place of one Ag, 2.0 Å from site 2, 6 neighbours at 2.24–2.34 Å and the next at 3.26", "energy_from_the_grain_eV": 0.143, "k_mesh": [4, 4, 2], "energy_eV": -753166.615726042, "stress_GPa": [[1.0413, -0.0008, -0.0335], [-0.0008, 1.1464, -0.1107], [-0.0335, -0.1107, 0.2681]], "total_site_moment_bohr_magnetons": 0.0, "start_made_by": "relaxation in the learned potential PET-OMat", "start_angstrom": {"symbols": ["Ag", "Ag", "Ag", "Ag", "Ag", "Ag", "Ag", "Ag", "Ag", "Ag", "Ag", "Ag", "Ag", "Ag", "Ag", "Ag", "Ag", "Ag", "Ag", "Ag", "Ag", "Ag", "Ag", "Ag", "Ag", "Ag", "Ag", "Ag", "Ag", "Ag", "Ag", "Ag", "Ag", "Ag", "Ag", "Ag", "Ag", "Ag", "Ag", "Ag", "Ag", "Ag", "Ag", "Ag", "Ag", "Ag", "Ag", "Ag", "Ag", "Ag", "Ag", "Ag", "Ag", "Ag", "Ag", "Ag", "Ag", "Ag", "Ag", "Ag", "Ag", "Ag", "Ag", "Ag", "Ag", "Ag", "Ag", "Ag", "Ag", "Ag", "Ag", "Ag", "Ag", "Ag", "Ag", "Ag", "Ag", "Ag", "Ag", "Ag", "Ag", "N", "Ag", "Ag", "Ag", "Ag", "Ag", "Ag", "Ag", "Ag", "Ag", "Ag", "Ag", "Ag", "Ag", "Ag", "Ag", "Ag", "Ag", "Ag"], "cell": [[8.707596, -2.902532, 0.0], [2.902532, 8.707596, 0.0], [2.322026, 1.161013, 21.199068]], "positions": [[11.085962, 4.070961, 16.881637], [5.204795, 4.198443, 17.118384], [5.301126, 7.060781, 17.118639], [2.282002, 1.223048, 17.135488], [11.038637, 1.141877, 17.139082], [12.478039, 5.557207, 19.118031], [6.674425, 5.59634, 19.190477], [9.607671, 2.715371, 19.127148], [3.820664, 2.663875, 19.129818], [3.755318, 5.601679, 19.118624], [0.016602, 0.069018, -0.009704], [8.727966, 0.068329, -0.01002], [8.730089, 2.974928, 0.008536], [5.233952, 4.130964, 21.176489], [2.904052, 5.879013, -0.005307], [1.481239, 1.549323, 2.061278], [10.208096, 1.497232, 2.058407], [10.146756, 4.445011, 2.068823], [4.349668, 4.392836, 2.056203], [7.26357, 1.518459, 1.99294], [2.910333, 2.943313, 4.324573], [2.902769, 5.938858, 4.057277], [11.706993, 5.887263, 4.059672], [8.644105, 0.062692, 4.041793], [8.728673, 2.885151, 4.034907], [4.254301, 7.271393, 14.614039], [9.575113, -0.3035, 14.902405], [9.009242, 3.649843, 14.604774], [11.341599, 2.056523, 14.617341], [4.827378, 3.1024, 14.644442], [9.261998, 1.682937, 12.653984], [2.837289, 2.862098, 12.631269], [10.976416, 4.043437, 12.567114], [4.639076, 5.175592, 12.635405], [12.731389, 6.39633, 12.667283], [11.275418, 2.004604, 10.581878], [4.914505, 3.179315, 10.586722], [4.329894, 7.229063, 10.604581], [9.541465, -0.33448, 10.568892], [8.954282, 3.752248, 10.59974], [4.611211, 5.24439, 8.514242], [1.140083, 0.508558, 8.521173], [9.221986, 1.709669, 8.515294], [2.876516, 2.878516, 8.593661], [11.030532, 4.034959, 8.538373], [9.610608, -0.385694, 6.528919], [9.025468, 3.812023, 6.548362], [2.525156, 4.863783, 6.526706], [4.852972, 3.218976, 6.549594], [4.344432, 7.253693, 6.268163], [5.235996, 1.237438, 16.859843], [11.062629, 7.110915, 17.118072], [8.218002, 1.266605, 17.10178], [8.084289, 4.159192, 17.146303], [8.150721, 7.054351, 17.206888], [6.688032, 2.67734, 19.097137], [9.591372, -0.21866, 19.182775], [6.71502, 8.522508, 19.137524], [9.632111, 5.576623, 19.140361], [6.681199, -0.173817, 19.131314], [5.817826, 2.978149, -0.010712], [5.830962, 5.879045, -0.010236], [2.93304, 0.085876, 0.009422], [11.04627, 7.037256, 21.18089], [5.814368, 0.07872, -0.005693], [7.287237, 4.452675, 2.056428], [7.307242, 7.306754, 2.058124], [4.343417, 1.54801, 2.067895], [7.254287, -1.413338, 2.059348], [4.363709, 7.322008, 1.987932], [8.714591, 5.846891, 4.318457], [5.802496, 0.139571, 4.057086], [5.900988, 2.991956, 4.063632], [5.743189, 5.87034, 4.037471], [2.923435, -0.014382, 4.035313], [7.14828, 1.434351, 14.611292], [6.514868, 5.482319, 14.810907], [3.226392, 0.756998, 14.639955], [8.420185, 7.801941, 14.55268], [10.671622, 6.011134, 14.601096], [6.365634, 7.457551, 12.619024], [8.628593, 5.712536, 15.473834], [5.185089, 1.115065, 12.589821], [7.555012, -0.621199, 12.631221], [6.952472, 3.510099, 12.639746], [5.502681, -0.921615, 10.613155], [10.706543, 6.06824, 10.59896], [7.236117, 1.427696, 10.607914], [6.657035, 5.488216, 10.581902], [3.171854, 0.82453, 10.585354], [7.518869, -0.575624, 8.521817], [6.93843, 3.427761, 8.529114], [6.33893, 7.518051, 8.526433], [8.682859, 5.784671, 8.597818], [5.243574, 1.132862, 8.535481], [6.706628, 5.428465, 6.526561], [3.231568, 0.906635, 6.551143], [5.436862, -0.942543, 6.523845], [10.658816, 6.114724, 6.544268], [7.24481, 1.44878, 6.268691]]}, "relaxed_by_dft_angstrom": {"symbols": ["Ag", "Ag", "Ag", "Ag", "Ag", "Ag", "Ag", "Ag", "Ag", "Ag", "Ag", "Ag", "Ag", "Ag", "Ag", "Ag", "Ag", "Ag", "Ag", "Ag", "Ag", "Ag", "Ag", "Ag", "Ag", "Ag", "Ag", "Ag", "Ag", "Ag", "Ag", "Ag", "Ag", "Ag", "Ag", "Ag", "Ag", "Ag", "Ag", "Ag", "Ag", "Ag", "Ag", "Ag", "Ag", "Ag", "Ag", "Ag", "Ag", "Ag", "Ag", "Ag", "Ag", "Ag", "Ag", "Ag", "Ag", "Ag", "Ag", "Ag", "Ag", "Ag", "Ag", "Ag", "Ag", "Ag", "Ag", "Ag", "Ag", "Ag", "Ag", "Ag", "Ag", "Ag", "Ag", "Ag", "Ag", "Ag", "Ag", "Ag", "Ag", "N", "Ag", "Ag", "Ag", "Ag", "Ag", "Ag", "Ag", "Ag", "Ag", "Ag", "Ag", "Ag", "Ag", "Ag", "Ag", "Ag", "Ag", "Ag"], "cell": [[8.707596, -2.902532, 0.0], [2.902532, 8.707596, 0.0], [2.322026, 1.161013, 21.199068]], "positions": [[11.094326, 4.070877, 16.881065], [5.203595, 4.202132, 17.115646], [5.303182, 7.06894, 17.113129], [2.284799, 1.22946, 17.14216], [11.036779, 1.147829, 17.139208], [12.475978, 5.559138, 19.1202], [6.678135, 5.595426, 19.188665], [9.608315, 2.715486, 19.133003], [3.817269, 2.667574, 19.135699], [3.759869, 5.60358, 19.120127], [0.016408, 0.069282, -0.005342], [8.727027, 0.067512, -0.007144], [8.731159, 2.972973, 0.010958], [5.23228, 4.134536, 21.18103], [2.90412, 5.881211, -0.003689], [1.480707, 1.547685, 2.059602], [10.205284, 1.497223, 2.057813], [10.148422, 4.442649, 2.072928], [4.349078, 4.394802, 2.055635], [7.263929, 1.518306, 1.99402], [2.909398, 2.941878, 4.325811], [2.905406, 5.931719, 4.057226], [11.704682, 5.885724, 4.062105], [8.64772, 0.060534, 4.043247], [8.731009, 2.884785, 4.041631], [4.255621, 7.267824, 14.611291], [9.577333, -0.303482, 14.904991], [9.011286, 3.650096, 14.593298], [11.338145, 2.049897, 14.612455], [4.829403, 3.104461, 14.643035], [9.261857, 1.681166, 12.644734], [2.840404, 2.85934, 12.62018], [10.972987, 4.047446, 12.560079], [4.637906, 5.177691, 12.624207], [12.728057, 6.393384, 12.661648], [11.278302, 2.005111, 10.574523], [4.915475, 3.176787, 10.580089], [4.33164, 7.228838, 10.598186], [9.539851, -0.334215, 10.564953], [8.957424, 3.755051, 10.596968], [4.613848, 5.237843, 8.51225], [1.138683, 0.512887, 8.519718], [9.225961, 1.709573, 8.513151], [2.875719, 2.87583, 8.59235], [11.036194, 4.037366, 8.53468], [9.609523, -0.385577, 6.526386], [9.030524, 3.810609, 6.54961], [2.527127, 4.866275, 6.525944], [4.85463, 3.216851, 6.547383], [4.345439, 7.254096, 6.265642], [5.232884, 1.246361, 16.862949], [11.062487, 7.108888, 17.121001], [8.209945, 1.264002, 17.108116], [8.091247, 4.146991, 17.149248], [8.147968, 7.070808, 17.219365], [6.684155, 2.67978, 19.10172], [9.588595, -0.216468, 19.192693], [6.712215, 8.52446, 19.148722], [9.630991, 5.574118, 19.138097], [6.684791, -0.176312, 19.14106], [5.815935, 2.977634, -0.007128], [5.832248, 5.877437, -0.00567], [2.934302, 0.088822, 0.011766], [11.046726, 7.032797, 21.187164], [5.811698, 0.079402, 0.001493], [7.288835, 4.448541, 2.059679], [7.305178, 7.305652, 2.060049], [4.343257, 1.548898, 2.070471], [7.254708, -1.413997, 2.059108], [4.366181, 7.322758, 1.987108], [8.718013, 5.845567, 4.32654], [5.803854, 0.132781, 4.059142], [5.895691, 2.990819, 4.063688], [5.747822, 5.868437, 4.040517], [2.923642, -0.010972, 4.035552], [7.15569, 1.432131, 14.611268], [6.499904, 5.478411, 14.796164], [3.219448, 0.763837, 14.642048], [8.414192, 7.812671, 14.559159], [10.680824, 6.017589, 14.60163], [6.372368, 7.455712, 12.617546], [8.618479, 5.709077, 15.486773], [5.186037, 1.113664, 12.584021], [7.544077, -0.626859, 12.625755], [6.952755, 3.507278, 12.634315], [5.497832, -0.925875, 10.6107], [10.701909, 6.071061, 10.59588], [7.236814, 1.428384, 10.601357], [6.663141, 5.484418, 10.583881], [3.167595, 0.820611, 10.581238], [7.518568, -0.57119, 8.517958], [6.940204, 3.423694, 8.522661], [6.334164, 7.516011, 8.521672], [8.684114, 5.784927, 8.59892], [5.238786, 1.132695, 8.536506], [6.705537, 5.430617, 6.528039], [3.2323, 0.901338, 6.548577], [5.438379, -0.938421, 6.525881], [10.663032, 6.118407, 6.543385], [7.246251, 1.448514, 6.266667]]}}], "run_times": ["r²SCAN equation of state in the DFT code (1 atoms): 14 s on 16 vCPUs (Intel Xeon).", "vibrations with the learned potential PET-OMat (108 atoms): 63 s on 16 vCPUs (Intel Xeon).", "search for sites, and vibrations, with the learned potential PET-OMat, 4 runs (88 to 108 atoms): 174 to 378 s each on 16 vCPUs (AMD EPYC, Intel Xeon).", "r²SCAN relaxation, 18 runs (88 to 109 atoms): 119 to 1,076 s each on 16 vCPUs (AMD EPYC, Intel Xeon).", "r²SCAN relaxation (108 atoms): 785 s on 60 vCPUs (AMD EPYC).", "search for the boundary's structure with the learned potential PET-OMat, 3 runs (88 to 100 atoms): 48 to 56 s each on 16 vCPUs (Intel Xeon)."]}